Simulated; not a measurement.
{"material": "O in Al at 850 K", "family": "solutes at the grain boundaries of a chip's metals", "design": {"metal": "Al", "solute": "O", "kelvin": 850}, "subject": "A solute's segregation to high-angle grain boundaries of a metal", "method": "The DFT code: r²SCAN with PAW at 420 eV and Gaussian smearing of 0.2 eV, extrapolated to none, with spin where the host is Ni, and a starting spin on solutes that may keep one. One solute lies in a cube of 108 atoms, or at one of three high-angle boundaries in a periodic bicrystal of 88 to 100. The learned potential PET-OMat (or PET-MAD, for O and F in Ni) picks up to four sites at each, and DFT relaxes them. The boundaries' widths, the harmonic vibrations and the thermal expansion come from such a potential. White and Coghlan's isotherm combines the sites. Each energy is corrected, from DFT's stress, for the strain that the cell would release if the grain could swell or the boundary widen. The boundary's stiffness is the potential's.", "check_against_measurements": {"summary": "Fourteen pairs, eleven in Cu or Ni and one each in Al, Pt and Nb, were compared with tracer diffusion, Auger spectra, microanalysis and boundary energies (among them Divinski and co-workers' on Ag, Bi, Ge and Ni in Cu), whose methods can differ by 0.3 eV, and by 0.9 for Fe in Cu. The change between two solutes, which was tested only in Cu and Ni, was 0.28 eV off, against 0.46 for predicting no change (in Cu alone, 0.27 against 0.34), with 17 of 18 large changes in the right direction, and our values were on average 0.2 eV too strong, and up to 0.5, or 0.7 for Co in Nb, a metal that isn't offered because one of our boundaries in it is unsound. The measured values were about 0.6 of ours, so the error grows with the strength, and none stronger than −1.1 eV was checked outside Fe. In Fe, which isn't offered, ten pairs did worse than predicting no change (0.55 against 0.35). Six more pairs, whose measurements are probably only bounds, came out 0.2 to 0.7 eV stronger than those, and nothing checks a solute in Ag, the deepest site or the added volume. The clean boundaries' energies, which the reports print, failed a check against hot metals (0.92 J/m² in Cu, against 0.63).", "properties": {"free energy of segregation to the boundaries": {"bar": "missed, with an error in a change of 0.28 eV on the fourteen pairs that we picked after seeing the measurements and before calculating, which is just at the bar and beats the 0.46 of predicting no change, and of 0.47 eV, with 12 of 18 large changes in the right direction, under the rules as first written, where predicting no change gives 0.39", "least_change_taken_as_resolved": "0.55 eV"}}, "failed": {"a clean boundary's energy": "an error in a change of 0.60 in the logarithm, against a bar of 0.30 and 0.50 for predicting no change"}}, "limits": "Three ordered boundaries stand for a polycrystal's. The sites fill independently, so solutes neither attract nor repel one another, beyond their own images 7 to 10 Å away. Whether the solute would dissolve or precipitate isn't tested. A site is set aside if the boundary rebuilds around it and stays so without the solute. In the small cell one grain can slide about 1 Å towards a solute. Such sites are kept, and their number is rough. A solute with no preference comes out near −0.05 eV, since the sites that are counted can make several monolayers. A solute with spin starts from one state in each cell, and no lower one is sought. In test cells of non-magnetic metals, of which only Cu's had a grain boundary, other starts lowered none by more than 0.13 eV, except Co in Au (0.7 eV).", "values": [{"property": "volume that one dissolved atom adds", "value": 9.611, "unit": "Å³"}, {"property": "free energy of segregation to the boundaries", "value": -0.304, "unit": "eV"}, {"property": "segregation energy at the deepest site that was calculated", "value": -0.207, "unit": "eV"}], "free_energy_of_segregation_eV_by_kelvin": {"400": -0.214, "500": -0.231, "600": -0.25, "700": -0.271, "800": -0.293, "900": -0.316}, "report": "Al is fcc here, with a = 3.993 Å and a bulk modulus of 92 GPa.\nIn the grain, O (interstitial, 4 neighbours at 1.86 Å and the next at 3.33) changes the volume by +9.61 Å³, or +60% of one Al atom's. The learned potential PET-OMat relaxed that cell, and r²SCAN relaxed it further.\nAnother site there (in place of one Al, 3 neighbours at 1.80 Å and the next at 3.32) is 0.61 eV higher.\nThe energy to move one O from the grain to each site, without vibrations, so that a negative one attracts it. The learned potential PET-OMat picked and first relaxed these sites, and r²SCAN in the DFT code relaxed them further wherever its forces asked for that. A site's number names a place in that clean boundary, and is the same for every solute in this metal. Its count can take in other sites that are nearly alike.\n  Σ5(210) tilt, clean 0.66 J/m² at 0 K:\n    -0.21 eV, counted as 5.6 sites/nm² (interstitial, 4 neighbours at 1.88–1.92 Å and the next at 3.27)\n    -0.03 eV, counted as 5.6 sites/nm² (interstitial, 3 neighbours at 1.81–1.83 Å and the next at 3.07)\n    -0.02 eV, counted as 5.6 sites/nm² (interstitial, 4 neighbours at 1.87–1.88 Å and the next at 3.23)\n    +0.18 eV, counted as 5.6 sites/nm² (in place of one Al, 1.5 Å from site 2, 4 neighbours at 1.89–2.02 Å and the next at 3.28)\n  Σ9(221) tilt, clean 0.61 J/m² at 0 K:\n    -0.05 eV, counted as 4.2 sites/nm² (interstitial, with the grains slid, 4 neighbours at 1.89–1.92 Å and the next at 3.29)\n    +0.02 eV, counted as 4.2 sites/nm² (interstitial, with like sites only 2.81 Å apart, 4 neighbours at 1.86–1.87 Å and the next at 3.27)\n    +0.04 eV, counted as 4.2 sites/nm² (in place of one Al, 1.6 Å from site 1, with like sites only 2.82 Å apart, 3 neighbours at 1.81–1.82 Å and the next at 3.35)\n    +0.05 eV, counted as 8.4 sites/nm² (interstitial, with like sites only 2.81 Å apart, 4 neighbours at 1.86–1.88 Å and the next at 3.30)\n    Sites set aside, since the metal stayed rebuilt in the potential once the solute was gone: 3.\n  Σ5(100) twist, clean 0.49 J/m² at 0 K:\n    -0.19 eV, counted as 10.0 sites/nm² (interstitial, with like sites only 2.74 Å apart, 4 neighbours at 1.88–1.89 Å and the next at 3.28)\n    -0.13 eV, counted as 10.0 sites/nm² (interstitial, 4 neighbours at 1.85–1.89 Å and the next at 3.33)\n    -0.11 eV, counted as 20.1 sites/nm² (interstitial, with like sites only 2.04 Å apart, 4 neighbours at 1.85–1.91 Å and the next at 3.30)\n    +0.21 eV, counted as 10.0 sites/nm² (in place of one Al, 1.3 Å from site 1, with like sites only 2.62 Å apart, 4 neighbours at 1.87–1.98 Å and the next at 3.24)\nTo the three boundaries together, at 850 K and a quarter of a monolayer, the free energy of segregation is -0.30 eV. It would be -0.12 without the vibrations and thermal expansion, which are the learned potential's, on the structures that it relaxed.", "cells": [{"cell": "clean grain", "dft_version": "0.2.0", "k_mesh": [8, 8, 8], "energy_eV": -58364.29508489518, "stress_GPa": [[-0.036, 0.0, -0.0], [0.0, -0.036, 0.0], [-0.0, 0.0, -0.036]], "total_site_moment_bohr_magnetons": 0.0, "start_made_by": "the ideal lattice", "start_angstrom": {"symbols": ["Al", "Al", "Al", "Al", "Al", "Al", "Al", "Al", "Al", "Al", "Al", "Al", "Al", "Al", "Al", "Al", "Al", "Al", "Al", "Al", "Al", "Al", "Al", "Al", "Al", "Al", "Al", "Al", "Al", "Al", "Al", "Al", "Al", "Al", "Al", "Al", "Al", "Al", "Al", "Al", "Al", "Al", "Al", "Al", "Al", "Al", "Al", "Al", "Al", "Al", "Al", "Al", "Al", "Al", "Al", "Al", "Al", "Al", "Al", "Al", "Al", "Al", "Al", "Al", "Al", "Al", "Al", "Al", "Al", "Al", "Al", "Al", "Al", "Al", "Al", "Al", "Al", "Al", "Al", "Al", "Al", "Al", "Al", "Al", "Al", "Al", "Al", "Al", "Al", "Al", "Al", "Al", "Al", "Al", "Al", "Al", "Al", "Al", "Al", "Al", "Al", "Al", "Al", "Al", "Al", "Al", "Al", "Al"], "cell": [[11.9796, 0.0, 0.0], [0.0, 11.9796, 0.0], [0.0, 0.0, 11.9796]], "positions": [[0.0, 0.0, 0.0], [0.0, 1.9966, 1.9966], [1.9966, 0.0, 1.9966], [1.9966, 1.9966, 0.0], [0.0, 0.0, 3.9932], [0.0, 1.9966, 5.9898], [1.9966, 0.0, 5.9898], [1.9966, 1.9966, 3.9932], [0.0, 0.0, 7.9864], [0.0, 1.9966, 9.983], [1.9966, 0.0, 9.983], [1.9966, 1.9966, 7.9864], [0.0, 3.9932, 0.0], [0.0, 5.9898, 1.9966], [1.9966, 3.9932, 1.9966], [1.9966, 5.9898, 0.0], [0.0, 3.9932, 3.9932], [0.0, 5.9898, 5.9898], [1.9966, 3.9932, 5.9898], [1.9966, 5.9898, 3.9932], [0.0, 3.9932, 7.9864], [0.0, 5.9898, 9.983], [1.9966, 3.9932, 9.983], [1.9966, 5.9898, 7.9864], [0.0, 7.9864, 0.0], [0.0, 9.983, 1.9966], [1.9966, 7.9864, 1.9966], [1.9966, 9.983, 0.0], [0.0, 7.9864, 3.9932], [0.0, 9.983, 5.9898], [1.9966, 7.9864, 5.9898], [1.9966, 9.983, 3.9932], [0.0, 7.9864, 7.9864], [0.0, 9.983, 9.983], [1.9966, 7.9864, 9.983], [1.9966, 9.983, 7.9864], [3.9932, 0.0, 0.0], [3.9932, 1.9966, 1.9966], [5.9898, 0.0, 1.9966], [5.9898, 1.9966, 0.0], [3.9932, 0.0, 3.9932], [3.9932, 1.9966, 5.9898], [5.9898, 0.0, 5.9898], [5.9898, 1.9966, 3.9932], [3.9932, 0.0, 7.9864], [3.9932, 1.9966, 9.983], [5.9898, 0.0, 9.983], [5.9898, 1.9966, 7.9864], [3.9932, 3.9932, 0.0], [3.9932, 5.9898, 1.9966], [5.9898, 3.9932, 1.9966], [5.9898, 5.9898, 0.0], [3.9932, 3.9932, 3.9932], [3.9932, 5.9898, 5.9898], [5.9898, 3.9932, 5.9898], [5.9898, 5.9898, 3.9932], [3.9932, 3.9932, 7.9864], [3.9932, 5.9898, 9.983], [5.9898, 3.9932, 9.983], [5.9898, 5.9898, 7.9864], [3.9932, 7.9864, 0.0], [3.9932, 9.983, 1.9966], [5.9898, 7.9864, 1.9966], [5.9898, 9.983, 0.0], [3.9932, 7.9864, 3.9932], [3.9932, 9.983, 5.9898], [5.9898, 7.9864, 5.9898], [5.9898, 9.983, 3.9932], [3.9932, 7.9864, 7.9864], [3.9932, 9.983, 9.983], [5.9898, 7.9864, 9.983], [5.9898, 9.983, 7.9864], [7.9864, 0.0, 0.0], [7.9864, 1.9966, 1.9966], [9.983, 0.0, 1.9966], [9.983, 1.9966, 0.0], [7.9864, 0.0, 3.9932], [7.9864, 1.9966, 5.9898], [9.983, 0.0, 5.9898], [9.983, 1.9966, 3.9932], [7.9864, 0.0, 7.9864], [7.9864, 1.9966, 9.983], [9.983, 0.0, 9.983], [9.983, 1.9966, 7.9864], [7.9864, 3.9932, 0.0], [7.9864, 5.9898, 1.9966], [9.983, 3.9932, 1.9966], [9.983, 5.9898, 0.0], [7.9864, 3.9932, 3.9932], [7.9864, 5.9898, 5.9898], [9.983, 3.9932, 5.9898], [9.983, 5.9898, 3.9932], [7.9864, 3.9932, 7.9864], [7.9864, 5.9898, 9.983], [9.983, 3.9932, 9.983], [9.983, 5.9898, 7.9864], [7.9864, 7.9864, 0.0], [7.9864, 9.983, 1.9966], [9.983, 7.9864, 1.9966], [9.983, 9.983, 0.0], [7.9864, 7.9864, 3.9932], [7.9864, 9.983, 5.9898], [9.983, 7.9864, 5.9898], [9.983, 9.983, 3.9932], [7.9864, 7.9864, 7.9864], [7.9864, 9.983, 9.983], [9.983, 7.9864, 9.983], [9.983, 9.983, 7.9864]]}, "relaxed_by_dft_angstrom": {"symbols": ["Al", "Al", "Al", "Al", "Al", "Al", "Al", "Al", "Al", "Al", "Al", "Al", "Al", "Al", "Al", "Al", "Al", "Al", "Al", "Al", "Al", "Al", "Al", "Al", "Al", "Al", "Al", "Al", "Al", "Al", "Al", "Al", "Al", "Al", "Al", "Al", "Al", "Al", "Al", "Al", "Al", "Al", "Al", "Al", "Al", "Al", "Al", "Al", "Al", "Al", "Al", "Al", "Al", "Al", "Al", "Al", "Al", "Al", "Al", "Al", "Al", "Al", "Al", "Al", "Al", "Al", "Al", "Al", "Al", "Al", "Al", "Al", "Al", "Al", "Al", "Al", "Al", "Al", "Al", "Al", "Al", "Al", "Al", "Al", "Al", "Al", "Al", "Al", "Al", "Al", "Al", "Al", "Al", "Al", "Al", "Al", "Al", "Al", "Al", "Al", "Al", "Al", "Al", "Al", "Al", "Al", "Al", "Al"], "cell": [[11.9796, 0.0, 0.0], [0.0, 11.9796, 0.0], [0.0, 0.0, 11.9796]], "positions": [[0.0, 0.0, -0.0], [0.0, 1.9966, 1.9966], [1.9966, 0.0, 1.9966], [1.9966, 1.9966, -0.0], [0.0, 0.0, 3.9932], [0.0, 1.9966, 5.9898], [1.9966, 0.0, 5.9898], [1.9966, 1.9966, 3.9932], [0.0, 0.0, 7.9864], [0.0, 1.9966, 9.983], [1.9966, 0.0, 9.983], [1.9966, 1.9966, 7.9864], [0.0, 3.9932, -0.0], [0.0, 5.9898, 1.9966], [1.9966, 3.9932, 1.9966], [1.9966, 5.9898, -0.0], [0.0, 3.9932, 3.9932], [0.0, 5.9898, 5.9898], [1.9966, 3.9932, 5.9898], [1.9966, 5.9898, 3.9932], [0.0, 3.9932, 7.9864], [0.0, 5.9898, 9.983], [1.9966, 3.9932, 9.983], [1.9966, 5.9898, 7.9864], [0.0, 7.9864, -0.0], [0.0, 9.983, 1.9966], [1.9966, 7.9864, 1.9966], [1.9966, 9.983, -0.0], [0.0, 7.9864, 3.9932], [0.0, 9.983, 5.9898], [1.9966, 7.9864, 5.9898], [1.9966, 9.983, 3.9932], [0.0, 7.9864, 7.9864], [0.0, 9.983, 9.983], [1.9966, 7.9864, 9.983], [1.9966, 9.983, 7.9864], [3.9932, 0.0, -0.0], [3.9932, 1.9966, 1.9966], [5.9898, 0.0, 1.9966], [5.9898, 1.9966, -0.0], [3.9932, 0.0, 3.9932], [3.9932, 1.9966, 5.9898], [5.9898, 0.0, 5.9898], [5.9898, 1.9966, 3.9932], [3.9932, 0.0, 7.9864], [3.9932, 1.9966, 9.983], [5.9898, 0.0, 9.983], [5.9898, 1.9966, 7.9864], [3.9932, 3.9932, -0.0], [3.9932, 5.9898, 1.9966], [5.9898, 3.9932, 1.9966], [5.9898, 5.9898, -0.0], [3.9932, 3.9932, 3.9932], [3.9932, 5.9898, 5.9898], [5.9898, 3.9932, 5.9898], [5.9898, 5.9898, 3.9932], [3.9932, 3.9932, 7.9864], [3.9932, 5.9898, 9.983], [5.9898, 3.9932, 9.983], [5.9898, 5.9898, 7.9864], [3.9932, 7.9864, -0.0], [3.9932, 9.983, 1.9966], [5.9898, 7.9864, 1.9966], [5.9898, 9.983, -0.0], [3.9932, 7.9864, 3.9932], [3.9932, 9.983, 5.9898], [5.9898, 7.9864, 5.9898], [5.9898, 9.983, 3.9932], [3.9932, 7.9864, 7.9864], [3.9932, 9.983, 9.983], [5.9898, 7.9864, 9.983], [5.9898, 9.983, 7.9864], [7.9864, 0.0, -0.0], [7.9864, 1.9966, 1.9966], [9.983, 0.0, 1.9966], [9.983, 1.9966, -0.0], [7.9864, 0.0, 3.9932], [7.9864, 1.9966, 5.9898], [9.983, 0.0, 5.9898], [9.983, 1.9966, 3.9932], [7.9864, 0.0, 7.9864], [7.9864, 1.9966, 9.983], [9.983, 0.0, 9.983], [9.983, 1.9966, 7.9864], [7.9864, 3.9932, -0.0], [7.9864, 5.9898, 1.9966], [9.983, 3.9932, 1.9966], [9.983, 5.9898, -0.0], [7.9864, 3.9932, 3.9932], [7.9864, 5.9898, 5.9898], [9.983, 3.9932, 5.9898], [9.983, 5.9898, 3.9932], [7.9864, 3.9932, 7.9864], [7.9864, 5.9898, 9.983], [9.983, 3.9932, 9.983], [9.983, 5.9898, 7.9864], [7.9864, 7.9864, -0.0], [7.9864, 9.983, 1.9966], [9.983, 7.9864, 1.9966], [9.983, 9.983, -0.0], [7.9864, 7.9864, 3.9932], [7.9864, 9.983, 5.9898], [9.983, 7.9864, 5.9898], [9.983, 9.983, 3.9932], [7.9864, 7.9864, 7.9864], [7.9864, 9.983, 9.983], [9.983, 7.9864, 9.983], [9.983, 9.983, 7.9864]]}}, {"cell": "grain with one O", "site": "interstitial, 4 neighbours at 1.86 Å and the next at 3.33", "energy_from_the_grain_eV": 0.0, "k_mesh": [8, 8, 8], "energy_eV": -58933.86756501409, "stress_GPa": [[-0.5492, 0.0, 0.0], [0.0, -0.5492, -0.0], [0.0, -0.0, -0.5492]], "total_site_moment_bohr_magnetons": 0.0, "start_made_by": "relaxation in the learned potential PET-OMat", "start_angstrom": {"symbols": ["Al", "Al", "Al", "Al", "Al", "Al", "Al", "Al", "Al", "Al", "Al", "Al", "Al", "Al", "Al", "Al", "Al", "Al", "Al", "Al", "Al", "Al", "Al", "Al", "Al", "Al", "Al", "Al", "Al", "Al", "Al", "Al", "Al", "Al", "Al", "Al", "Al", "Al", "Al", "Al", "Al", "Al", "Al", "Al", "Al", "Al", "Al", "Al", "Al", "Al", "Al", "Al", "Al", "Al", "Al", "Al", "Al", "Al", "Al", "Al", "Al", "Al", "Al", "Al", "Al", "Al", "Al", "Al", "Al", "Al", "Al", "Al", "Al", "Al", "Al", "Al", "Al", "Al", "Al", "Al", "Al", "Al", "Al", "Al", "Al", "Al", "Al", "Al", "Al", "Al", "Al", "Al", "Al", "Al", "Al", "Al", "Al", "Al", "Al", "Al", "Al", "Al", "Al", "Al", "Al", "Al", "Al", "Al", "O"], "cell": [[11.9796, 0.0, 0.0], [0.0, 11.9796, 0.0], [0.0, 0.0, 11.9796]], "positions": [[-0.028079, -0.007766, 0.016061], [-0.036459, 1.999561, 2.039882], [1.987361, -0.007766, 2.031502], [1.90398, 2.075093, 0.099443], [-0.010469, -0.004686, 4.006288], [-0.010469, 1.988632, 6.005958], [1.98376, -0.011367, 5.993749], [1.98376, 1.995313, 4.018497], [-0.036459, -0.015615, 7.972364], [-0.028079, 1.991711, 9.996184], [1.90398, -0.091147, 9.912803], [1.987361, 1.991711, 7.980744], [-0.036459, 4.015532, 0.023911], [-0.013275, 5.992988, 2.016698], [1.979512, 4.015532, 2.039882], [1.98376, 5.994147, 0.019662], [-0.013275, 3.992348, 4.017338], [-0.008689, 5.981506, 6.006389], [1.990441, 3.989541, 6.005958], [1.985937, 5.990069, 4.014419], [-0.007989, 3.987062, 8.000833], [-0.010469, 5.981938, 9.999263], [1.987361, 4.007152, 9.996184], [1.990441, 5.981938, 7.998354], [-0.010469, 7.981608, 0.012982], [-0.007989, 9.976484, 2.011412], [1.990441, 7.981608, 2.013891], [1.987361, 9.956394, 0.016061], [-0.008689, 7.982039, 4.005856], [-0.013275, 9.971197, 5.994908], [1.985937, 7.973476, 5.997826], [1.990441, 9.974004, 4.006288], [-0.013275, 7.970558, 7.995547], [-0.036459, 9.948014, 9.988335], [1.98376, 7.969399, 9.992583], [1.979512, 9.948014, 7.972364], [4.07022, -0.091147, 0.099443], [3.986838, 1.991711, 2.031502], [6.010659, -0.015615, 2.039882], [6.002279, 1.991711, 0.016061], [3.99044, -0.011367, 4.018497], [3.99044, 1.995313, 5.993749], [5.984668, -0.004686, 6.005958], [5.984668, 1.988632, 4.006288], [3.986838, -0.007766, 7.980744], [4.07022, 2.075093, 9.912803], [6.002279, -0.007766, 9.996184], [6.010659, 1.999561, 7.972364], [3.986838, 4.007152, 0.016061], [3.983759, 5.981938, 2.013891], [5.982189, 3.987062, 2.011412], [5.984668, 5.981938, 0.012982], [3.983759, 3.989541, 4.006288], [3.988263, 5.990069, 5.997826], [5.987475, 3.992348, 5.994908], [5.982889, 5.981506, 4.005856], [3.994688, 4.015532, 7.972364], [3.99044, 5.994147, 9.992583], [6.010659, 4.015532, 9.988335], [5.987475, 5.992988, 7.995547], [3.99044, 7.969399, 0.019662], [3.994688, 9.948014, 2.039882], [5.987475, 7.970558, 2.016698], [6.010659, 9.948014, 0.023911], [3.988263, 7.973476, 4.014419], [3.983759, 9.974004, 6.005958], [5.982889, 7.982039, 6.006389], [5.987475, 9.971197, 4.017338], [3.983759, 7.981608, 7.998354], [3.986838, 9.956394, 9.996184], [5.984668, 7.981608, 9.999263], [5.982189, 9.976484, 8.000833], [7.989274, -0.011367, 0.019662], [7.977065, 1.988632, 2.013891], [9.976735, -0.004686, 2.013891], [9.964526, 1.995313, 0.019662], [7.985196, -0.00919, 4.014419], [7.985196, 1.993136, 5.997826], [9.968603, -0.00919, 5.997826], [9.968603, 1.993136, 4.014419], [7.977065, -0.004686, 7.998354], [7.989274, 1.995313, 9.992583], [9.964526, -0.011367, 9.992583], [9.976735, 1.988632, 7.998354], [7.977065, 3.989541, 0.012982], [7.976633, 5.981506, 2.012112], [9.965685, 3.992348, 2.016698], [9.968603, 5.990069, 0.017486], [7.976633, 3.987762, 4.005856], [7.980749, 5.985622, 6.002273], [9.977167, 3.987762, 6.006389], [9.97305, 5.985622, 4.009972], [7.988115, 3.992348, 7.995547], [7.985196, 5.990069, 9.99476], [9.976735, 3.989541, 9.999263], [9.977167, 5.981506, 8.000134], [7.985196, 7.973476, 0.017486], [7.988115, 9.971197, 2.016698], [9.977167, 7.982039, 2.012112], [9.976735, 9.974004, 0.012982], [7.980749, 7.977923, 4.009972], [7.976633, 9.975784, 6.006389], [9.97305, 7.977923, 6.002273], [9.977167, 9.975784, 4.005856], [7.976633, 7.982039, 8.000134], [7.977065, 9.974004, 9.999263], [9.968603, 7.973476, 9.99476], [9.965685, 9.971197, 7.995547], [2.9871, 0.991973, -0.983677]]}, "relaxed_by_dft_angstrom": {"symbols": ["Al", "Al", "Al", "Al", "Al", "Al", "Al", "Al", "Al", "Al", "Al", "Al", "Al", "Al", "Al", "Al", "Al", "Al", "Al", "Al", "Al", "Al", "Al", "Al", "Al", "Al", "Al", "Al", "Al", "Al", "Al", "Al", "Al", "Al", "Al", "Al", "Al", "Al", "Al", "Al", "Al", "Al", "Al", "Al", "Al", "Al", "Al", "Al", "Al", "Al", "Al", "Al", "Al", "Al", "Al", "Al", "Al", "Al", "Al", "Al", "Al", "Al", "Al", "Al", "Al", "Al", "Al", "Al", "Al", "Al", "Al", "Al", "Al", "Al", "Al", "Al", "Al", "Al", "Al", "Al", "Al", "Al", "Al", "Al", "Al", "Al", "Al", "Al", "Al", "Al", "Al", "Al", "Al", "Al", "Al", "Al", "Al", "Al", "Al", "Al", "Al", "Al", "Al", "Al", "Al", "Al", "Al", "Al", "O"], "cell": [[11.9796, 0.0, 0.0], [0.0, 11.9796, 0.0], [0.0, 0.0, 11.9796]], "positions": [[-0.031858, -0.007904, 0.016199], [-0.031631, 1.998999, 2.035054], [1.987223, -0.007904, 2.035281], [1.910441, 2.068631, 0.092981], [-0.012075, -0.006707, 4.010646], [-0.012075, 1.990652, 6.001599], [1.984434, -0.010693, 5.993339], [1.984434, 1.994639, 4.018907], [-0.031631, -0.015053, 7.977191], [-0.031858, 1.991849, 9.996046], [1.910441, -0.084686, 9.919264], [1.987223, 1.991849, 7.976965], [-0.031631, 4.010704, 0.023349], [-0.017023, 5.990228, 2.020446], [1.980074, 4.010704, 2.035054], [1.984434, 5.994557, 0.018989], [-0.017023, 3.996096, 4.014577], [-0.0071, 5.982562, 6.005334], [1.98842, 3.991148, 6.001599], [1.986755, 5.988164, 4.012514], [-0.007727, 3.986799, 8.001096], [-0.012075, 5.986296, 9.997243], [1.987223, 4.010931, 9.996046], [1.98842, 5.986296, 7.996748], [-0.012075, 7.977249, 0.015002], [-0.007727, 9.976746, 2.011149], [1.98842, 7.977249, 2.015498], [1.987223, 9.952615, 0.016199], [-0.0071, 7.980984, 4.006912], [-0.017023, 9.96745, 5.997668], [1.986755, 7.975381, 5.999731], [1.98842, 9.972398, 4.010646], [-0.017023, 7.973318, 7.9918], [-0.031631, 9.952842, 9.988897], [1.984434, 7.968989, 9.993257], [1.980074, 9.952842, 7.977191], [4.063759, -0.084686, 0.092981], [3.986976, 1.991849, 2.035281], [6.005831, -0.015053, 2.035054], [6.006058, 1.991849, 0.016199], [3.989766, -0.010693, 4.018907], [3.989766, 1.994639, 5.993339], [5.986275, -0.006707, 6.001599], [5.986275, 1.990652, 4.010646], [3.986976, -0.007904, 7.976965], [4.063759, 2.068631, 9.919264], [6.006058, -0.007904, 9.996046], [6.005831, 1.998999, 7.977191], [3.986976, 4.010931, 0.016199], [3.98578, 5.986296, 2.015498], [5.981927, 3.986799, 2.011149], [5.986275, 5.986296, 0.015002], [3.98578, 3.991148, 4.010646], [3.987445, 5.988164, 5.999731], [5.991223, 3.996096, 5.997668], [5.981299, 5.982562, 4.006912], [3.994126, 4.010704, 7.977191], [3.989766, 5.994557, 9.993257], [6.005831, 4.010704, 9.988897], [5.991223, 5.990228, 7.9918], [3.989766, 7.968989, 0.018989], [3.994126, 9.952842, 2.035054], [5.991223, 7.973318, 2.020446], [6.005831, 9.952842, 0.023349], [3.987445, 7.975381, 4.012514], [3.98578, 9.972398, 6.001599], [5.981299, 7.980984, 6.005334], [5.991223, 9.96745, 4.014577], [3.98578, 7.977249, 7.996748], [3.986976, 9.952615, 9.996046], [5.986275, 7.977249, 9.997243], [5.981927, 9.976746, 8.001096], [7.989684, -0.010693, 0.018989], [7.981424, 1.990652, 2.015498], [9.972376, -0.006707, 2.015498], [9.964116, 1.994639, 0.018989], [7.983291, -0.008372, 4.012514], [7.983291, 1.992318, 5.999731], [9.970508, -0.008372, 5.999731], [9.970508, 1.992318, 4.012514], [7.981424, -0.006707, 7.996748], [7.989684, 1.994639, 9.993257], [9.964116, -0.010693, 9.993257], [9.972376, 1.990652, 7.996748], [7.981424, 3.991148, 0.015002], [7.977689, 5.982562, 2.010522], [9.968445, 3.996096, 2.020446], [9.970508, 5.988164, 0.016668], [7.977689, 3.986172, 4.006912], [7.981246, 5.986118, 6.001777], [9.976111, 3.986172, 6.005334], [9.972554, 5.986118, 4.010468], [7.985355, 3.996096, 7.9918], [7.983291, 5.988164, 9.995578], [9.972376, 3.991148, 9.997243], [9.976111, 5.982562, 8.001723], [7.983291, 7.975381, 0.016668], [7.985355, 9.96745, 2.020446], [9.976111, 7.980984, 2.010522], [9.972376, 9.972398, 0.015002], [7.981246, 7.977427, 4.010468], [7.977689, 9.977373, 6.005334], [9.972554, 7.977427, 6.001777], [9.976111, 9.977373, 4.006912], [7.977689, 7.980984, 8.001723], [7.981424, 9.972398, 9.997243], [9.970508, 7.975381, 9.995578], [9.968445, 9.96745, 7.9918], [2.9871, 0.991973, -0.983677]]}}, {"cell": "grain with one O", "site": "in place of one Al, 3 neighbours at 1.80 Å and the next at 3.32", "energy_from_the_grain_eV": 0.609, "k_mesh": [8, 8, 8], "energy_eV": -58392.86021947962, "stress_GPa": [[-0.2765, -0.061, -0.061], [-0.061, -0.2765, 0.061], [-0.061, 0.061, -0.2765]], "total_site_moment_bohr_magnetons": 0.0, "start_made_by": "relaxation in the learned potential PET-OMat", "start_angstrom": {"symbols": ["O", "Al", "Al", "Al", "Al", "Al", "Al", "Al", "Al", "Al", "Al", "Al", "Al", "Al", "Al", "Al", "Al", "Al", "Al", "Al", "Al", "Al", "Al", "Al", "Al", "Al", "Al", "Al", "Al", "Al", "Al", "Al", "Al", "Al", "Al", "Al", "Al", "Al", "Al", "Al", "Al", "Al", "Al", "Al", "Al", "Al", "Al", "Al", "Al", "Al", "Al", "Al", "Al", "Al", "Al", "Al", "Al", "Al", "Al", "Al", "Al", "Al", "Al", "Al", "Al", "Al", "Al", "Al", "Al", "Al", "Al", "Al", "Al", "Al", "Al", "Al", "Al", "Al", "Al", "Al", "Al", "Al", "Al", "Al", "Al", "Al", "Al", "Al", "Al", "Al", "Al", "Al", "Al", "Al", "Al", "Al", "Al", "Al", "Al", "Al", "Al", "Al", "Al", "Al", "Al", "Al", "Al", "Al"], "cell": [[11.9796, 0.0, 0.0], [0.0, 11.9796, 0.0], [0.0, 0.0, 11.9796]], "positions": [[0.993598, -0.989954, -0.986682], [0.000109, 1.975258, 1.97853], [1.992682, 0.024323, 2.031219], [1.992682, 2.027947, 0.027595], [-0.009294, 0.012939, 4.006139], [-0.005987, 2.010389, 6.000223], [1.990942, 0.018597, 5.994085], [1.991162, 2.017568, 4.011864], [-0.016303, 0.019947, 7.978943], [-0.020678, 2.027947, 9.993834], [2.003964, 0.111141, 9.982553], [1.996313, 2.031092, 7.980945], [-0.009294, 4.002867, 0.016211], [-0.005987, 5.99695, 2.013662], [1.991162, 4.008592, 2.020841], [1.990942, 5.990813, 0.021869], [-0.009856, 3.993525, 3.996797], [-0.010918, 5.998886, 6.002158], [1.987564, 4.011724, 5.99947], [1.987564, 5.996198, 4.014996], [-0.007865, 4.001076, 8.000016], [-0.014953, 5.990813, 9.995575], [1.994615, 4.021298, 9.991901], [1.980046, 6.009152, 8.003253], [-0.016303, 7.97567, 0.02322], [-0.020678, 9.990562, 2.031219], [1.996313, 7.977672, 2.034365], [2.003964, 9.97928, 0.114413], [-0.007865, 7.996744, 4.004349], [-0.014953, 9.992303, 5.994085], [1.980046, 7.999981, 6.012424], [1.994615, 9.988629, 4.02457], [-0.014484, 8.001765, 8.005037], [-0.107496, 9.97928, 9.982553], [1.985614, 7.986064, 10.000902], [1.985614, 9.99763, 7.989336], [4.007574, 0.019947, 0.02322], [4.001095, 2.018607, 2.021879], [5.986294, 0.009632, 2.013662], [5.986294, 2.010389, 0.012904], [3.986501, 0.01151, 4.004349], [3.989052, 2.009167, 6.001265], [5.984358, 0.014562, 6.002158], [5.987502, 2.004445, 4.004751], [3.98148, 0.018128, 8.005037], [4.005572, 2.031092, 9.990204], [5.992431, 0.018597, 9.995575], [5.985251, 2.009167, 7.997465], [3.986501, 4.001076, 0.014782], [3.989052, 5.997993, 2.012439], [5.987502, 4.001479, 2.007717], [5.984358, 5.998886, 0.017834], [3.992442, 4.008434, 4.011707], [3.983038, 6.004947, 6.00822], [5.984513, 4.004573, 6.002004], [5.984513, 5.998732, 4.007846], [3.990344, 4.018449, 7.996172], [3.983263, 6.009152, 10.00647], [5.987047, 4.011724, 9.998953], [5.978297, 6.004947, 8.003479], [3.98148, 8.001765, 0.021401], [4.005572, 9.986932, 2.034365], [5.985251, 7.994192, 2.012439], [5.992431, 9.992303, 0.021869], [3.990344, 7.9929, 4.021721], [3.983263, 10.003198, 6.012424], [5.978297, 8.000206, 6.00822], [5.987047, 9.99568, 4.014996], [3.986366, 7.996878, 8.000151], [3.99718, 9.99763, 10.000902], [5.974092, 7.999981, 10.00647], [5.974092, 10.003198, 8.003253], [7.980378, 0.012939, 0.016211], [7.983405, 2.004715, 2.007988], [10.007986, 0.003536, 1.97853], [10.007986, 1.975258, 0.006808], [7.98972, 0.0135, 3.996797], [7.981766, 2.004445, 5.999015], [9.972855, 0.009632, 6.000223], [9.978529, 2.004715, 4.003112], [7.982168, 0.01151, 8.000016], [7.974653, 2.017568, 9.995355], [9.955297, 0.024323, 9.993834], [9.964637, 2.018607, 7.985421], [7.98972, 3.993525, 0.016773], [7.981766, 5.995743, 2.007717], [9.978529, 3.99984, 2.007988], [9.972855, 5.99695, 0.012904], [7.980527, 4.002718, 4.00599], [7.978671, 5.998732, 6.002004], [9.978799, 4.001479, 5.999015], [9.978799, 5.995743, 4.004751], [7.97481, 4.008434, 7.994075], [7.97152, 5.996198, 9.998953], [9.965676, 4.008592, 9.995355], [9.974077, 5.997993, 7.997465], [7.982168, 7.996744, 0.014782], [7.974653, 9.992082, 2.020841], [9.964637, 7.982149, 2.021879], [9.955297, 9.990562, 0.027595], [7.97481, 7.990802, 4.011707], [7.97152, 9.99568, 5.99947], [9.974077, 7.994192, 6.001265], [9.965676, 9.992082, 4.011864], [7.964795, 7.9929, 7.996172], [7.961946, 9.988629, 9.991901], [9.952152, 7.977672, 9.990204], [9.952152, 9.986932, 7.980945]]}, "relaxed_by_dft_angstrom": {"symbols": ["O", "Al", "Al", "Al", "Al", "Al", "Al", "Al", "Al", "Al", "Al", "Al", "Al", "Al", "Al", "Al", "Al", "Al", "Al", "Al", "Al", "Al", "Al", "Al", "Al", "Al", "Al", "Al", "Al", "Al", "Al", "Al", "Al", "Al", "Al", "Al", "Al", "Al", "Al", "Al", "Al", "Al", "Al", "Al", "Al", "Al", "Al", "Al", "Al", "Al", "Al", "Al", "Al", "Al", "Al", "Al", "Al", "Al", "Al", "Al", "Al", "Al", "Al", "Al", "Al", "Al", "Al", "Al", "Al", "Al", "Al", "Al", "Al", "Al", "Al", "Al", "Al", "Al", "Al", "Al", "Al", "Al", "Al", "Al", "Al", "Al", "Al", "Al", "Al", "Al", "Al", "Al", "Al", "Al", "Al", "Al", "Al", "Al", "Al", "Al", "Al", "Al", "Al", "Al", "Al", "Al", "Al", "Al"], "cell": [[11.9796, 0.0, 0.0], [0.0, 11.9796, 0.0], [0.0, 0.0, 11.9796]], "positions": [[0.992882, -0.989237, -0.985965], [0.000141, 1.971208, 1.97448], [1.981912, 0.022771, 2.024042], [1.981912, 2.02077, 0.026044], [-0.010123, 0.013768, 4.013099], [-0.008875, 2.013131, 6.001952], [1.991001, 0.018011, 5.995592], [1.989513, 2.01352, 4.013467], [-0.014328, 0.017973, 7.972247], [-0.019127, 2.02077, 10.004605], [2.003621, 0.097299, 9.982896], [1.992409, 2.027485, 7.986971], [-0.010123, 4.009827, 0.01704], [-0.008875, 5.99868, 2.016403], [1.989513, 4.010194, 2.016793], [1.991001, 5.99232, 0.021283], [-0.008081, 3.991476, 3.994748], [-0.010482, 5.99943, 6.002702], [1.986742, 4.00962, 6.002826], [1.986742, 5.999554, 4.012892], [-0.009023, 4.002275, 8.005265], [-0.014367, 5.99232, 9.995516], [1.993692, 4.017196, 9.992825], [1.984783, 6.003216, 8.002093], [-0.014328, 7.968974, 0.021245], [-0.019127, 10.001333, 2.024042], [1.992409, 7.983699, 2.030758], [2.003621, 9.979623, 0.100571], [-0.009023, 8.001993, 4.005548], [-0.014367, 9.992244, 5.995592], [1.984783, 7.99882, 6.006488], [1.993692, 9.989553, 4.020468], [-0.01626, 7.999324, 8.002596], [-0.093655, 9.979623, 9.982896], [1.98381, 7.980361, 10.002707], [1.98381, 9.999435, 7.983633], [4.01427, 0.017973, 0.021245], [3.99262, 2.014548, 2.017821], [5.984564, 0.01252, 2.016403], [5.984564, 2.013131, 0.015792], [3.981251, 0.012667, 4.005548], [3.990608, 2.013172, 5.999538], [5.983815, 0.014126, 6.002702], [5.985749, 2.004697, 4.005249], [3.98392, 0.019904, 8.002596], [3.999546, 2.027485, 9.994107], [5.990925, 0.018011, 9.995516], [5.986979, 2.013172, 7.995909], [3.981251, 4.002275, 0.01594], [3.990608, 5.996265, 2.016444], [5.985749, 4.001977, 2.00797], [5.983815, 5.99943, 0.017399], [3.986799, 4.008125, 4.011397], [3.983471, 6.004267, 6.007539], [5.983602, 4.005903, 6.002915], [5.983602, 5.999642, 4.009175], [3.992676, 4.012472, 7.993841], [3.984424, 6.003216, 10.001733], [5.983691, 4.00962, 9.999775], [5.978977, 6.004267, 8.003045], [3.98392, 7.999324, 0.023177], [3.999546, 9.990835, 2.030758], [5.986979, 7.992637, 2.016444], [5.990925, 9.992244, 0.021283], [3.992676, 7.990569, 4.015744], [3.984424, 9.998461, 6.006488], [5.978977, 7.999773, 6.007539], [5.983691, 9.996502, 4.012892], [3.982462, 8.000783, 8.004055], [4.002883, 9.999435, 10.002707], [5.980028, 7.99882, 10.001733], [5.980028, 9.998461, 8.002093], [7.973417, 0.013768, 0.01704], [7.987184, 2.005991, 2.009263], [10.012036, 0.003504, 1.97448], [10.012036, 1.971208, 0.006776], [7.991769, 0.011725, 3.994748], [7.981267, 2.004697, 6.000768], [9.970114, 0.01252, 6.001952], [9.977254, 2.005991, 3.999332], [7.980969, 0.012667, 8.005265], [7.97305, 2.01352, 9.997003], [9.962475, 0.022771, 10.004605], [9.968696, 2.014548, 7.993896], [7.991769, 3.991476, 0.014998], [7.981267, 5.997496, 2.00797], [9.977254, 3.99606, 2.009263], [9.970114, 5.99868, 0.015792], [7.977749, 4.005495, 4.008768], [7.977342, 5.999642, 6.002915], [9.978547, 4.001977, 6.000768], [9.978547, 5.997496, 4.005249], [7.975119, 4.008125, 7.999718], [7.973624, 5.999554, 9.999775], [9.969724, 4.010194, 9.997003], [9.970072, 5.996265, 7.995909], [7.980969, 8.001993, 0.01594], [7.97305, 9.993731, 2.016793], [9.968696, 7.990624, 2.017821], [9.962475, 10.001333, 0.026044], [7.975119, 7.996446, 4.011397], [7.973624, 9.996502, 6.002826], [9.970072, 7.992637, 5.999538], [9.969724, 9.993731, 4.013467], [7.970772, 7.990569, 7.993841], [7.966048, 9.989553, 9.992825], [9.955759, 7.983699, 9.994107], [9.955759, 9.990835, 7.986971]]}}, {"cell": "clean Σ5(210) tilt boundary", "dft_version": "0.2.0", "k_mesh": [6, 6, 3], "energy_eV": -47550.19484533505, "stress_GPa": [[1.1474, -0.0081, -0.0305], [-0.0081, 1.0438, -0.0202], [-0.0305, -0.0202, -0.1638]], "total_site_moment_bohr_magnetons": 0.0, "start_made_by": "relaxation in the learned potential PET-OMat", "start_angstrom": {"symbols": ["Al", "Al", "Al", "Al", "Al", "Al", "Al", "Al", "Al", "Al", "Al", "Al", "Al", "Al", "Al", "Al", "Al", "Al", "Al", "Al", "Al", "Al", "Al", "Al", "Al", "Al", "Al", "Al", "Al", "Al", "Al", "Al", "Al", "Al", "Al", "Al", "Al", "Al", "Al", "Al", "Al", "Al", "Al", "Al", "Al", "Al", "Al", "Al", "Al", "Al", "Al", "Al", "Al", "Al", "Al", "Al", "Al", "Al", "Al", "Al", "Al", "Al", "Al", "Al", "Al", "Al", "Al", "Al", "Al", "Al", "Al", "Al", "Al", "Al", "Al", "Al", "Al", "Al", "Al", "Al", "Al", "Al", "Al", "Al", "Al", "Al", "Al", "Al"], "cell": [[7.9864, 0.0, 0.0], [0.0, 8.929067, 0.0], [1.963323, -0.967316, 20.647925]], "positions": [[3.969121, 7.983656, 16.327994], [3.970422, 5.319845, 17.03033], [1.972177, 7.093885, 17.963649], [1.97211, 4.444408, 18.904418], [3.968736, 6.201106, 19.753597], [9.958331, -0.945847, 20.659217], [2.005004, 1.803582, 0.916911], [4.00163, 3.560279, 1.76609], [4.001562, 0.910802, 2.706859], [2.003317, 2.684842, 3.640178], [2.004619, 0.021032, 4.342514], [1.979569, 6.159783, 15.052795], [3.98274, 8.010216, 13.777139], [1.985715, 0.882248, 13.066823], [1.986866, 7.1207, 12.142896], [3.984285, 0.014464, 11.191094], [7.97837, 6.23461, 10.335254], [1.989455, 7.990224, 9.479414], [3.986874, 0.883988, 8.527612], [3.988024, 7.122439, 7.603685], [1.990999, -0.005528, 6.893369], [3.99417, 1.844905, 5.617713], [5.965721, 3.519122, 16.327994], [5.967022, 0.855312, 17.03033], [3.968777, 2.629352, 17.963649], [3.96871, -0.020125, 18.904418], [5.965336, 1.736572, 19.753597], [3.968531, 3.518686, 20.659217], [4.001604, 6.268115, 0.916911], [5.99823, 8.024813, 1.76609], [5.998162, 5.375336, 2.706859], [3.999917, 7.149376, 3.640178], [4.001219, 4.485565, 4.342514], [3.976169, 1.695249, 15.052795], [5.97934, 3.545683, 13.777139], [3.982315, 5.346782, 13.066823], [3.983466, 2.656167, 12.142896], [5.980885, 4.478997, 11.191094], [1.98857, 1.770077, 10.335254], [3.986055, 3.52569, 9.479414], [5.983474, 5.348521, 8.527612], [5.984624, 2.657906, 7.603685], [3.987599, 4.459005, 6.893369], [5.99077, 6.309438, 5.617713], [7.962321, 7.983656, 16.327994], [7.963622, 5.319845, 17.03033], [5.965377, 7.093885, 17.963649], [5.96531, 4.444408, 18.904418], [7.961936, 6.201106, 19.753597], [5.965131, -0.945847, 20.659217], [5.998204, 1.803582, 0.916911], [7.99483, 3.560279, 1.76609], [7.994762, 0.910802, 2.706859], [5.996517, 2.684842, 3.640178], [5.997819, 0.021032, 4.342514], [5.972769, 6.159783, 15.052795], [7.97594, 8.010216, 13.777139], [5.978915, 0.882248, 13.066823], [5.980066, 7.1207, 12.142896], [7.977485, 0.014464, 11.191094], [3.98517, 6.23461, 10.335254], [5.982655, 7.990224, 9.479414], [7.980074, 0.883988, 8.527612], [7.981224, 7.122439, 7.603685], [5.984199, -0.005528, 6.893369], [7.98737, 1.844905, 5.617713], [1.972521, 3.519122, 16.327994], [1.973822, 0.855312, 17.03033], [7.961977, 2.629352, 17.963649], [7.96191, -0.020125, 18.904418], [1.972136, 1.736572, 19.753597], [7.961731, 3.518686, 20.659217], [7.994804, 6.268115, 0.916911], [2.00503, 8.024813, 1.76609], [2.004962, 5.375336, 2.706859], [7.993117, 7.149376, 3.640178], [7.994419, 4.485565, 4.342514], [7.969369, 1.695249, 15.052795], [1.98614, 3.545683, 13.777139], [7.975515, 5.346782, 13.066823], [7.976666, 2.656167, 12.142896], [1.987685, 4.478997, 11.191094], [5.98177, 1.770077, 10.335254], [7.979255, 3.52569, 9.479414], [1.990274, 5.348521, 8.527612], [1.991424, 2.657906, 7.603685], [7.980799, 4.459005, 6.893369], [1.99757, 6.309438, 5.617713]]}, "relaxed_by_dft_angstrom": {"symbols": ["Al", "Al", "Al", "Al", "Al", "Al", "Al", "Al", "Al", "Al", "Al", "Al", "Al", "Al", "Al", "Al", "Al", "Al", "Al", "Al", "Al", "Al", "Al", "Al", "Al", "Al", "Al", "Al", "Al", "Al", "Al", "Al", "Al", "Al", "Al", "Al", "Al", "Al", "Al", "Al", "Al", "Al", "Al", "Al", "Al", "Al", "Al", "Al", "Al", "Al", "Al", "Al", "Al", "Al", "Al", "Al", "Al", "Al", "Al", "Al", "Al", "Al", "Al", "Al", "Al", "Al", "Al", "Al", "Al", "Al", "Al", "Al", "Al", "Al", "Al", "Al", "Al", "Al", "Al", "Al", "Al", "Al", "Al", "Al", "Al", "Al", "Al", "Al"], "cell": [[7.9864, 0.0, 0.0], [0.0, 8.929067, 0.0], [1.963323, -0.967316, 20.647925]], "positions": [[3.97259, 7.97898, 16.325213], [3.972203, 5.308927, 17.015453], [1.974022, 7.07277, 17.953382], [1.972997, 4.421212, 18.898987], [3.969067, 6.188509, 19.753048], [9.958331, -0.945848, 20.659217], [2.004673, 1.816178, 0.91746], [4.000743, 3.583476, 1.771521], [3.999718, 0.931918, 2.717126], [2.001537, 2.695761, 3.655055], [2.00115, 0.025707, 4.345295], [1.978063, 6.17674, 15.056726], [3.980667, 8.007582, 13.782592], [1.9841, 0.87279, 13.089037], [1.985766, 7.104908, 12.143829], [3.983712, 0.001213, 11.19996], [7.97837, 6.234611, 10.335254], [1.990027, 8.003474, 9.470548], [3.987973, 0.89978, 8.526679], [3.98964, 7.131898, 7.581471], [1.993072, -0.002894, 6.887916], [3.995676, 1.827947, 5.613782], [5.96919, 3.514447, 16.325213], [5.968803, 0.844393, 17.015453], [3.970622, 2.608236, 17.953382], [3.969597, -0.043322, 18.898987], [5.965667, 1.723976, 19.753048], [3.968531, 3.518686, 20.659217], [4.001273, 6.280712, 0.91746], [5.997343, 8.04801, 1.771521], [5.996318, 5.396451, 2.717126], [3.998137, 7.160294, 3.655055], [3.99775, 4.490241, 4.345295], [3.974663, 1.712207, 15.056726], [5.977267, 3.543048, 13.782592], [3.9807, 5.337323, 13.089037], [3.982366, 2.640374, 12.143829], [5.980312, 4.465747, 11.19996], [1.98857, 1.770077, 10.335254], [3.986627, 3.538941, 9.470548], [5.984573, 5.364313, 8.526679], [5.98624, 2.667364, 7.581471], [3.989672, 4.461639, 6.887916], [5.992276, 6.292481, 5.613782], [7.96579, 7.97898, 16.325213], [7.965403, 5.308927, 17.015453], [5.967222, 7.07277, 17.953382], [5.966197, 4.421212, 18.898987], [7.962267, 6.188509, 19.753048], [5.965131, -0.945848, 20.659217], [5.997873, 1.816178, 0.91746], [7.993943, 3.583476, 1.771521], [7.992918, 0.931918, 2.717126], [5.994737, 2.695761, 3.655055], [5.99435, 0.025707, 4.345295], [5.971263, 6.17674, 15.056726], [7.973867, 8.007582, 13.782592], [5.9773, 0.87279, 13.089037], [5.978966, 7.104908, 12.143829], [7.976912, 0.001213, 11.19996], [3.98517, 6.234611, 10.335254], [5.983227, 8.003474, 9.470548], [7.981173, 0.89978, 8.526679], [7.98284, 7.131898, 7.581471], [5.986272, -0.002894, 6.887916], [7.988876, 1.827947, 5.613782], [1.97599, 3.514447, 16.325213], [1.975603, 0.844393, 17.015453], [7.963822, 2.608236, 17.953382], [7.962797, -0.043322, 18.898987], [1.972467, 1.723976, 19.753048], [7.961731, 3.518686, 20.659217], [7.994473, 6.280712, 0.91746], [2.004143, 8.04801, 1.771521], [2.003118, 5.396451, 2.717126], [7.991337, 7.160294, 3.655055], [7.99095, 4.490241, 4.345295], [7.967863, 1.712207, 15.056726], [1.984067, 3.543048, 13.782592], [7.9739, 5.337323, 13.089037], [7.975566, 2.640374, 12.143829], [1.987112, 4.465747, 11.19996], [5.98177, 1.770077, 10.335254], [7.979827, 3.538941, 9.470548], [1.991373, 5.364313, 8.526679], [1.99304, 2.667364, 7.581471], [7.982872, 4.461639, 6.887916], [1.999076, 6.292481, 5.613782]]}}, {"cell": "Σ5(210) tilt boundary with one O", "site": "interstitial, 4 neighbours at 1.88–1.92 Å and the next at 3.27", "energy_from_the_grain_eV": -0.207, "k_mesh": [6, 6, 3], "energy_eV": -48119.98381561377, "stress_GPa": [[0.5184, 0.0521, 0.0741], [0.0521, 0.6087, -0.1372], [0.0741, -0.1372, -0.5102]], "total_site_moment_bohr_magnetons": 0.0, "start_made_by": "relaxation in the learned potential PET-OMat", "start_angstrom": {"symbols": ["Al", "Al", "Al", "Al", "Al", "Al", "Al", "Al", "Al", "Al", "Al", "Al", "Al", "Al", "Al", "Al", "Al", "Al", "Al", "Al", "Al", "Al", "Al", "Al", "Al", "Al", "Al", "Al", "Al", "Al", "Al", "Al", "Al", "Al", "Al", "Al", "Al", "Al", "Al", "Al", "Al", "Al", "Al", "Al", "Al", "Al", "Al", "Al", "Al", "Al", "Al", "Al", "Al", "Al", "Al", "Al", "Al", "Al", "Al", "Al", "Al", "Al", "Al", "Al", "Al", "Al", "Al", "Al", "Al", "Al", "Al", "Al", "Al", "Al", "Al", "Al", "Al", "Al", "Al", "Al", "Al", "Al", "Al", "Al", "Al", "Al", "Al", "Al", "O"], "cell": [[7.9864, 0.0, 0.0], [0.0, 8.929067, 0.0], [1.963323, -0.967316, 20.647925]], "positions": [[3.965301, 8.031222, 16.323481], [3.967699, 5.342844, 17.016732], [1.97385, 7.108433, 17.959241], [1.96987, 4.465947, 18.939398], [3.965309, 6.222116, 19.762747], [9.956419, -0.918812, 20.671723], [1.99889, 1.839849, 0.926658], [3.99617, 3.60418, 1.78415], [3.995959, 0.949256, 2.726511], [2.000673, 2.708653, 3.661764], [1.999235, 0.038819, 4.352539], [1.950621, 6.196672, 15.071227], [4.00748, 7.913313, 13.774825], [1.902016, 0.781462, 13.025801], [1.977027, 7.070896, 12.13553], [3.989366, -0.034349, 11.202176], [7.99592, 6.204373, 10.308718], [2.000958, 7.978111, 9.461765], [4.001951, 0.882741, 8.530174], [3.998503, 7.114872, 7.580278], [2.010271, -0.015729, 6.89083], [4.003334, 1.82543, 5.611515], [5.964647, 3.521586, 16.323151], [6.004663, 0.853141, 17.094656], [3.951033, 2.644769, 17.928628], [3.956541, -0.007934, 18.907886], [5.948802, 1.754018, 19.780494], [3.961405, 3.544937, 20.668631], [3.997288, 6.304563, 0.925311], [5.993749, 8.070139, 1.783351], [5.992597, 5.416488, 2.730084], [3.995272, 7.173761, 3.662348], [3.992863, 4.503024, 4.348312], [4.184505, 1.641251, 15.115417], [6.030697, 3.552046, 13.77041], [3.965761, 5.300659, 13.084308], [4.036614, 2.624699, 12.123022], [6.004003, 4.447345, 11.171105], [2.012794, 1.735046, 10.345068], [4.007129, 3.524378, 9.450371], [6.001892, 5.348283, 8.511894], [6.003297, 2.654765, 7.571113], [3.999173, 4.451176, 6.883718], [5.994795, 6.289587, 5.610827], [7.966015, 7.999275, 16.342811], [7.91664, 5.355665, 17.070467], [5.94791, 7.102456, 17.972901], [5.944343, 4.438155, 18.909322], [7.953765, 6.217984, 19.773455], [5.961771, -0.917399, 20.670497], [5.994019, 1.84141, 0.929479], [7.99061, 3.602566, 1.778364], [7.991276, 0.950224, 2.725743], [5.99282, 2.711176, 3.660608], [5.991525, 0.0397, 4.348072], [5.963215, 6.181737, 15.080562], [7.958849, 7.998785, 13.79607], [6.007452, 0.841336, 13.063288], [5.978964, 7.072055, 12.117661], [7.953093, -0.041459, 11.159399], [3.987222, 6.206548, 10.335237], [5.982146, 7.97988, 9.45618], [8.000003, 0.881482, 8.515473], [7.994589, 7.113379, 7.566072], [5.995976, -0.016163, 6.886414], [7.99252, 1.826274, 5.612118], [1.891251, 3.606677, 16.401282], [1.975808, 0.900604, 16.992772], [7.939659, 2.6366, 18.005216], [7.975692, -0.020009, 18.920179], [1.971313, 1.758837, 19.755777], [7.956148, 3.548257, 20.681385], [7.991971, 6.310601, 0.942234], [2.0036, 8.070313, 1.780133], [2.001256, 5.414199, 2.723201], [7.992143, 7.176182, 3.667219], [7.989736, 4.502266, 4.345346], [7.92969, 1.713718, 15.062427], [1.849273, 3.613728, 13.848102], [7.940482, 5.364899, 13.055938], [7.981074, 2.614122, 12.123611], [2.008529, 4.418254, 11.230451], [6.001224, 1.750999, 10.309956], [8.010782, 3.515139, 9.464707], [2.007137, 5.337004, 8.535464], [2.012284, 2.647562, 7.586644], [8.004325, 4.442859, 6.884252], [2.002254, 6.288866, 5.618132], [3.02655, 2.136741, 13.699423]]}, "relaxed_by_dft_angstrom": {"symbols": ["Al", "Al", "Al", "Al", "Al", "Al", "Al", "Al", "Al", "Al", "Al", "Al", "Al", "Al", "Al", "Al", "Al", "Al", "Al", "Al", "Al", "Al", "Al", "Al", "Al", "Al", "Al", "Al", "Al", "Al", "Al", "Al", "Al", "Al", "Al", "Al", "Al", "Al", "Al", "Al", "Al", "Al", "Al", "Al", "Al", "Al", "Al", "Al", "Al", "Al", "Al", "Al", "Al", "Al", "Al", "Al", "Al", "Al", "Al", "Al", "Al", "Al", "Al", "Al", "Al", "Al", "Al", "Al", "Al", "Al", "Al", "Al", "Al", "Al", "Al", "Al", "Al", "Al", "Al", "Al", "Al", "Al", "Al", "Al", "Al", "Al", "Al", "Al", "O"], "cell": [[7.9864, 0.0, 0.0], [0.0, 8.929067, 0.0], [1.963323, -0.967316, 20.647925]], "positions": [[3.949561, 8.01976, 16.314033], [3.958161, 5.33832, 17.032543], [1.966867, 7.109464, 17.967131], [1.968612, 4.464102, 18.933377], [3.960456, 6.225326, 19.764998], [9.954866, -0.919809, 20.671195], [1.999066, 1.835143, 0.928869], [3.992884, 3.601979, 1.785242], [3.998104, 0.954349, 2.723241], [2.001116, 2.717906, 3.659795], [2.003115, 0.050165, 4.347967], [1.965936, 6.174502, 15.066596], [4.03181, 7.913215, 13.763522], [1.91635, 0.789334, 13.014105], [1.986857, 7.082245, 12.137908], [3.99681, -0.016559, 11.186598], [7.992871, 6.201311, 10.310447], [1.999866, 7.975286, 9.465671], [3.99503, 0.873787, 8.51322], [3.995271, 7.107479, 7.584199], [1.996903, -0.021195, 6.887066], [3.998181, 1.836999, 5.611653], [5.954255, 3.53038, 16.331636], [5.99634, 0.85381, 17.097094], [3.950245, 2.644939, 17.945971], [3.958416, -0.003796, 18.906418], [5.948928, 1.755249, 19.783203], [3.960455, 3.54272, 20.672179], [3.995373, 6.300347, 0.92645], [5.990628, 8.06893, 1.781574], [5.990878, 5.416319, 2.725811], [3.996462, 7.18181, 3.662492], [3.994517, 4.514457, 4.351095], [4.181657, 1.63213, 15.13398], [6.042969, 3.540201, 13.783449], [3.984239, 5.312265, 13.052855], [4.036827, 2.630057, 12.135591], [5.996571, 4.443817, 11.174273], [2.015338, 1.735845, 10.338699], [4.000785, 3.514783, 9.46055], [6.000986, 5.336166, 8.512014], [6.003339, 2.646386, 7.5818], [3.994678, 4.437761, 6.890201], [5.992784, 6.301629, 5.610575], [7.960367, 7.999547, 16.340954], [7.926183, 5.357324, 17.068155], [5.9418, 7.105404, 17.967345], [5.948388, 4.448737, 18.913751], [7.951255, 6.219505, 19.76985], [5.957632, -0.921186, 20.668775], [5.993863, 1.83822, 0.93197], [7.988929, 3.6008, 1.7805], [7.992734, 0.953122, 2.724563], [5.992275, 2.718404, 3.660374], [5.993943, 0.051031, 4.34608], [5.961773, 6.170457, 15.071134], [7.969184, 7.992645, 13.7956], [6.023244, 0.845146, 13.068084], [5.99499, 7.080957, 12.106757], [7.964528, -0.03454, 11.167565], [3.992364, 6.214329, 10.324968], [5.986914, 7.973533, 9.456868], [7.992825, 0.87302, 8.518119], [7.98364, 7.109058, 7.576471], [5.99424, -0.016189, 6.885822], [7.99091, 1.838854, 5.608848], [1.890212, 3.587315, 16.394014], [1.963831, 0.890563, 17.022661], [7.938585, 2.640599, 18.003719], [7.96292, -0.015202, 18.923431], [1.966105, 1.758387, 19.764403], [7.956003, 3.545501, 20.676329], [7.990154, 6.303352, 0.939859], [2.002953, 8.066095, 1.782477], [2.003008, 5.418549, 2.725933], [7.989906, 7.183896, 3.66231], [7.990573, 4.513937, 4.343771], [7.940766, 1.709286, 15.074372], [1.87119, 3.613595, 13.834818], [7.939777, 5.365075, 13.050797], [7.980866, 2.622683, 12.12611], [2.005327, 4.432902, 11.211913], [5.995079, 1.747345, 10.31568], [8.008451, 3.503527, 9.465729], [2.001888, 5.333175, 8.525327], [1.999141, 2.639326, 7.583628], [7.996643, 4.440269, 6.885299], [2.002853, 6.295756, 5.616175], [3.03967, 2.128089, 13.703343]]}}, {"cell": "Σ5(210) tilt boundary with one O", "site": "interstitial, 3 neighbours at 1.81–1.83 Å and the next at 3.07", "energy_from_the_grain_eV": -0.035, "k_mesh": [6, 6, 3], "energy_eV": -48119.79037695783, "stress_GPa": [[0.5892, -0.0046, -0.0272], [-0.0046, 0.6924, -0.0239], [-0.0272, -0.0239, -0.9344]], "total_site_moment_bohr_magnetons": 0.0, "start_made_by": "relaxation in the learned potential PET-OMat", "start_angstrom": {"symbols": ["Al", "Al", "Al", "Al", "Al", "Al", "Al", "Al", "Al", "Al", "Al", "Al", "Al", "Al", "Al", "Al", "Al", "Al", "Al", "Al", "Al", "Al", "Al", "Al", "Al", "Al", "Al", "Al", "Al", "Al", "Al", "Al", "Al", "Al", "Al", "Al", "Al", "Al", "Al", "Al", "Al", "Al", "Al", "Al", "Al", "Al", "Al", "Al", "Al", "Al", "Al", "Al", "Al", "Al", "Al", "Al", "Al", "Al", "Al", "Al", "Al", "Al", "Al", "Al", "Al", "Al", "Al", "Al", "Al", "Al", "Al", "Al", "Al", "Al", "Al", "Al", "Al", "Al", "Al", "Al", "Al", "Al", "Al", "Al", "Al", "Al", "Al", "Al", "O"], "cell": [[7.9864, 0.0, 0.0], [0.0, 8.929067, 0.0], [1.963323, -0.967316, 20.647925]], "positions": [[3.950924, 7.977231, 16.332905], [3.954178, 5.301335, 16.997242], [1.954649, 7.068143, 17.946389], [1.956946, 4.416255, 18.880076], [3.950938, 6.188334, 19.725914], [9.925861, -0.941685, 20.645808], [1.98669, 1.827647, 0.892356], [4.012672, 3.585998, 1.764521], [3.963113, 0.940048, 2.707874], [1.982248, 2.680974, 3.626629], [1.981132, 0.023175, 4.349244], [1.957756, 6.183241, 15.075195], [3.969542, 8.023233, 13.800249], [1.970145, 0.87967, 13.114958], [1.9723, 7.114633, 12.185131], [3.987733, 0.01594, 11.225273], [7.961973, 6.233586, 10.403994], [1.9778, 8.037082, 9.552983], [3.951974, 0.922214, 8.552564], [3.864527, 7.123298, 7.739534], [1.978265, 0.009291, 6.898167], [3.93316, 1.879639, 5.621137], [5.95514, 3.510794, 16.320007], [5.949742, 0.842034, 17.010707], [3.953547, 2.60189, 17.935836], [3.952005, -0.04595, 18.889883], [5.947948, 1.719472, 19.741026], [3.950782, 3.505529, 20.626252], [3.988768, 6.267516, 0.864258], [5.977877, 8.031974, 1.766883], [5.976034, 5.431832, 2.748401], [3.871785, 7.138782, 3.511249], [3.941829, 4.509878, 4.346639], [3.955076, 1.719441, 15.067467], [5.963088, 3.548801, 13.785142], [3.963443, 5.344088, 13.129092], [3.968092, 2.646403, 12.164579], [5.967215, 4.472026, 11.217227], [1.974694, 1.788974, 10.375732], [3.998369, 3.552329, 9.48848], [5.970131, 5.413183, 8.512726], [5.972281, 2.714865, 7.55102], [3.942457, 4.499077, 6.902297], [5.970941, 5.999054, 5.622065], [7.945451, 7.982526, 16.336392], [7.944574, 5.307076, 17.005815], [5.947118, 7.069538, 17.945226], [5.94617, 4.415949, 18.876179], [7.943629, 6.184483, 19.731459], [5.960717, -0.94208, 20.645434], [5.979459, 1.812031, 0.926048], [7.945643, 3.586964, 1.764824], [7.992045, 0.940696, 2.705963], [5.976296, 2.727672, 3.69413], [5.976135, 0.093993, 4.243264], [5.954578, 6.189978, 15.06797], [7.957801, 8.022027, 13.801785], [5.963772, 0.88144, 13.104195], [5.965887, 7.109056, 12.177594], [7.946904, 0.015588, 11.225445], [3.975219, 6.234196, 10.403665], [5.969956, 7.997192, 9.488471], [7.987666, 0.921777, 8.551451], [8.078943, 7.1237, 7.743045], [5.968902, 0.079671, 7.014852], [8.019766, 1.885923, 5.619854], [1.949041, 3.508271, 16.333265], [1.955606, 0.840258, 17.015384], [7.942514, 2.602568, 17.954956], [7.94471, -0.043232, 18.897654], [1.954413, 1.719842, 19.741626], [7.943447, 3.51322, 20.645384], [7.970137, 6.267963, 0.864803], [1.986199, 8.071617, 1.702988], [1.984717, 5.33435, 2.634908], [8.079949, 7.139154, 3.507245], [8.005133, 4.513956, 4.346726], [7.951451, 1.718239, 15.066104], [1.970291, 3.546983, 13.803208], [7.962228, 5.343294, 13.128192], [7.963275, 2.646254, 12.164055], [1.974187, 4.463138, 11.242802], [5.968548, 1.778562, 10.33521], [7.941791, 3.552683, 9.487958], [1.978719, 5.315498, 8.619806], [1.979048, 2.668028, 7.615935], [8.001143, 4.501062, 6.902949], [1.979768, 6.342826, 5.621125], [5.981093, 7.856768, 5.627154]]}, "relaxed_by_dft_angstrom": {"symbols": ["Al", "Al", "Al", "Al", "Al", "Al", "Al", "Al", "Al", "Al", "Al", "Al", "Al", "Al", "Al", "Al", "Al", "Al", "Al", "Al", "Al", "Al", "Al", "Al", "Al", "Al", "Al", "Al", "Al", "Al", "Al", "Al", "Al", "Al", "Al", "Al", "Al", "Al", "Al", "Al", "Al", "Al", "Al", "Al", "Al", "Al", "Al", "Al", "Al", "Al", "Al", "Al", "Al", "Al", "Al", "Al", "Al", "Al", "Al", "Al", "Al", "Al", "Al", "Al", "Al", "Al", "Al", "Al", "Al", "Al", "Al", "Al", "Al", "Al", "Al", "Al", "Al", "Al", "Al", "Al", "Al", "Al", "Al", "Al", "Al", "Al", "Al", "Al", "O"], "cell": [[7.9864, 0.0, 0.0], [0.0, 8.929067, 0.0], [1.963323, -0.967316, 20.647925]], "positions": [[3.95362, 7.969705, 16.332769], [3.954703, 5.296298, 16.996681], [1.958151, 7.064477, 17.942808], [1.958379, 4.419516, 18.878221], [3.951808, 6.191551, 19.728024], [9.930858, -0.94016, 20.642378], [1.985904, 1.826277, 0.897533], [4.002128, 3.583911, 1.761186], [3.971815, 0.939841, 2.709293], [1.984187, 2.690839, 3.637316], [1.984645, 0.027929, 4.34876], [1.961473, 6.171226, 15.073033], [3.96699, 8.024093, 13.801651], [1.970335, 0.884271, 13.107683], [1.971826, 7.117927, 12.182073], [3.981813, 0.02419, 11.22595], [7.957566, 6.237464, 10.414191], [1.973925, 8.038035, 9.558551], [3.960426, 0.919684, 8.544042], [3.863521, 7.123847, 7.774568], [1.975256, 0.004377, 6.901447], [3.960783, 1.88692, 5.621847], [5.953616, 3.496641, 16.324477], [5.951391, 0.833914, 17.015663], [3.953815, 2.596775, 17.942663], [3.952703, -0.044084, 18.893629], [5.949204, 1.722992, 19.741866], [3.950699, 3.508679, 20.627801], [3.990225, 6.27023, 0.856925], [5.979377, 8.040492, 1.763043], [5.978094, 5.423636, 2.727307], [3.868363, 7.145118, 3.481062], [3.945672, 4.524723, 4.341513], [3.9587, 1.71412, 15.064328], [5.963893, 3.551193, 13.793013], [3.96138, 5.34741, 13.128139], [3.970517, 2.655021, 12.16515], [5.965414, 4.475458, 11.225824], [1.97316, 1.794373, 10.374857], [3.989378, 3.553327, 9.493148], [5.968584, 5.397057, 8.531032], [5.970439, 2.720433, 7.574168], [3.939359, 4.507387, 6.902729], [5.974127, 5.980805, 5.624857], [7.946814, 7.972056, 16.33561], [7.947025, 5.297895, 17.002153], [5.946713, 7.065697, 17.942891], [5.945019, 4.419403, 18.876066], [7.943244, 6.189418, 19.722562], [5.956028, -0.940118, 20.643763], [5.979818, 1.810508, 0.921947], [7.955651, 3.585193, 1.760188], [7.985664, 0.941348, 2.708495], [5.976912, 2.736585, 3.665586], [5.979129, 0.089985, 4.271245], [5.958307, 6.174474, 15.077386], [7.961923, 8.024841, 13.802431], [5.962916, 0.885942, 13.093946], [5.965799, 7.115578, 12.188617], [7.950046, 0.024327, 11.227758], [3.976275, 6.237118, 10.411818], [5.967786, 8.001781, 9.495402], [7.976045, 0.920067, 8.544707], [8.074273, 7.123413, 7.775039], [5.969006, 0.070508, 6.98201], [7.98705, 1.888017, 5.621843], [1.953891, 3.493927, 16.331894], [1.956247, 0.83331, 17.021232], [7.944045, 2.602041, 17.951232], [7.94361, -0.041033, 18.896295], [1.952727, 1.722407, 19.741043], [7.943253, 3.513427, 20.640141], [7.968132, 6.271613, 0.856774], [1.985264, 8.071875, 1.699079], [1.984793, 5.340148, 2.625618], [8.087035, 7.14699, 3.48164], [8.007736, 4.526242, 4.3413], [7.954103, 1.709735, 15.063162], [1.970122, 3.542232, 13.803143], [7.965258, 5.347963, 13.130041], [7.959863, 2.655026, 12.16457], [1.973032, 4.47301, 11.243068], [5.9672, 1.779789, 10.337033], [7.946328, 3.554509, 9.493934], [1.97541, 5.319153, 8.622498], [1.976678, 2.666583, 7.615424], [8.001189, 4.505667, 6.903317], [1.980894, 6.347413, 5.621984], [5.973335, 7.807991, 5.618523]]}}, {"cell": "Σ5(210) tilt boundary with one O", "site": "interstitial, 4 neighbours at 1.87–1.88 Å and the next at 3.23", "energy_from_the_grain_eV": -0.023, "k_mesh": [6, 6, 3], "energy_eV": -48119.79596577747, "stress_GPa": [[0.518, -0.0177, -0.0293], [-0.0177, 0.4818, -0.0654], [-0.0293, -0.0654, -0.6359]], "total_site_moment_bohr_magnetons": 0.0, "start_made_by": "relaxation in the learned potential PET-OMat", "start_angstrom": {"symbols": ["Al", "Al", "Al", "Al", "Al", "Al", "Al", "Al", "Al", "Al", "Al", "Al", "Al", "Al", "Al", "Al", "Al", "Al", "Al", "Al", "Al", "Al", "Al", "Al", "Al", "Al", "Al", "Al", "Al", "Al", "Al", "Al", "Al", "Al", "Al", "Al", "Al", "Al", "Al", "Al", "Al", "Al", "Al", "Al", "Al", "Al", "Al", "Al", "Al", "Al", "Al", "Al", "Al", "Al", "Al", "Al", "Al", "Al", "Al", "Al", "Al", "Al", "Al", "Al", "Al", "Al", "Al", "Al", "Al", "Al", "Al", "Al", "Al", "Al", "Al", "Al", "Al", "Al", "Al", "Al", "Al", "Al", "Al", "Al", "Al", "Al", "Al", "Al", "O"], "cell": [[7.9864, 0.0, 0.0], [0.0, 8.929067, 0.0], [1.963323, -0.967316, 20.647925]], "positions": [[3.97686, 7.960838, 16.325659], [3.988862, 5.293583, 17.006312], [1.969593, 7.046954, 17.94715], [2.004245, 4.406536, 18.871229], [3.943197, 6.180093, 19.737636], [9.937442, -0.97185, 20.656294], [1.95851, 1.769426, 0.907422], [3.907912, 3.454511, 1.817558], [3.977924, 0.889861, 2.743958], [1.973274, 2.647023, 3.685206], [1.985022, -0.002839, 4.372587], [1.998019, 6.170557, 15.052602], [4.015149, 8.005925, 13.787959], [2.015209, 0.872001, 13.096415], [2.019636, 7.10457, 12.155685], [4.015525, 0.002244, 11.214013], [8.0103, 6.237981, 10.353635], [2.023084, 8.005937, 9.490354], [4.017019, 0.903028, 8.548327], [4.012778, 7.136908, 7.599924], [2.019037, -0.001094, 6.913883], [3.992727, 1.784555, 5.660928], [5.976943, 3.499021, 16.323441], [5.98032, 0.826726, 17.009906], [3.984592, 2.584127, 17.945799], [3.974743, -0.071368, 18.891195], [5.965973, 1.692014, 19.742424], [3.960865, 3.494286, 20.648933], [3.928096, 6.353276, 0.892513], [5.979572, 8.048713, 1.796169], [6.009653, 5.432809, 2.905871], [3.98306, 7.139393, 3.715032], [3.939245, 4.446133, 4.40108], [3.99363, 1.702794, 15.06175], [6.009961, 3.541848, 13.78595], [4.013137, 5.336139, 13.094683], [4.015306, 2.638783, 12.156536], [6.012131, 4.466376, 11.213116], [2.020168, 1.773136, 10.349473], [4.016912, 3.538121, 9.49199], [6.018016, 5.369295, 8.553931], [6.013165, 2.671437, 7.603621], [4.02527, 4.46273, 6.928089], [6.023866, 6.310109, 5.697673], [7.969645, 7.958082, 16.322379], [7.980039, 5.286508, 16.998526], [5.971936, 7.052813, 17.944133], [5.96902, 4.40823, 18.883929], [7.959161, 6.166409, 19.74623], [5.946505, -0.949535, 20.650265], [5.989206, 1.775929, 0.911038], [7.997599, 3.556521, 1.775204], [7.968085, 0.907549, 2.734443], [5.978802, 2.671326, 3.698309], [5.978702, 0.023385, 4.378207], [5.990628, 6.166527, 15.060651], [8.007201, 8.007817, 13.786607], [6.007793, 0.871783, 13.099394], [6.012574, 7.104858, 12.155939], [8.009092, 0.002933, 11.212015], [4.016712, 6.236487, 10.348718], [6.012025, 8.007691, 9.490448], [8.013075, 0.905577, 8.54994], [8.013069, 7.138361, 7.614466], [6.019189, 0.005513, 6.918299], [7.983985, 1.822517, 5.6469], [1.9971, 3.492677, 16.318154], [1.988985, 0.817723, 17.011016], [7.979369, 2.571287, 17.912239], [7.962884, -0.080016, 18.89188], [1.995547, 1.679351, 19.729761], [8.044799, 3.458814, 20.54493], [7.989328, 6.263498, 0.921302], [1.966332, 8.043787, 1.79043], [1.98803, 5.375176, 2.712934], [7.997059, 7.148371, 3.679462], [8.024091, 4.456425, 4.367372], [7.988455, 1.70122, 15.053183], [2.016974, 3.544499, 13.782588], [8.003712, 5.336168, 13.097758], [8.00802, 2.64096, 12.152388], [2.018358, 4.467403, 11.208522], [6.013467, 1.772772, 10.350648], [8.009691, 3.543232, 9.485649], [2.02195, 5.368633, 8.544166], [2.015086, 2.670166, 7.600993], [8.011726, 4.468228, 6.911394], [2.000822, 6.290782, 5.641176], [5.022719, 4.883073, 1.38019]]}, "relaxed_by_dft_angstrom": {"symbols": ["Al", "Al", "Al", "Al", "Al", "Al", "Al", "Al", "Al", "Al", "Al", "Al", "Al", "Al", "Al", "Al", "Al", "Al", "Al", "Al", "Al", "Al", "Al", "Al", "Al", "Al", "Al", "Al", "Al", "Al", "Al", "Al", "Al", "Al", "Al", "Al", "Al", "Al", "Al", "Al", "Al", "Al", "Al", "Al", "Al", "Al", "Al", "Al", "Al", "Al", "Al", "Al", "Al", "Al", "Al", "Al", "Al", "Al", "Al", "Al", "Al", "Al", "Al", "Al", "Al", "Al", "Al", "Al", "Al", "Al", "Al", "Al", "Al", "Al", "Al", "Al", "Al", "Al", "Al", "Al", "Al", "Al", "Al", "Al", "Al", "Al", "Al", "Al", "O"], "cell": [[7.9864, 0.0, 0.0], [0.0, 8.929067, 0.0], [1.963323, -0.967316, 20.647925]], "positions": [[3.979127, 7.955731, 16.327659], [3.984093, 5.293732, 17.015257], [1.97443, 7.057061, 17.951419], [1.995136, 4.40951, 18.876452], [3.951592, 6.181494, 19.748881], [9.940219, -0.971676, 20.660881], [1.966036, 1.764653, 0.914577], [3.907471, 3.452364, 1.8243], [3.982631, 0.879511, 2.73818], [1.980815, 2.637156, 3.684952], [1.996241, -0.007976, 4.373671], [1.999917, 6.157244, 15.05703], [4.0129, 8.00354, 13.787413], [2.013981, 0.871733, 13.094568], [2.016217, 7.105782, 12.161044], [4.012594, 0.004343, 11.210073], [8.006724, 6.238459, 10.356518], [2.015689, 8.004464, 9.495142], [4.014514, 0.903687, 8.545352], [4.014739, 7.138482, 7.619028], [2.018609, 0.004764, 6.915874], [3.992898, 1.812526, 5.656919], [5.971753, 3.498728, 16.322524], [5.975255, 0.829769, 17.016357], [3.985314, 2.592999, 17.954612], [3.965903, -0.059558, 18.900056], [5.964283, 1.689451, 19.745948], [3.958195, 3.494312, 20.659286], [3.935847, 6.349495, 0.898845], [5.995567, 8.037092, 1.802632], [6.03011, 5.432185, 2.85643], [3.996561, 7.147757, 3.684499], [3.961588, 4.451088, 4.401719], [4.000282, 1.696023, 15.059105], [6.005791, 3.535363, 13.784202], [4.013632, 5.337882, 13.086235], [4.012218, 2.638521, 12.154562], [6.010405, 4.468223, 11.212411], [2.017025, 1.772259, 10.350414], [4.011325, 3.535862, 9.493184], [6.012322, 5.36424, 8.554276], [6.009522, 2.668962, 7.61306], [4.019329, 4.471674, 6.926822], [6.006114, 6.300337, 5.673987], [7.974433, 7.964561, 16.321535], [7.980232, 5.28696, 16.987959], [5.971858, 7.056921, 17.944268], [5.971028, 4.418146, 18.877052], [7.962581, 6.169321, 19.728399], [5.953058, -0.958416, 20.658864], [5.986355, 1.763609, 0.914289], [8.00295, 3.548875, 1.778742], [7.975828, 0.898005, 2.739464], [5.982022, 2.674484, 3.69406], [5.985507, 0.024615, 4.379158], [5.989772, 6.155342, 15.05251], [8.003288, 8.003743, 13.784866], [6.008757, 0.871679, 13.088316], [6.010152, 7.108234, 12.154507], [8.005928, 0.007591, 11.210785], [4.012557, 6.236287, 10.350995], [6.011688, 8.004424, 9.49698], [8.006278, 0.900368, 8.544956], [8.004679, 7.135201, 7.611927], [6.011216, 0.00331, 6.918596], [7.978854, 1.825359, 5.640123], [2.004559, 3.490547, 16.313157], [1.997604, 0.823758, 17.002101], [7.981017, 2.582461, 17.912398], [7.968186, -0.065997, 18.891563], [1.980242, 1.692178, 19.740246], [8.025035, 3.457647, 20.557321], [7.992426, 6.24938, 0.924943], [1.964105, 8.028768, 1.786026], [1.992189, 5.368497, 2.7236], [8.011515, 7.153955, 3.701726], [8.029653, 4.462724, 4.369714], [7.987753, 1.699002, 15.047696], [2.015705, 3.542952, 13.776244], [7.999735, 5.335857, 13.095692], [8.005647, 2.642972, 12.151678], [2.013711, 4.471503, 11.205989], [6.012058, 1.771997, 10.348396], [8.008977, 3.540257, 9.488297], [2.014427, 5.370527, 8.540948], [2.009216, 2.671163, 7.608759], [8.001523, 4.467125, 6.911845], [2.020563, 6.293605, 5.650038], [5.004711, 4.89541, 1.374997]]}}, {"cell": "Σ5(210) tilt boundary with one O", "site": "in place of one Al, 1.5 Å from site 2, 4 neighbours at 1.89–2.02 Å and the next at 3.28", "energy_from_the_grain_eV": 0.182, "k_mesh": [6, 6, 3], "energy_eV": -47579.17857943523, "stress_GPa": [[1.5743, -0.006, -0.0346], [-0.006, 1.5321, 0.1565], [-0.0346, 0.1565, 0.356]], "total_site_moment_bohr_magnetons": 0.0, "start_made_by": "relaxation in the learned potential PET-OMat", "start_angstrom": {"symbols": ["Al", "Al", "Al", "Al", "Al", "Al", "Al", "Al", "Al", "Al", "Al", "Al", "Al", "Al", "Al", "Al", "Al", "Al", "Al", "Al", "Al", "Al", "Al", "Al", "Al", "Al", "Al", "Al", "Al", "Al", "Al", "Al", "Al", "Al", "Al", "Al", "Al", "Al", "Al", "Al", "Al", "Al", "Al", "Al", "Al", "Al", "Al", "Al", "Al", "Al", "Al", "Al", "Al", "Al", "O", "Al", "Al", "Al", "Al", "Al", "Al", "Al", "Al", "Al", "Al", "Al", "Al", "Al", "Al", "Al", "Al", "Al", "Al", "Al", "Al", "Al", "Al", "Al", "Al", "Al", "Al", "Al", "Al", "Al", "Al", "Al", "Al", "Al"], "cell": [[7.9864, 0.0, 0.0], [0.0, 8.929067, 0.0], [1.963323, -0.967316, 20.647925]], "positions": [[3.963886, 8.022699, 16.318221], [3.96696, 5.351993, 17.011587], [1.964067, 7.127054, 17.962757], [1.963726, 4.478699, 18.907804], [3.964821, 6.243382, 19.728577], [9.954447, -0.868602, 20.676992], [2.001012, 1.873556, 0.963031], [3.983064, 3.670664, 1.806714], [4.047867, 0.978909, 2.798492], [1.996614, 2.753687, 3.639742], [1.9968, -0.048205, 4.294426], [1.97365, 6.190131, 15.05174], [3.999796, 8.000774, 13.765463], [1.989627, 0.850105, 13.061862], [1.993084, 7.083308, 12.139673], [4.002892, -0.022382, 11.152745], [7.97254, 6.211927, 10.326399], [1.996432, 7.988523, 9.458405], [4.054746, 0.842309, 8.405119], [3.956797, 7.082328, 7.611428], [1.999472, -0.047893, 6.847011], [3.900493, 1.850079, 5.564283], [5.962167, 3.554351, 16.321169], [5.962431, 0.892476, 17.027993], [3.965276, 2.664082, 17.970979], [3.965908, 0.01621, 18.906898], [5.962526, 1.782035, 19.780834], [3.964063, 3.572878, 20.674217], [3.992404, 6.351761, 0.93105], [5.994509, 8.146711, 1.784829], [5.991306, 5.427848, 2.688014], [4.37438, 7.398822, 3.92997], [3.974979, 4.621962, 4.332622], [3.974945, 1.722074, 15.04387], [5.983905, 3.521627, 13.771467], [3.989099, 5.325455, 13.086767], [3.986253, 2.615791, 12.11914], [5.986169, 4.437208, 11.19805], [1.995061, 1.72151, 10.298279], [4.01111, 3.492949, 9.452228], [5.99001, 5.313761, 8.521802], [5.990707, 2.634358, 7.416011], [3.914749, 4.40208, 6.882913], [5.989824, 5.837344, 5.79824], [7.959738, 8.026871, 16.320516], [7.959766, 5.35483, 17.022276], [5.964908, 7.127217, 17.960416], [5.966952, 4.479068, 18.907296], [7.957817, 6.255563, 19.774218], [5.961703, -0.867693, 20.676422], [5.994349, 1.902628, 0.988478], [8.004229, 3.66963, 1.809172], [7.936307, 0.975901, 2.797851], [5.99181, 2.704246, 3.795298], [5.980685, -1.280471, 5.115352], [5.974321, 6.193434, 15.048108], [7.968507, 7.998861, 13.76563], [5.983856, 0.861112, 13.04093], [5.985728, 7.097842, 12.089408], [7.971469, -0.023173, 11.153078], [4.003458, 6.211364, 10.327805], [5.989648, 7.987227, 9.318941], [7.927505, 0.842399, 8.406204], [8.025048, 7.083599, 7.608112], [5.992939, 0.004111, 6.476926], [8.084767, 1.849214, 5.565116], [1.969671, 3.553691, 16.322957], [1.970597, 0.892765, 17.030823], [7.957801, 2.660352, 17.961232], [7.958526, 0.019045, 18.916451], [1.96748, 1.781228, 19.782271], [7.957943, 3.577105, 20.659951], [7.995066, 6.351012, 0.932934], [2.000189, 8.12952, 1.729161], [1.99897, 5.589823, 2.75267], [7.598983, 7.401462, 3.938616], [8.002759, 4.626123, 4.333609], [7.967459, 1.719135, 15.041935], [1.990628, 3.521738, 13.773938], [7.976293, 5.324345, 13.081643], [7.985476, 2.615288, 12.117754], [1.994031, 4.436671, 11.193678], [5.98846, 1.732293, 10.264585], [7.967299, 3.49345, 9.451966], [1.996856, 5.320394, 8.563146], [1.998442, 2.589799, 7.600691], [8.067925, 4.400829, 6.883207], [1.999576, 6.3191, 5.576819]]}, "relaxed_by_dft_angstrom": {"symbols": ["Al", "Al", "Al", "Al", "Al", "Al", "Al", "Al", "Al", "Al", "Al", "Al", "Al", "Al", "Al", "Al", "Al", "Al", "Al", "Al", "Al", "Al", "Al", "Al", "Al", "Al", "Al", "Al", "Al", "Al", "Al", "Al", "Al", "Al", "Al", "Al", "Al", "Al", "Al", "Al", "Al", "Al", "Al", "Al", "Al", "Al", "Al", "Al", "Al", "Al", "Al", "Al", "Al", "Al", "O", "Al", "Al", "Al", "Al", "Al", "Al", "Al", "Al", "Al", "Al", "Al", "Al", "Al", "Al", "Al", "Al", "Al", "Al", "Al", "Al", "Al", "Al", "Al", "Al", "Al", "Al", "Al", "Al", "Al", "Al", "Al", "Al", "Al"], "cell": [[7.9864, 0.0, 0.0], [0.0, 8.929067, 0.0], [1.963323, -0.967316, 20.647925]], "positions": [[3.968698, 8.020958, 16.315422], [3.967841, 5.35607, 17.020947], [1.970046, 7.134855, 17.964295], [1.965728, 4.489787, 18.913311], [3.96705, 6.251256, 19.740247], [9.958025, -0.868291, 20.674129], [2.000851, 1.874221, 0.960706], [3.980571, 3.648739, 1.803936], [4.04642, 0.969263, 2.778691], [1.999564, 2.758554, 3.650923], [1.99846, -0.029479, 4.300128], [1.976731, 6.180934, 15.050948], [3.993544, 7.998012, 13.762827], [1.988094, 0.851702, 13.056165], [1.991213, 7.083145, 12.126929], [4.003516, -0.0207, 11.151778], [7.970215, 6.206398, 10.331572], [1.992416, 7.991575, 9.45949], [4.048528, 0.845416, 8.409713], [3.954004, 7.080777, 7.636063], [1.994197, -0.045035, 6.851422], [3.909311, 1.861684, 5.579971], [5.96561, 3.558446, 16.324923], [5.96325, 0.894187, 17.024853], [3.968064, 2.670644, 17.974857], [3.967868, 0.021012, 18.909537], [5.957773, 1.791412, 19.775696], [3.965949, 3.580952, 20.683492], [3.995291, 6.350309, 0.941893], [5.995245, 8.143334, 1.77605], [5.993555, 5.397463, 2.67889], [4.361141, 7.391641, 3.889157], [3.98486, 4.634839, 4.329874], [3.978231, 1.718926, 15.041115], [5.983822, 3.524063, 13.776268], [3.985098, 5.32488, 13.087997], [3.987854, 2.615187, 12.126638], [5.983593, 4.431186, 11.197379], [1.991625, 1.723343, 10.30524], [4.005295, 3.487307, 9.458714], [5.986935, 5.298723, 8.52502], [5.989155, 2.622388, 7.446133], [3.924281, 4.399278, 6.881683], [5.989876, 5.891218, 5.795108], [7.961902, 8.027164, 16.313961], [7.964419, 5.360853, 17.024471], [5.964615, 7.132373, 17.959305], [5.967071, 4.489243, 18.913297], [7.958442, 6.258716, 19.775276], [5.959012, -0.869097, 20.673825], [5.994636, 1.896638, 0.963763], [8.007377, 3.65016, 1.802851], [7.939345, 0.970953, 2.781025], [5.992003, 2.693187, 3.774484], [5.98917, -1.2813, 5.064824], [5.977266, 6.183835, 15.046406], [7.972216, 7.999145, 13.760141], [5.982589, 0.864529, 13.039847], [5.984208, 7.096106, 12.103111], [7.966598, -0.021073, 11.150795], [4.001384, 6.205518, 10.331298], [5.987129, 7.981371, 9.341414], [7.927672, 0.845321, 8.412249], [8.020318, 7.08082, 7.634414], [5.989347, -0.035002, 6.480926], [8.07235, 1.86139, 5.581193], [1.971526, 3.554389, 16.322962], [1.974994, 0.892723, 17.026499], [7.959737, 2.666012, 17.960926], [7.958722, 0.026068, 18.908544], [1.974074, 1.790644, 19.774085], [7.9579, 3.582339, 20.664717], [7.99359, 6.350787, 0.939368], [2.000301, 8.123403, 1.741602], [2.000953, 5.590336, 2.752518], [7.619498, 7.395667, 3.893003], [8.00009, 4.637128, 4.327977], [7.970255, 1.713625, 15.035071], [1.987893, 3.51591, 13.774384], [7.978979, 5.324267, 13.082934], [7.979961, 2.615992, 12.120538], [1.992194, 4.436847, 11.189483], [5.986359, 1.72898, 10.267943], [7.967882, 3.488938, 9.45718], [1.993471, 5.314865, 8.551915], [1.994225, 2.589882, 7.619002], [8.052549, 4.398482, 6.879075], [1.996901, 6.336577, 5.598673]]}}, {"cell": "clean Σ9(221) tilt boundary", "dft_version": "0.2.0", "k_mesh": [6, 6, 2], "energy_eV": -51873.95274300951, "stress_GPa": [[0.6653, -0.0, -0.0], [-0.0, 0.4298, -0.0756], [-0.0, -0.0756, -0.1205]], "total_site_moment_bohr_magnetons": 0.0, "start_made_by": "relaxation in the learned potential PET-OMat", "start_angstrom": {"symbols": ["Al", "Al", "Al", "Al", "Al", "Al", "Al", "Al", "Al", "Al", "Al", "Al", "Al", "Al", "Al", "Al", "Al", "Al", "Al", "Al", "Al", "Al", "Al", "Al", "Al", "Al", "Al", "Al", "Al", "Al", "Al", "Al", "Al", "Al", "Al", "Al", "Al", "Al", "Al", "Al", "Al", "Al", "Al", "Al", "Al", "Al", "Al", "Al", "Al", "Al", "Al", "Al", "Al", "Al", "Al", "Al", "Al", "Al", "Al", "Al", "Al", "Al", "Al", "Al", "Al", "Al", "Al", "Al", "Al", "Al", "Al", "Al", "Al", "Al", "Al", "Al", "Al", "Al", "Al", "Al", "Al", "Al", "Al", "Al", "Al", "Al", "Al", "Al", "Al", "Al", "Al", "Al", "Al", "Al", "Al", "Al"], "cell": [[8.470856, 0.0, 0.0], [0.0, 8.470856, 0.0], [-0.0, -1.976533, 22.169873]], "positions": [[0.696981, 6.234235, 17.330133], [2.10879, 0.186205, 16.924385], [0.696981, 1.96728, 18.621892], [2.10879, 4.391044, 18.980704], [0.696981, -1.683618, 19.920353], [2.10879, 0.587889, 20.543976], [0.696981, 2.988031, 21.191383], [2.10879, 5.304702, 21.759375], [0.696981, 1.185464, 0.437215], [2.10879, 3.502134, 1.005208], [0.696981, 5.902277, 1.652615], [2.10879, 8.173784, 2.276238], [0.696981, 2.099122, 3.215887], [2.10879, 4.522885, 3.574698], [0.696981, 6.30396, 5.272205], [2.10879, 0.255931, 4.866457], [0.696981, 2.575184, 16.034259], [2.10879, 4.859469, 15.412936], [0.696981, -1.197228, 14.764753], [2.10879, 1.113983, 14.130154], [0.696981, 3.473735, 13.374828], [2.10879, 5.840253, 12.779496], [0.696981, -0.286709, 12.099228], [2.10879, 2.048191, 11.437266], [0.696981, 4.441974, 10.759324], [2.10879, 6.776875, 10.097363], [0.696981, 0.649913, 9.417095], [2.10879, 3.016431, 8.821762], [0.696981, 5.376183, 8.066436], [2.10879, 7.687393, 7.431838], [0.696981, 1.630697, 6.783655], [2.10879, 3.914982, 6.162332], [3.5206, 6.234235, 17.330133], [4.932409, 0.186205, 16.924385], [3.5206, 1.96728, 18.621892], [4.932409, 4.391044, 18.980704], [3.5206, -1.683618, 19.920353], [4.932409, 0.587889, 20.543976], [3.5206, 2.988031, 21.191383], [4.932409, 5.304702, 21.759375], [3.5206, 1.185464, 0.437215], [4.932409, 3.502134, 1.005208], [3.5206, 5.902277, 1.652615], [4.932409, 8.173784, 2.276238], [3.5206, 2.099122, 3.215887], [4.932409, 4.522885, 3.574698], [3.5206, 6.30396, 5.272205], [4.932409, 0.255931, 4.866457], [3.5206, 2.575184, 16.034259], [4.932409, 4.859469, 15.412936], [3.5206, -1.197228, 14.764753], [4.932409, 1.113983, 14.130154], [3.5206, 3.473735, 13.374828], [4.932409, 5.840253, 12.779496], [3.5206, -0.286709, 12.099228], [4.932409, 2.048191, 11.437266], [3.5206, 4.441974, 10.759324], [4.932409, 6.776875, 10.097363], [3.5206, 0.649913, 9.417095], [4.932409, 3.016431, 8.821762], [3.5206, 5.376183, 8.066436], [4.932409, 7.687393, 7.431838], [3.5206, 1.630697, 6.783655], [4.932409, 3.914982, 6.162332], [6.344218, 6.234235, 17.330133], [7.756028, 0.186205, 16.924385], [6.344218, 1.96728, 18.621892], [7.756028, 4.391044, 18.980704], [6.344218, -1.683618, 19.920353], [7.756028, 0.587889, 20.543976], [6.344218, 2.988031, 21.191383], [7.756028, 5.304702, 21.759375], [6.344218, 1.185464, 0.437215], [7.756028, 3.502134, 1.005208], [6.344218, 5.902277, 1.652615], [7.756028, 8.173784, 2.276238], [6.344218, 2.099122, 3.215887], [7.756028, 4.522885, 3.574698], [6.344218, 6.30396, 5.272205], [7.756028, 0.255931, 4.866457], [6.344218, 2.575184, 16.034259], [7.756028, 4.859469, 15.412936], [6.344218, -1.197228, 14.764753], [7.756028, 1.113983, 14.130154], [6.344218, 3.473735, 13.374828], [7.756028, 5.840253, 12.779496], [6.344218, -0.286709, 12.099228], [7.756028, 2.048191, 11.437266], [6.344218, 4.441974, 10.759324], [7.756028, 6.776875, 10.097363], [6.344218, 0.649913, 9.417095], [7.756028, 3.016431, 8.821762], [6.344218, 5.376183, 8.066436], [7.756028, 7.687393, 7.431838], [6.344218, 1.630697, 6.783655], [7.756028, 3.914982, 6.162332]]}, "relaxed_by_dft_angstrom": {"symbols": ["Al", "Al", "Al", "Al", "Al", "Al", "Al", "Al", "Al", "Al", "Al", "Al", "Al", "Al", "Al", "Al", "Al", "Al", "Al", "Al", "Al", "Al", "Al", "Al", "Al", "Al", "Al", "Al", "Al", "Al", "Al", "Al", "Al", "Al", "Al", "Al", "Al", "Al", "Al", "Al", "Al", "Al", "Al", "Al", "Al", "Al", "Al", "Al", "Al", "Al", "Al", "Al", "Al", "Al", "Al", "Al", "Al", "Al", "Al", "Al", "Al", "Al", "Al", "Al", "Al", "Al", "Al", "Al", "Al", "Al", "Al", "Al", "Al", "Al", "Al", "Al", "Al", "Al", "Al", "Al", "Al", "Al", "Al", "Al", "Al", "Al", "Al", "Al", "Al", "Al", "Al", "Al", "Al", "Al", "Al", "Al"], "cell": [[8.470856, 0.0, 0.0], [0.0, 8.470856, 0.0], [0.0, -1.976533, 22.169873]], "positions": [[0.696981, 6.229001, 17.336479], [2.10879, 0.177222, 16.872557], [0.696981, 1.940327, 18.605692], [2.10879, 4.371226, 19.00581], [0.696981, -1.684727, 19.921226], [2.10879, 0.599334, 20.554629], [0.696981, 2.985345, 21.175423], [2.10879, 5.308832, 21.767718], [0.696981, 1.181334, 0.428872], [2.10879, 3.50482, 1.021167], [0.696981, 5.890831, 1.641961], [2.10879, 8.174893, 2.275364], [0.696981, 2.118939, 3.190781], [2.10879, 4.549839, 3.590899], [0.696981, 6.312944, 5.324033], [2.10879, 0.261165, 4.860111], [0.696981, 2.576846, 16.02574], [2.10879, 4.871409, 15.406802], [0.696981, -1.206397, 14.759712], [2.10879, 1.113511, 14.11714], [0.696981, 3.477314, 13.383515], [2.10879, 5.834682, 12.773413], [0.696981, -0.284554, 12.097152], [2.10879, 2.055143, 11.438552], [0.696981, 4.435023, 10.758039], [2.10879, 6.774719, 10.099438], [0.696981, 0.655483, 9.423177], [2.10879, 3.012851, 8.813076], [0.696981, 5.376655, 8.079451], [2.10879, 7.696562, 7.436878], [0.696981, 1.618757, 6.789789], [2.10879, 3.913319, 6.170851], [3.5206, 6.229001, 17.336479], [4.932409, 0.177222, 16.872557], [3.5206, 1.940327, 18.605692], [4.932409, 4.371226, 19.00581], [3.5206, -1.684727, 19.921226], [4.932409, 0.599334, 20.554629], [3.5206, 2.985345, 21.175423], [4.932409, 5.308832, 21.767718], [3.5206, 1.181334, 0.428872], [4.932409, 3.50482, 1.021167], [3.5206, 5.890831, 1.641961], [4.932409, 8.174893, 2.275364], [3.5206, 2.118939, 3.190781], [4.932409, 4.549839, 3.590899], [3.5206, 6.312944, 5.324033], [4.932409, 0.261165, 4.860111], [3.5206, 2.576846, 16.02574], [4.932409, 4.871409, 15.406802], [3.5206, -1.206397, 14.759712], [4.932409, 1.113511, 14.11714], [3.5206, 3.477314, 13.383515], [4.932409, 5.834682, 12.773413], [3.5206, -0.284554, 12.097152], [4.932409, 2.055143, 11.438552], [3.5206, 4.435023, 10.758039], [4.932409, 6.774719, 10.099438], [3.5206, 0.655483, 9.423177], [4.932409, 3.012851, 8.813076], [3.5206, 5.376655, 8.079451], [4.932409, 7.696562, 7.436878], [3.5206, 1.618757, 6.789789], [4.932409, 3.913319, 6.170851], [6.344218, 6.229001, 17.336479], [7.756028, 0.177222, 16.872557], [6.344218, 1.940327, 18.605692], [7.756028, 4.371226, 19.00581], [6.344218, -1.684727, 19.921226], [7.756028, 0.599334, 20.554629], [6.344218, 2.985345, 21.175423], [7.756028, 5.308832, 21.767718], [6.344218, 1.181334, 0.428872], [7.756028, 3.50482, 1.021167], [6.344218, 5.890831, 1.641961], [7.756028, 8.174893, 2.275364], [6.344218, 2.118939, 3.190781], [7.756028, 4.549839, 3.590899], [6.344218, 6.312944, 5.324033], [7.756028, 0.261165, 4.860111], [6.344218, 2.576846, 16.02574], [7.756028, 4.871409, 15.406802], [6.344218, -1.206397, 14.759712], [7.756028, 1.113511, 14.11714], [6.344218, 3.477314, 13.383515], [7.756028, 5.834682, 12.773413], [6.344218, -0.284554, 12.097152], [7.756028, 2.055143, 11.438552], [6.344218, 4.435023, 10.758039], [7.756028, 6.774719, 10.099438], [6.344218, 0.655483, 9.423177], [7.756028, 3.012851, 8.813076], [6.344218, 5.376655, 8.079451], [7.756028, 7.696562, 7.436878], [6.344218, 1.618757, 6.789789], [7.756028, 3.913319, 6.170851]]}}, {"cell": "Σ9(221) tilt boundary with one O", "site": "interstitial, with the grains slid, 4 neighbours at 1.89–1.92 Å and the next at 3.29", "energy_from_the_grain_eV": -0.046, "k_mesh": [6, 6, 2], "energy_eV": -52443.58437917201, "stress_GPa": [[0.2307, -0.0, -0.0], [-0.0, -0.0124, 0.0101], [-0.0, 0.0101, -0.3327]], "total_site_moment_bohr_magnetons": 0.0, "start_made_by": "relaxation in the learned potential PET-OMat", "start_angstrom": {"symbols": ["Al", "Al", "Al", "Al", "Al", "Al", "Al", "Al", "Al", "Al", "Al", "Al", "Al", "Al", "Al", "Al", "Al", "Al", "Al", "Al", "Al", "Al", "Al", "Al", "Al", "Al", "Al", "Al", "Al", "Al", "Al", "Al", "Al", "Al", "Al", "Al", "Al", "Al", "Al", "Al", "Al", "Al", "Al", "Al", "Al", "Al", "Al", "Al", "Al", "Al", "Al", "Al", "Al", "Al", "Al", "Al", "Al", "Al", "Al", "Al", "Al", "Al", "Al", "Al", "Al", "Al", "Al", "Al", "Al", "Al", "Al", "Al", "Al", "Al", "Al", "Al", "Al", "Al", "Al", "Al", "Al", "Al", "Al", "Al", "Al", "Al", "Al", "Al", "Al", "Al", "Al", "Al", "Al", "Al", "Al", "Al", "O"], "cell": [[8.470856, 0.0, 0.0], [0.0, 8.470856, 0.0], [0.0, -1.976533, 22.169873]], "positions": [[0.712595, 6.787951, 17.438184], [2.133527, 0.502349, 16.661928], [0.72527, 1.686256, 18.71317], [2.133237, 4.211913, 18.356129], [0.702086, -2.461923, 19.967829], [2.117659, -0.023456, 20.416342], [0.693319, 2.370957, 21.289653], [2.106268, 4.647682, 21.928356], [0.698174, 0.542073, 0.378212], [2.111717, 2.877431, 0.985935], [0.695729, 5.234381, 1.802684], [2.108169, 7.566749, 2.375775], [0.69897, 1.519248, 2.992381], [2.108338, 3.794246, 3.676661], [0.696651, 6.195342, 4.621878], [2.108506, 0.139017, 4.937213], [0.784513, 2.886653, 16.125104], [2.119052, 5.284085, 15.51197], [0.711106, -0.831455, 14.69979], [2.126987, 1.513533, 14.082977], [0.694313, 3.888166, 13.504808], [2.109466, 6.187377, 12.786914], [0.697086, 0.132429, 12.104165], [2.106019, 2.47605, 11.460015], [0.695226, 4.792659, 10.783605], [2.108229, 7.158472, 10.184607], [0.696224, 1.064391, 9.433787], [2.107656, 3.355877, 8.782089], [0.697529, 5.775121, 8.159058], [2.109108, 8.072905, 7.541167], [0.697292, 1.948948, 6.614927], [2.109612, 4.38373, 6.244291], [3.521073, 6.705257, 17.44377], [4.908619, 0.502349, 16.661928], [3.521073, 1.742653, 18.688434], [4.908909, 4.211913, 18.356129], [3.521073, -2.456614, 20.006255], [4.924487, -0.023456, 20.416342], [3.521073, 2.375009, 21.268619], [4.935879, 4.647682, 21.928356], [3.521073, 0.540081, 0.400553], [4.930429, 2.877431, 0.985935], [3.521073, 5.230633, 1.798341], [4.933977, 7.566749, 2.375775], [3.521073, 1.52129, 3.003242], [4.933808, 3.794246, 3.676661], [3.521073, 6.194409, 4.614321], [4.93364, 0.139017, 4.937213], [3.521073, 2.939608, 16.136265], [4.923094, 5.284085, 15.51197], [3.521073, -0.880815, 14.712331], [4.91516, 1.513533, 14.082977], [3.521073, 3.873605, 13.478605], [4.93268, 6.187377, 12.786914], [3.521073, 0.120011, 12.098707], [4.936127, 2.47605, 11.460015], [3.521073, 4.790643, 10.776595], [4.933917, 7.158472, 10.184607], [3.521073, 1.063965, 9.432424], [4.934491, 3.355877, 8.782089], [3.521073, 5.775519, 8.159489], [4.933038, 8.072905, 7.541167], [3.521073, 1.94939, 6.614922], [4.932534, 4.38373, 6.244291], [6.329551, 6.787951, 17.438184], [7.756501, 0.537148, 16.650438], [6.316876, 1.686256, 18.71317], [7.756501, 4.051042, 18.620872], [6.340061, -2.461923, 19.967829], [7.756501, -0.047513, 20.401501], [6.348827, 2.370957, 21.289653], [7.756501, 4.654765, 21.924127], [6.343972, 0.542073, 0.378212], [7.756501, 2.871599, 0.986256], [6.346417, 5.234381, 1.802684], [7.756501, 7.569842, 2.373671], [6.343176, 1.519248, 2.992381], [7.756501, 3.791626, 3.676408], [6.345495, 6.195342, 4.621878], [7.756501, 0.142334, 4.935133], [6.257634, 2.886653, 16.125104], [7.756501, 5.395651, 15.479062], [6.331041, -0.831455, 14.69979], [7.756501, 1.540308, 14.110279], [6.347834, 3.888166, 13.504808], [7.756501, 6.210023, 12.777296], [6.34506, 0.132429, 12.104165], [7.756501, 2.480326, 11.471195], [6.34692, 4.792659, 10.783605], [7.756501, 7.164246, 10.182417], [6.345923, 1.064391, 9.433787], [7.756501, 3.356282, 8.784077], [6.344618, 5.775121, 8.159058], [7.756501, 8.071692, 7.539045], [6.344854, 1.948948, 6.614927], [7.756501, 4.383008, 6.244807], [7.756501, 3.905518, 16.672673]]}, "relaxed_by_dft_angstrom": {"symbols": ["Al", "Al", "Al", "Al", "Al", "Al", "Al", "Al", "Al", "Al", "Al", "Al", "Al", "Al", "Al", "Al", "Al", "Al", "Al", "Al", "Al", "Al", "Al", "Al", "Al", "Al", "Al", "Al", "Al", "Al", "Al", "Al", "Al", "Al", "Al", "Al", "Al", "Al", "Al", "Al", "Al", "Al", "Al", "Al", "Al", "Al", "Al", "Al", "Al", "Al", "Al", "Al", "Al", "Al", "Al", "Al", "Al", "Al", "Al", "Al", "Al", "Al", "Al", "Al", "Al", "Al", "Al", "Al", "Al", "Al", "Al", "Al", "Al", "Al", "Al", "Al", "Al", "Al", "Al", "Al", "Al", "Al", "Al", "Al", "Al", "Al", "Al", "Al", "Al", "Al", "Al", "Al", "Al", "Al", "Al", "Al", "O"], "cell": [[8.470856, 0.0, 0.0], [0.0, 8.470856, 0.0], [0.0, -1.976533, 22.169873]], "positions": [[0.709245, 6.779815, 17.424371], [2.129256, 0.503642, 16.70502], [0.730547, 1.704895, 18.721451], [2.138564, 4.221408, 18.316809], [0.710219, -2.442455, 19.960813], [2.121931, -0.029577, 20.432356], [0.693479, 2.387664, 21.28664], [2.108463, 4.66696, 21.91286], [0.69861, 0.556805, 0.381371], [2.107957, 2.891302, 0.973939], [0.693841, 5.254307, 1.789403], [2.108851, 7.573599, 2.386995], [0.69768, 1.495661, 3.010447], [2.106763, 3.782445, 3.650757], [0.695689, 6.20233, 4.547163], [2.10761, 0.162599, 4.959416], [0.771909, 2.877203, 16.144239], [2.120137, 5.255459, 15.505819], [0.705844, -0.845105, 14.716161], [2.122063, 1.502082, 14.107383], [0.703234, 3.872682, 13.490321], [2.112605, 6.194472, 12.792715], [0.697234, 0.118978, 12.107984], [2.107981, 2.458548, 11.459257], [0.694952, 4.799445, 10.787349], [2.107013, 7.153392, 10.175367], [0.696219, 1.054231, 9.441949], [2.107813, 3.364805, 8.789434], [0.698608, 5.757885, 8.147571], [2.108564, 8.057137, 7.545514], [0.696873, 1.967251, 6.663848], [2.110725, 4.387625, 6.224855], [3.521073, 6.692936, 17.411927], [4.91289, 0.503642, 16.70502], [3.521073, 1.758551, 18.69941], [4.903582, 4.221408, 18.316809], [3.521073, -2.438602, 19.986475], [4.920215, -0.029577, 20.432356], [3.521073, 2.390564, 21.275649], [4.933683, 4.66696, 21.91286], [3.521073, 0.557018, 0.39686], [4.934189, 2.891302, 0.973939], [3.521073, 5.245688, 1.788176], [4.933295, 7.573599, 2.386995], [3.521073, 1.498547, 3.022091], [4.935383, 3.782445, 3.650757], [3.521073, 6.203901, 4.543823], [4.934536, 0.162599, 4.959416], [3.521073, 2.919, 16.136215], [4.922009, 5.255459, 15.505819], [3.521073, -0.875702, 14.725425], [4.920083, 1.502082, 14.107383], [3.521073, 3.86525, 13.46196], [4.929541, 6.194472, 12.792715], [3.521073, 0.108355, 12.107981], [4.934166, 2.458548, 11.459257], [3.521073, 4.799039, 10.775256], [4.935133, 7.153392, 10.175367], [3.521073, 1.053216, 9.442356], [4.934334, 3.364805, 8.789434], [3.521073, 5.75924, 8.144028], [4.933583, 8.057137, 7.545514], [3.521073, 1.972121, 6.664554], [4.931422, 4.387625, 6.224855], [6.332901, 6.779815, 17.424371], [7.756501, 0.540201, 16.704759], [6.311599, 1.704895, 18.721451], [7.756501, 4.069102, 18.606195], [6.331927, -2.442455, 19.960813], [7.756501, -0.058464, 20.408121], [6.348667, 2.387664, 21.28664], [7.756501, 4.672014, 21.898399], [6.343536, 0.556805, 0.381371], [7.756501, 2.886328, 0.971959], [6.348305, 5.254307, 1.789403], [7.756501, 7.578074, 2.381495], [6.344466, 1.495661, 3.010447], [7.756501, 3.780404, 3.651112], [6.346458, 6.20233, 4.547163], [7.756501, 0.161559, 4.953352], [6.270237, 2.877203, 16.144239], [7.756501, 5.34938, 15.481742], [6.336302, -0.845105, 14.716161], [7.756501, 1.523203, 14.130286], [6.338912, 3.872682, 13.490321], [7.756501, 6.205401, 12.788789], [6.344912, 0.118978, 12.107984], [7.756501, 2.46395, 11.47658], [6.347194, 4.799445, 10.787349], [7.756501, 7.155227, 10.169711], [6.345928, 1.054231, 9.441949], [7.756501, 3.365039, 8.800846], [6.343538, 5.757885, 8.147571], [7.756501, 8.059231, 7.542457], [6.345273, 1.967251, 6.663848], [7.756501, 4.385352, 6.228956], [7.756501, 3.900747, 16.689244]]}}, {"cell": "Σ9(221) tilt boundary with one O", "site": "interstitial, with like sites only 2.81 Å apart, 4 neighbours at 1.86–1.87 Å and the next at 3.27", "energy_from_the_grain_eV": 0.023, "k_mesh": [6, 6, 2], "energy_eV": -52443.50396112157, "stress_GPa": [[0.1885, -0.0, -0.0], [-0.0, -0.0807, -0.1123], [-0.0, -0.1123, -0.6528]], "total_site_moment_bohr_magnetons": 0.0, "start_made_by": "relaxation in the learned potential PET-OMat", "start_angstrom": {"symbols": ["Al", "Al", "Al", "Al", "Al", "Al", "Al", "Al", "Al", "Al", "Al", "Al", "Al", "Al", "Al", "Al", "Al", "Al", "Al", "Al", "Al", "Al", "Al", "Al", "Al", "Al", "Al", "Al", "Al", "Al", "Al", "Al", "Al", "Al", "Al", "Al", "Al", "Al", "Al", "Al", "Al", "Al", "Al", "Al", "Al", "Al", "Al", "Al", "Al", "Al", "Al", "Al", "Al", "Al", "Al", "Al", "Al", "Al", "Al", "Al", "Al", "Al", "Al", "Al", "Al", "Al", "Al", "Al", "Al", "Al", "Al", "Al", "Al", "Al", "Al", "Al", "Al", "Al", "Al", "Al", "Al", "Al", "Al", "Al", "Al", "Al", "Al", "Al", "Al", "Al", "Al", "Al", "Al", "Al", "Al", "Al", "O"], "cell": [[8.470856, 0.0, 0.0], [0.0, 8.470856, 0.0], [0.0, -1.976533, 22.169873]], "positions": [[0.71201, 6.24915, 17.351639], [2.124221, 0.197917, 16.890898], [0.71201, 1.955678, 18.618266], [2.123829, 4.387182, 19.009893], [0.71201, -1.666308, 19.925814], [2.124196, 0.614724, 20.559176], [0.71201, 2.996475, 21.176724], [2.123854, 5.317239, 21.757832], [0.71201, 1.196216, 0.418587], [2.125567, 3.518316, 1.019655], [0.71201, 5.89712, 1.633179], [2.11858, 8.182849, 2.251087], [0.71201, 2.137809, 3.170973], [2.118135, 4.563734, 3.592568], [0.71201, 6.303134, 5.354954], [2.149519, 0.237787, 4.814914], [0.71201, 2.603225, 16.048583], [2.124438, 4.895532, 15.428988], [0.71201, -1.185072, 14.789957], [2.12646, 1.139725, 14.147192], [0.71201, 3.508248, 13.414534], [2.124642, 5.860789, 12.793534], [0.71201, -0.263601, 12.158716], [2.138673, 2.093076, 11.491645], [0.71201, 4.4563, 10.785212], [2.131231, 6.787191, 10.129227], [0.71201, 0.710899, 9.587174], [2.122934, 3.02712, 8.826394], [0.71201, 5.374799, 8.099463], [2.216321, 7.63535, 7.398561], [0.71201, 1.696482, 6.60351], [2.143403, 3.934069, 6.180805], [3.535224, 6.251189, 17.352064], [4.947438, 0.198211, 16.893213], [3.535138, 1.957562, 18.619181], [4.947438, 4.387519, 19.008118], [3.53606, -1.666892, 19.927774], [4.947438, 0.614012, 20.556218], [3.537007, 2.999517, 21.178011], [4.947438, 5.321076, 21.764084], [3.534643, 1.19766, 0.426844], [4.947438, 3.518948, 1.01584], [3.5355, 5.901575, 1.64273], [4.947438, 8.1884, 2.256602], [3.53582, 2.128997, 3.189916], [4.947438, 4.540801, 3.578927], [3.548566, 6.306009, 5.28696], [4.947438, 0.254959, 4.835241], [3.536305, 2.603548, 16.049475], [4.947438, 4.89726, 15.430358], [3.537412, -1.183669, 14.780785], [4.947438, 1.140214, 14.145257], [3.53967, 3.508827, 13.413927], [4.947438, 5.856703, 12.79236], [3.539602, -0.263016, 12.126344], [4.947438, 2.072162, 11.463058], [3.53404, 4.44118, 10.776705], [4.947438, 6.773791, 10.122182], [3.550361, 0.660881, 9.449241], [4.947438, 3.005262, 8.828407], [3.552692, 5.351733, 8.106883], [4.947438, 7.697972, 7.436311], [3.548942, 1.619668, 6.771608], [4.947438, 3.916601, 6.169757], [6.359652, 6.251189, 17.352064], [7.770655, 0.197917, 16.890898], [6.359738, 1.957562, 18.619181], [7.771047, 4.387182, 19.009893], [6.358816, -1.666892, 19.927774], [7.77068, 0.614724, 20.559176], [6.357868, 2.999517, 21.178011], [7.771022, 5.317239, 21.757832], [6.360232, 1.19766, 0.426844], [7.769308, 3.518316, 1.019655], [6.359375, 5.901575, 1.64273], [7.776296, 8.182849, 2.251087], [6.359056, 2.128997, 3.189916], [7.77674, 4.563734, 3.592568], [6.34631, 6.306009, 5.28696], [7.745357, 0.237787, 4.814914], [6.35857, 2.603548, 16.049475], [7.770437, 4.895532, 15.428988], [6.357463, -1.183669, 14.780785], [7.768415, 1.139725, 14.147192], [6.355206, 3.508827, 13.413927], [7.770233, 5.860789, 12.793534], [6.355274, -0.263016, 12.126344], [7.756202, 2.093076, 11.491645], [6.360836, 4.44118, 10.776705], [7.763644, 6.787191, 10.129227], [6.344515, 0.660881, 9.449241], [7.771942, 3.02712, 8.826394], [6.342183, 5.351733, 8.106883], [7.678555, 7.63535, 7.398561], [6.345933, 1.619668, 6.771608], [7.751472, 3.934069, 6.180805], [0.71201, 0.23485, 7.767656]]}, "relaxed_by_dft_angstrom": {"symbols": ["Al", "Al", "Al", "Al", "Al", "Al", "Al", "Al", "Al", "Al", "Al", "Al", "Al", "Al", "Al", "Al", "Al", "Al", "Al", "Al", "Al", "Al", "Al", "Al", "Al", "Al", "Al", "Al", "Al", "Al", "Al", "Al", "Al", "Al", "Al", "Al", "Al", "Al", "Al", "Al", "Al", "Al", "Al", "Al", "Al", "Al", "Al", "Al", "Al", "Al", "Al", "Al", "Al", "Al", "Al", "Al", "Al", "Al", "Al", "Al", "Al", "Al", "Al", "Al", "Al", "Al", "Al", "Al", "Al", "Al", "Al", "Al", "Al", "Al", "Al", "Al", "Al", "Al", "Al", "Al", "Al", "Al", "Al", "Al", "Al", "Al", "Al", "Al", "Al", "Al", "Al", "Al", "Al", "Al", "Al", "Al", "O"], "cell": [[8.470856, 0.0, 0.0], [0.0, 8.470856, 0.0], [0.0, -1.976533, 22.169873]], "positions": [[0.71201, 6.247564, 17.350458], [2.124633, 0.19503, 16.888939], [0.71201, 1.950477, 18.617077], [2.124542, 4.380874, 19.007471], [0.71201, -1.665355, 19.924007], [2.12337, 0.614723, 20.562284], [0.71201, 2.997496, 21.176042], [2.123806, 5.319853, 21.761035], [0.71201, 1.191965, 0.425228], [2.124571, 3.514994, 1.016916], [0.71201, 5.893996, 1.63209], [2.116768, 8.175629, 2.259265], [0.71201, 2.133884, 3.173632], [2.123016, 4.550315, 3.586844], [0.71201, 6.30924, 5.309327], [2.160727, 0.256411, 4.822353], [0.71201, 2.610732, 16.053596], [2.126681, 4.895306, 15.425443], [0.71201, -1.187737, 14.783259], [2.124313, 1.138333, 14.157744], [0.71201, 3.498208, 13.412615], [2.124603, 5.854191, 12.794947], [0.71201, -0.263403, 12.14267], [2.131314, 2.081923, 11.480047], [0.71201, 4.466407, 10.785948], [2.138353, 6.794969, 10.129811], [0.71201, 0.707776, 9.553675], [2.121381, 3.03967, 8.830282], [0.71201, 5.383857, 8.089926], [2.217518, 7.635246, 7.402734], [0.71201, 1.727587, 6.640483], [2.147488, 3.958559, 6.181112], [3.535641, 6.249081, 17.353374], [4.947438, 0.197237, 16.881211], [3.534911, 1.946719, 18.616832], [4.947438, 4.378978, 19.004218], [3.537364, -1.665815, 19.927219], [4.947438, 0.614822, 20.560742], [3.535113, 3.000359, 21.173561], [4.947438, 5.32026, 21.7658], [3.533579, 1.195507, 0.43256], [4.947438, 3.518597, 1.012194], [3.533421, 5.894834, 1.635881], [4.947438, 8.178841, 2.256105], [3.539464, 2.124655, 3.181025], [4.947438, 4.546847, 3.580432], [3.548522, 6.306333, 5.302703], [4.947438, 0.254624, 4.837699], [3.536527, 2.611689, 16.054232], [4.947438, 4.897362, 15.429895], [3.53567, -1.182889, 14.782591], [4.947438, 1.144486, 14.148], [3.537614, 3.497936, 13.412101], [4.947438, 5.851147, 12.801116], [3.540111, -0.263233, 12.135671], [4.947438, 2.074488, 11.460737], [3.538378, 4.443088, 10.779596], [4.947438, 6.781915, 10.13428], [3.550664, 0.65989, 9.448678], [4.947438, 3.010315, 8.829042], [3.554993, 5.358027, 8.103476], [4.947438, 7.682158, 7.440291], [3.550694, 1.625862, 6.775808], [4.947438, 3.912349, 6.170792], [6.359235, 6.249081, 17.353374], [7.770243, 0.19503, 16.888939], [6.359965, 1.946719, 18.616832], [7.770334, 4.380874, 19.007471], [6.357511, -1.665815, 19.927219], [7.771505, 0.614723, 20.562284], [6.359763, 3.000359, 21.173561], [7.771069, 5.319853, 21.761035], [6.361297, 1.195507, 0.43256], [7.770304, 3.514994, 1.016916], [6.361455, 5.894834, 1.635881], [7.778107, 8.175629, 2.259265], [6.355412, 2.124655, 3.181025], [7.77186, 4.550315, 3.586844], [6.346353, 6.306333, 5.302703], [7.734148, 0.256411, 4.822353], [6.358349, 2.611689, 16.054232], [7.768195, 4.895306, 15.425443], [6.359205, -1.182889, 14.782591], [7.770563, 1.138333, 14.157744], [6.357262, 3.497936, 13.412101], [7.770273, 5.854191, 12.794947], [6.354764, -0.263233, 12.135671], [7.763562, 2.081923, 11.480047], [6.356498, 4.443088, 10.779596], [7.756522, 6.794969, 10.129811], [6.344212, 0.65989, 9.448678], [7.773495, 3.03967, 8.830282], [6.339883, 5.358027, 8.103476], [7.677358, 7.635246, 7.402734], [6.344182, 1.625862, 6.775808], [7.747388, 3.958559, 6.181112], [0.71201, 0.220771, 7.754851]]}}, {"cell": "Σ9(221) tilt boundary with one O", "site": "in place of one Al, 1.6 Å from site 1, with like sites only 2.82 Å apart, 3 neighbours at 1.81–1.82 Å and the next at 3.35", "energy_from_the_grain_eV": 0.04, "k_mesh": [6, 6, 2], "energy_eV": -51903.08436858254, "stress_GPa": [[0.8898, 0.0247, 0.0186], [0.0247, 0.7757, -0.101], [0.0186, -0.101, 0.249]], "total_site_moment_bohr_magnetons": 0.0, "start_made_by": "relaxation in the learned potential PET-OMat", "start_angstrom": {"symbols": ["Al", "Al", "Al", "Al", "Al", "Al", "Al", "Al", "Al", "Al", "Al", "Al", "Al", "Al", "Al", "Al", "Al", "Al", "Al", "Al", "Al", "Al", "Al", "Al", "Al", "Al", "Al", "Al", "Al", "Al", "Al", "Al", "Al", "Al", "Al", "Al", "Al", "Al", "Al", "Al", "Al", "Al", "Al", "Al", "Al", "Al", "Al", "Al", "Al", "Al", "Al", "Al", "Al", "Al", "Al", "Al", "Al", "Al", "Al", "Al", "Al", "Al", "Al", "Al", "Al", "Al", "Al", "Al", "Al", "Al", "Al", "Al", "Al", "Al", "Al", "Al", "Al", "O", "Al", "Al", "Al", "Al", "Al", "Al", "Al", "Al", "Al", "Al", "Al", "Al", "Al", "Al", "Al", "Al", "Al", "Al"], "cell": [[8.470856, 0.0, 0.0], [0.0, 8.470856, 0.0], [0.0, -1.976533, 22.169873]], "positions": [[0.697592, 6.344688, 17.366739], [2.107068, 0.247741, 16.770017], [0.695568, 1.750581, 18.656701], [2.109628, 4.217223, 18.822585], [0.699905, -1.958291, 19.995151], [2.117286, 0.360088, 20.576535], [0.70443, 2.797938, 21.16289], [2.107614, 5.077731, 21.845003], [0.703182, 0.944424, 0.487753], [2.110693, 3.313495, 1.002091], [0.700817, 5.633052, 1.718262], [2.12788, 7.954473, 2.354256], [0.676291, 2.004423, 3.116001], [2.171277, 4.302731, 3.604712], [0.749441, 6.429106, 4.575999], [2.101137, 0.348837, 4.900163], [0.692991, 2.722663, 16.145189], [2.104801, 4.989572, 15.439767], [0.693524, -1.112381, 14.739333], [2.105817, 1.256812, 14.154992], [0.690828, 3.586997, 13.436712], [2.10495, 5.945281, 12.776598], [0.694332, -0.141587, 12.119925], [2.106117, 2.183317, 11.459177], [0.692862, 4.549274, 10.787619], [2.103945, 6.907597, 10.12307], [0.692054, 0.788164, 9.430465], [2.103391, 3.136108, 8.831359], [0.675038, 5.503604, 8.124004], [2.078007, 7.809264, 7.429093], [0.676859, 1.795418, 6.784545], [2.098672, 4.085919, 6.231739], [3.518731, 6.338781, 17.361807], [4.931569, 0.24789, 16.771383], [3.523655, 1.755308, 18.646627], [4.936556, 4.217456, 18.832143], [3.531024, -1.967126, 19.984552], [4.938125, 0.360898, 20.575667], [3.531892, 2.804206, 21.15229], [4.954581, 5.077586, 21.847896], [3.533448, 0.952086, 0.453805], [4.950106, 3.314949, 1.003899], [3.531358, 5.676384, 1.646725], [4.944069, 7.945379, 2.366844], [3.527774, 1.918576, 3.073972], [4.883228, 4.307809, 3.605883], [3.490311, 6.391408, 5.277518], [4.928844, 0.3448, 4.902357], [3.515256, 2.724967, 16.137785], [4.930297, 4.98968, 15.438729], [3.517617, -1.109598, 14.739763], [4.928388, 1.257113, 14.155125], [3.516895, 3.593084, 13.432919], [4.929552, 5.945944, 12.776181], [3.517208, -0.146743, 12.116203], [4.928881, 2.183485, 11.45782], [3.518343, 4.552458, 10.783245], [4.932284, 6.906693, 10.120372], [3.518362, 0.778183, 9.418362], [4.934941, 3.138384, 8.827768], [3.514575, 5.534848, 8.115082], [4.954538, 7.807268, 7.424991], [3.519835, 1.760142, 6.801972], [4.935748, 4.100138, 6.227545], [6.33841, 6.343554, 17.366858], [7.753942, 0.247464, 16.769266], [6.352648, 1.752645, 18.659076], [7.758115, 4.218192, 18.778975], [6.36114, -1.956653, 19.995062], [7.763026, 0.371915, 20.619032], [6.357685, 2.79822, 21.169702], [7.765164, 5.074361, 21.846159], [6.354696, 0.946359, 0.489833], [7.763863, 3.33363, 1.084797], [6.364203, 5.634628, 1.739874], [7.764514, 7.934201, 2.38129], [6.376261, 2.003852, 3.126313], [7.769441, 5.419097, 4.949898], [6.269187, 6.406613, 4.713777], [7.753151, 0.329061, 4.920638], [6.337245, 2.722787, 16.145765], [7.752865, 4.986545, 15.450621], [6.34101, -1.112109, 14.739074], [7.752138, 1.256375, 14.152965], [6.342705, 3.58762, 13.435937], [7.752508, 5.939907, 12.792202], [6.338605, -0.141088, 12.118358], [7.752301, 2.193009, 11.43512], [6.342322, 4.549881, 10.785515], [7.752155, 6.91634, 10.169686], [6.341353, 0.789676, 9.424164], [7.752998, 3.169455, 8.765886], [6.358127, 5.505262, 8.114714], [7.75067, 7.812055, 7.464302], [6.359701, 1.808236, 6.771412], [7.780677, 3.584163, 5.08262]]}, "relaxed_by_dft_angstrom": {"symbols": ["Al", "Al", "Al", "Al", "Al", "Al", "Al", "Al", "Al", "Al", "Al", "Al", "Al", "Al", "Al", "Al", "Al", "Al", "Al", "Al", "Al", "Al", "Al", "Al", "Al", "Al", "Al", "Al", "Al", "Al", "Al", "Al", "Al", "Al", "Al", "Al", "Al", "Al", "Al", "Al", "Al", "Al", "Al", "Al", "Al", "Al", "Al", "Al", "Al", "Al", "Al", "Al", "Al", "Al", "Al", "Al", "Al", "Al", "Al", "Al", "Al", "Al", "Al", "Al", "Al", "Al", "Al", "Al", "Al", "Al", "Al", "Al", "Al", "Al", "Al", "Al", "Al", "O", "Al", "Al", "Al", "Al", "Al", "Al", "Al", "Al", "Al", "Al", "Al", "Al", "Al", "Al", "Al", "Al", "Al", "Al"], "cell": [[8.470856, 0.0, 0.0], [0.0, 8.470856, 0.0], [0.0, -1.976533, 22.169873]], "positions": [[0.696837, 6.33918, 17.361789], [2.108019, 0.252488, 16.804075], [0.695723, 1.758259, 18.662691], [2.113622, 4.211986, 18.822741], [0.698502, -1.959485, 19.993267], [2.11538, 0.357094, 20.569821], [0.702885, 2.810677, 21.161103], [2.104852, 5.082138, 21.850867], [0.702637, 0.950689, 0.486361], [2.113205, 3.316734, 0.982871], [0.697158, 5.646686, 1.733675], [2.13015, 7.952821, 2.369223], [0.688206, 1.993609, 3.132956], [2.17661, 4.294897, 3.586853], [0.73195, 6.439951, 4.543673], [2.109546, 0.357015, 4.906889], [0.695397, 2.723748, 16.153872], [2.106014, 4.985417, 15.434287], [0.694981, -1.10405, 14.751537], [2.107889, 1.256775, 14.162898], [0.689767, 3.587082, 13.431253], [2.102877, 5.950244, 12.778805], [0.694155, -0.148154, 12.120142], [2.106122, 2.17722, 11.457328], [0.691612, 4.555908, 10.781376], [2.0991, 6.901936, 10.114393], [0.690831, 0.776296, 9.423957], [2.104943, 3.133433, 8.839862], [0.675836, 5.496568, 8.10904], [2.074514, 7.789824, 7.418585], [0.678385, 1.806654, 6.787094], [2.103065, 4.0847, 6.232097], [3.519954, 6.329606, 17.353455], [4.932272, 0.252928, 16.803627], [3.524324, 1.759701, 18.652619], [4.93741, 4.21237, 18.832318], [3.529828, -1.971112, 19.976667], [4.94043, 0.358522, 20.570547], [3.529524, 2.818747, 21.144042], [4.955468, 5.082254, 21.853994], [3.532067, 0.944117, 0.44866], [4.945064, 3.317395, 0.986213], [3.530856, 5.679226, 1.637118], [4.946315, 7.938046, 2.385737], [3.529673, 1.90526, 3.069343], [4.884936, 4.308319, 3.589773], [3.488119, 6.393561, 5.245836], [4.915987, 0.361044, 4.906897], [3.517808, 2.728632, 16.151034], [4.930862, 4.985516, 15.433478], [3.51847, -1.104395, 14.751826], [4.928297, 1.257243, 14.162308], [3.518075, 3.591575, 13.432335], [4.932758, 5.951193, 12.778629], [3.517844, -0.153049, 12.118101], [4.929479, 2.177615, 11.455526], [3.518012, 4.556533, 10.786995], [4.936776, 6.900455, 10.1087], [3.518169, 0.761346, 9.41907], [4.930986, 3.135367, 8.836543], [3.512916, 5.520977, 8.11838], [4.955211, 7.783998, 7.407356], [3.517456, 1.756996, 6.822763], [4.928747, 4.096392, 6.22987], [6.340686, 6.338222, 17.362076], [7.75481, 0.252912, 16.805825], [6.352473, 1.759706, 18.664238], [7.760482, 4.215031, 18.782198], [6.360093, -1.958297, 19.993319], [7.76306, 0.374121, 20.612955], [6.355312, 2.81043, 21.167877], [7.76471, 5.081358, 21.857583], [6.352505, 0.951788, 0.488872], [7.763087, 3.342467, 1.065441], [6.369282, 5.648137, 1.750991], [7.76502, 7.956228, 2.4034], [6.365408, 1.996408, 3.139867], [7.7717, 5.38372, 4.942115], [6.283662, 6.421076, 4.748139], [7.751863, 0.36659, 4.921459], [6.339418, 2.724216, 16.1543], [7.753507, 4.982772, 15.443994], [6.341666, -1.103674, 14.751245], [7.753012, 1.254779, 14.159257], [6.345781, 3.587835, 13.430003], [7.753193, 5.947464, 12.790964], [6.339569, -0.148008, 12.118004], [7.752542, 2.18696, 11.433671], [6.342981, 4.556466, 10.779303], [7.751659, 6.912221, 10.147261], [6.342068, 0.775067, 9.416985], [7.752892, 3.170907, 8.773361], [6.358706, 5.496383, 8.096376], [7.751198, 7.809267, 7.429094], [6.356166, 1.816321, 6.780299], [7.771441, 3.578362, 5.058955]]}}, {"cell": "Σ9(221) tilt boundary with one O", "site": "interstitial, with like sites only 2.81 Å apart, 4 neighbours at 1.86–1.88 Å and the next at 3.30", "energy_from_the_grain_eV": 0.049, "k_mesh": [6, 6, 2], "energy_eV": -52443.47797695508, "stress_GPa": [[0.2112, -0.0, -0.0], [-0.0, -0.0463, -0.0725], [-0.0, -0.0725, -0.6639]], "total_site_moment_bohr_magnetons": 0.0, "start_made_by": "relaxation in the learned potential PET-OMat", "start_angstrom": {"symbols": ["Al", "Al", "Al", "Al", "Al", "Al", "Al", "Al", "Al", "Al", "Al", "Al", "Al", "Al", "Al", "Al", "Al", "Al", "Al", "Al", "Al", "Al", "Al", "Al", "Al", "Al", "Al", "Al", "Al", "Al", "Al", "Al", "Al", "Al", "Al", "Al", "Al", "Al", "Al", "Al", "Al", "Al", "Al", "Al", "Al", "Al", "Al", "Al", "Al", "Al", "Al", "Al", "Al", "Al", "Al", "Al", "Al", "Al", "Al", "Al", "Al", "Al", "Al", "Al", "Al", "Al", "Al", "Al", "Al", "Al", "Al", "Al", "Al", "Al", "Al", "Al", "Al", "Al", "Al", "Al", "Al", "Al", "Al", "Al", "Al", "Al", "Al", "Al", "Al", "Al", "Al", "Al", "Al", "Al", "Al", "Al", "O"], "cell": [[8.470856, 0.0, 0.0], [0.0, 8.470856, 0.0], [0.0, -1.976533, 22.169873]], "positions": [[0.71027, 6.217526, 17.34618], [2.123819, 0.164509, 16.883196], [0.711348, 1.904725, 18.62002], [2.123819, 4.339688, 18.998957], [0.711871, -1.720139, 19.928615], [2.123819, 0.562934, 20.559165], [0.711597, 2.955855, 21.172493], [2.123819, 5.275836, 21.768509], [0.712433, 1.145499, 0.429207], [2.123819, 3.475716, 1.010128], [0.711987, 5.8617, 1.634188], [2.123819, 8.137669, 2.279936], [0.714149, 2.100059, 3.162344], [2.123819, 4.524478, 3.577335], [0.714411, 6.330257, 5.275695], [2.123819, 0.28485, 4.850111], [0.712999, 2.581775, 16.055519], [2.123819, 4.868199, 15.424936], [0.710806, -1.214179, 14.7748], [2.123819, 1.118659, 14.156092], [0.716965, 3.47362, 13.408814], [2.123819, 5.83733, 12.796055], [0.733258, -0.264258, 12.144174], [2.123819, 2.074186, 11.453236], [0.726709, 4.443906, 10.773292], [2.123819, 6.800197, 10.102881], [0.729493, 0.704923, 9.424418], [2.123819, 3.04799, 8.809147], [0.723546, 5.411273, 8.055195], [2.123819, 7.733751, 7.41957], [0.71513, 1.640603, 6.789305], [2.123819, 3.941948, 6.162756], [3.537368, 6.217526, 17.34618], [4.947984, 0.16306, 16.873082], [3.53629, 1.904725, 18.62002], [4.94754, 4.339995, 18.997595], [3.535767, -1.720139, 19.928615], [4.947349, 0.56314, 20.559775], [3.53604, 2.955855, 21.172493], [4.948118, 5.276056, 21.769338], [3.535205, 1.145499, 0.429207], [4.948026, 3.475986, 1.010414], [3.53565, 5.8617, 1.634188], [4.947853, 8.139118, 2.279322], [3.533488, 2.100059, 3.162344], [4.940585, 4.518005, 3.573438], [3.533227, 6.330257, 5.275695], [4.941456, 0.284967, 4.849387], [3.534638, 2.581775, 16.055519], [4.9485, 4.865105, 15.415156], [3.536832, -1.214179, 14.7748], [4.945757, 1.110012, 14.144364], [3.530673, 3.47362, 13.408814], [4.939855, 5.828601, 12.785893], [3.51438, -0.264258, 12.144174], [4.930768, 2.03755, 11.469079], [3.520928, 4.443906, 10.773292], [4.845751, 6.869607, 10.13292], [3.518145, 0.704923, 9.424418], [4.94297, 3.008904, 8.810881], [3.524092, 5.411273, 8.055195], [4.930121, 7.737725, 7.409131], [3.532508, 1.640603, 6.789305], [4.942422, 3.918958, 6.151129], [6.359247, 6.21577, 17.343918], [7.77051, 0.16306, 16.873082], [6.359247, 1.904229, 18.621356], [7.770953, 4.339995, 18.997595], [6.359247, -1.720238, 19.928392], [7.771144, 0.56314, 20.559775], [6.359247, 2.956359, 21.173989], [7.770375, 5.276056, 21.769338], [6.359247, 1.146831, 0.431108], [7.770467, 3.475986, 1.010414], [6.359247, 5.860973, 1.641835], [7.77064, 8.139118, 2.279322], [6.359247, 2.101346, 3.170997], [7.777909, 4.518005, 3.573438], [6.359247, 6.344593, 5.193798], [7.777038, 0.284967, 4.849387], [6.359247, 2.572069, 16.058946], [7.769993, 4.865105, 15.415156], [6.359247, -1.217699, 14.768901], [7.772737, 1.110012, 14.144364], [6.359247, 3.453101, 13.432602], [7.778638, 5.828601, 12.785893], [6.359247, -0.276622, 12.12668], [7.787725, 2.03755, 11.469079], [6.359247, 4.315451, 10.841402], [7.872742, 6.869607, 10.13292], [6.359247, 0.679152, 9.435635], [7.775523, 3.008904, 8.810881], [6.359247, 5.425278, 7.903482], [7.788372, 7.737725, 7.409131], [6.359247, 1.624908, 6.783787], [7.776071, 3.918958, 6.151129], [6.359247, 5.832783, 9.726778]]}, "relaxed_by_dft_angstrom": {"symbols": ["Al", "Al", "Al", "Al", "Al", "Al", "Al", "Al", "Al", "Al", "Al", "Al", "Al", "Al", "Al", "Al", "Al", "Al", "Al", "Al", "Al", "Al", "Al", "Al", "Al", "Al", "Al", "Al", "Al", "Al", "Al", "Al", "Al", "Al", "Al", "Al", "Al", "Al", "Al", "Al", "Al", "Al", "Al", "Al", "Al", "Al", "Al", "Al", "Al", "Al", "Al", "Al", "Al", "Al", "Al", "Al", "Al", "Al", "Al", "Al", "Al", "Al", "Al", "Al", "Al", "Al", "Al", "Al", "Al", "Al", "Al", "Al", "Al", "Al", "Al", "Al", "Al", "Al", "Al", "Al", "Al", "Al", "Al", "Al", "Al", "Al", "Al", "Al", "Al", "Al", "Al", "Al", "Al", "Al", "Al", "Al", "O"], "cell": [[8.470856, 0.0, 0.0], [0.0, 8.470856, 0.0], [0.0, -1.976533, 22.169873]], "positions": [[0.709083, 6.214447, 17.351254], [2.123819, 0.165568, 16.886579], [0.709248, 1.904797, 18.619211], [2.123819, 4.33553, 18.9961], [0.714794, -1.716939, 19.930665], [2.123819, 0.565799, 20.565028], [0.711599, 2.95601, 21.172291], [2.123819, 5.275371, 21.765706], [0.709097, 1.146674, 0.429647], [2.123819, 3.477686, 1.011758], [0.71462, 5.862693, 1.631065], [2.123819, 8.139837, 2.276586], [0.712305, 2.105107, 3.154119], [2.123819, 4.529175, 3.580501], [0.714541, 6.335222, 5.274547], [2.123819, 0.293525, 4.84376], [0.707476, 2.58377, 16.056851], [2.123819, 4.865185, 15.431562], [0.713651, -1.208068, 14.781615], [2.123819, 1.122576, 14.152288], [0.717545, 3.467933, 13.410103], [2.123819, 5.837042, 12.801678], [0.726767, -0.263065, 12.13303], [2.123819, 2.070603, 11.453353], [0.728829, 4.444414, 10.77561], [2.123819, 6.802161, 10.100829], [0.723848, 0.694117, 9.427591], [2.123819, 3.046243, 8.809615], [0.722389, 5.406392, 8.047174], [2.123819, 7.723667, 7.409279], [0.72184, 1.635907, 6.79143], [2.123819, 3.933686, 6.16321], [3.538555, 6.214447, 17.351254], [4.948403, 0.163803, 16.888104], [3.53839, 1.904797, 18.619211], [4.947285, 4.341623, 19.002884], [3.532844, -1.716939, 19.930665], [4.949787, 0.562591, 20.561949], [3.536039, 2.95601, 21.172291], [4.946842, 5.277757, 21.768823], [3.538541, 1.146674, 0.429647], [4.948686, 3.476027, 1.011817], [3.533018, 5.862693, 1.631065], [4.947838, 8.136185, 2.284872], [3.535332, 2.105107, 3.154119], [4.945775, 4.529928, 3.569007], [3.533097, 6.335222, 5.274547], [4.944881, 0.298804, 4.850755], [3.540162, 2.58377, 16.056851], [4.950134, 4.868075, 15.416628], [3.533987, -1.208068, 14.781615], [4.943952, 1.108633, 14.152214], [3.530093, 3.467933, 13.410103], [4.932986, 5.833022, 12.792834], [3.52087, -0.263065, 12.13303], [4.936657, 2.044945, 11.462967], [3.518809, 4.444414, 10.77561], [4.850642, 6.867125, 10.124261], [3.52379, 0.694117, 9.427591], [4.942872, 3.013221, 8.805065], [3.525249, 5.406392, 8.047174], [4.929609, 7.715046, 7.398016], [3.525798, 1.635907, 6.79143], [4.938301, 3.903918, 6.136029], [6.359247, 6.211742, 17.343343], [7.770091, 0.163803, 16.888104], [6.359247, 1.905159, 18.622943], [7.771209, 4.341623, 19.002884], [6.359247, -1.71909, 19.926815], [7.768707, 0.562591, 20.561949], [6.359247, 2.95593, 21.171551], [7.771651, 5.277757, 21.768823], [6.359247, 1.143268, 0.42966], [7.769807, 3.476027, 1.011817], [6.359247, 5.864904, 1.627076], [7.770655, 8.136185, 2.284872], [6.359247, 2.102015, 3.160038], [7.772718, 4.529928, 3.569007], [6.359247, 6.345741, 5.226093], [7.773612, 0.298804, 4.850755], [6.359247, 2.580468, 16.062876], [7.76836, 4.868075, 15.416628], [6.359247, -1.212981, 14.771297], [7.774542, 1.108633, 14.152214], [6.359247, 3.463482, 13.42447], [7.785508, 5.833022, 12.792834], [6.359247, -0.266818, 12.122181], [7.781836, 2.044945, 11.462967], [6.359247, 4.330834, 10.83736], [7.867852, 6.867125, 10.124261], [6.359247, 0.676784, 9.428375], [7.775622, 3.013221, 8.805065], [6.359247, 5.381267, 7.926832], [7.788885, 7.715046, 7.398016], [6.359247, 1.622653, 6.786607], [7.780193, 3.903918, 6.136029], [6.359247, 5.83685, 9.745738]]}}, {"cell": "clean Σ5(100) twist boundary", "dft_version": "0.2.0", "k_mesh": [6, 6, 3], "energy_eV": -54036.166328164334, "stress_GPa": [[-0.0822, -0.0, -0.0], [-0.0, -0.0822, -0.0], [-0.0, -0.0, 0.0607]], "total_site_moment_bohr_magnetons": 0.0, "start_made_by": "relaxation in the learned potential PET-OMat", "start_angstrom": {"symbols": ["Al", "Al", "Al", "Al", "Al", "Al", "Al", "Al", "Al", "Al", "Al", "Al", "Al", "Al", "Al", "Al", "Al", "Al", "Al", "Al", "Al", "Al", "Al", "Al", "Al", "Al", "Al", "Al", "Al", "Al", "Al", "Al", "Al", "Al", "Al", "Al", "Al", "Al", "Al", "Al", "Al", "Al", "Al", "Al", "Al", "Al", "Al", "Al", "Al", "Al", "Al", "Al", "Al", "Al", "Al", "Al", "Al", "Al", "Al", "Al", "Al", "Al", "Al", "Al", "Al", "Al", "Al", "Al", "Al", "Al", "Al", "Al", "Al", "Al", "Al", "Al", "Al", "Al", "Al", "Al", "Al", "Al", "Al", "Al", "Al", "Al", "Al", "Al", "Al", "Al", "Al", "Al", "Al", "Al", "Al", "Al", "Al", "Al", "Al", "Al"], "cell": [[8.470856, -2.823619, 0.0], [2.823619, 8.470856, 0.0], [0.0, 0.0, 20.58118]], "positions": [[8.517348, 2.844556, 16.66995], [2.781932, 2.82742, 16.66995], [2.834589, 5.615518, 16.66995], [8.473259, -2.81125, 16.311256], [8.464691, 0.056458, 16.66995], [9.920621, 4.264508, 18.564726], [4.254542, 4.212245, 18.564726], [7.044739, 1.459731, 18.564726], [1.37866, 1.407468, 18.564726], [9.885069, 1.424179, 18.669781], [8.473259, -2.81125, 0.010575], [8.441166, 0.01329, 0.010575], [8.47418, 2.868081, 0.010575], [2.8251, 2.803895, 0.010575], [2.858114, 5.658686, 0.010575], [1.37866, 1.407468, 2.037605], [9.885069, 1.424179, 1.93255], [9.920621, 4.264508, 2.037605], [4.254542, 4.212245, 2.037605], [7.044739, 1.459731, 2.037605], [2.781932, 2.82742, 3.932381], [2.834589, 5.615518, 3.932381], [5.64964, 2.835988, 4.291075], [8.464691, 0.056458, 3.932381], [8.517348, 2.844556, 3.932381], [3.141691, 6.536823, 14.222971], [8.15759, -0.864847, 14.222971], [7.596043, 3.151658, 14.222971], [9.885069, 1.424179, 14.581665], [3.703238, 2.520319, 14.222971], [7.943236, 1.160232, 12.328196], [1.678159, 2.305965, 12.328196], [9.621122, 3.366012, 12.328196], [3.356045, 4.511744, 12.328196], [5.64964, 2.835988, 12.22314], [9.885069, 1.424179, 10.301166], [3.654588, 2.527399, 10.301166], [3.13461, 6.488174, 10.301166], [8.16467, -0.816198, 10.301166], [7.644692, 3.144577, 10.301166], [3.356045, 4.511744, 8.274135], [8.473259, -2.81125, 8.379191], [7.943236, 1.160232, 8.274135], [1.678159, 2.305965, 8.274135], [9.621122, 3.366012, 8.274135], [8.15759, -0.864847, 6.37936], [7.596043, 3.151658, 6.37936], [9.885069, 1.424179, 6.020666], [3.703238, 2.520319, 6.37936], [3.141691, 6.536823, 6.37936], [2.870111, 0.020937, 16.66995], [8.42917, 5.651039, 16.66995], [5.658208, -0.03172, 16.66995], [5.64964, 2.835988, 16.311256], [5.641073, 5.703696, 16.66995], [4.273384, 1.44089, 18.564726], [7.078161, -1.434993, 18.564726], [4.22112, 7.106969, 18.564726], [7.025897, 4.231086, 18.564726], [4.237831, -1.39944, 18.669781], [5.64964, 2.835988, 0.010575], [5.617548, 5.660528, 0.010575], [2.826943, 0.044462, 0.010575], [8.472338, 5.627514, 0.010575], [5.681733, 0.011448, 0.010575], [7.025897, 4.231086, 2.037605], [4.237831, -1.39944, 1.93255], [4.273384, 1.44089, 2.037605], [7.078161, -1.434993, 2.037605], [4.22112, 7.106969, 2.037605], [8.42917, 5.651039, 3.932381], [5.658208, -0.03172, 3.932381], [0.002403, 0.012369, 4.291075], [5.641073, 5.703696, 3.932381], [2.870111, 0.020937, 3.932381], [5.96531, 0.889586, 14.222971], [5.333971, 4.782391, 14.222971], [1.948805, 0.328039, 14.222971], [4.237831, -1.39944, 14.581665], [9.350475, 5.343937, 14.222971], [5.119617, 6.80747, 12.328196], [7.325396, 5.129583, 12.328196], [3.973885, 0.542393, 12.328196], [6.179664, -1.135494, 12.328196], [0.002403, 0.012369, 12.22314], [4.237831, -1.39944, 10.301166], [9.301826, 5.351018, 10.301166], [5.958229, 0.840936, 10.301166], [5.341052, 4.83104, 10.301166], [1.997455, 0.320958, 10.301166], [6.179664, -1.135494, 8.274135], [5.64964, 2.835988, 8.379191], [5.119617, 6.80747, 8.274135], [7.325396, 5.129583, 8.274135], [3.973885, 0.542393, 8.274135], [5.333971, 4.782391, 6.37936], [1.948805, 0.328039, 6.37936], [4.237831, -1.39944, 6.020666], [9.350475, 5.343937, 6.37936], [5.96531, 0.889586, 6.37936]]}, "relaxed_by_dft_angstrom": {"symbols": ["Al", "Al", "Al", "Al", "Al", "Al", "Al", "Al", "Al", "Al", "Al", "Al", "Al", "Al", "Al", "Al", "Al", "Al", "Al", "Al", "Al", "Al", "Al", "Al", "Al", "Al", "Al", "Al", "Al", "Al", "Al", "Al", "Al", "Al", "Al", "Al", "Al", "Al", "Al", "Al", "Al", "Al", "Al", "Al", "Al", "Al", "Al", "Al", "Al", "Al", "Al", "Al", "Al", "Al", "Al", "Al", "Al", "Al", "Al", "Al", "Al", "Al", "Al", "Al", "Al", "Al", "Al", "Al", "Al", "Al", "Al", "Al", "Al", "Al", "Al", "Al", "Al", "Al", "Al", "Al", "Al", "Al", "Al", "Al", "Al", "Al", "Al", "Al", "Al", "Al", "Al", "Al", "Al", "Al", "Al", "Al", "Al", "Al", "Al", "Al"], "cell": [[8.470856, -2.823619, 0.0], [2.823619, 8.470856, 0.0], [0.0, 0.0, 20.58118]], "positions": [[8.516892, 2.835387, 16.662314], [2.782389, 2.836589, 16.662314], [2.825421, 5.615974, 16.662314], [8.473259, -2.811249, 16.359196], [8.47386, 0.056002, 16.662314], [9.909725, 4.260943, 18.573908], [4.250977, 4.223141, 18.573908], [7.048304, 1.448835, 18.573908], [1.389556, 1.411033, 18.573908], [9.885068, 1.424179, 18.658242], [8.473259, -2.811249, 0.010576], [8.453695, 0.012795, 0.010576], [8.473685, 2.855552, 0.010576], [2.825596, 2.816424, 0.010576], [2.845586, 5.659181, 0.010576], [1.389556, 1.411033, 2.028423], [9.885068, 1.424179, 1.944089], [9.909725, 4.260943, 2.028423], [4.250977, 4.223141, 2.028423], [7.048304, 1.448835, 2.028423], [2.782389, 2.836589, 3.940017], [2.825421, 5.615974, 3.940017], [5.64964, 2.835988, 4.243135], [8.47386, 0.056002, 3.940017], [8.516892, 2.835387, 3.940017], [3.134082, 6.541959, 14.230607], [8.165199, -0.869983, 14.230607], [7.590907, 3.144048, 14.230607], [9.885068, 1.424179, 14.533725], [3.708374, 2.527928, 14.230607], [7.933846, 1.153654, 12.319013], [1.684737, 2.296575, 12.319013], [9.614544, 3.375401, 12.319013], [3.365435, 4.518322, 12.319013], [5.64964, 2.835988, 12.234679], [9.885068, 1.424179, 10.301166], [3.66171, 2.53772, 10.301166], [3.12429, 6.495295, 10.301166], [8.174991, -0.823319, 10.301166], [7.637571, 3.134256, 10.301166], [3.365435, 4.518322, 8.283318], [8.473259, -2.811249, 8.367652], [7.933846, 1.153654, 8.283318], [1.684737, 2.296575, 8.283318], [9.614544, 3.375401, 8.283318], [8.165199, -0.869983, 6.371724], [7.590907, 3.144048, 6.371724], [9.885068, 1.424179, 6.068606], [3.708374, 2.527928, 6.371724], [3.134082, 6.541959, 6.371724], [2.869654, 0.011768, 16.662314], [8.429627, 5.660208, 16.662314], [5.649039, -0.031263, 16.662314], [5.64964, 2.835988, 16.359196], [5.650242, 5.703239, 16.662314], [4.262487, 1.437325, 18.573908], [7.074596, -1.424096, 18.573908], [4.224685, 7.096072, 18.573908], [7.036793, 4.234651, 18.573908], [4.237831, -1.39944, 18.658242], [5.64964, 2.835988, 0.010576], [5.630077, 5.660033, 0.010576], [2.826447, 0.031933, 0.010576], [8.472833, 5.640043, 0.010576], [5.669204, 0.011943, 0.010576], [7.036793, 4.234651, 2.028423], [4.237831, -1.39944, 1.944089], [4.262487, 1.437325, 2.028423], [7.074596, -1.424096, 2.028423], [4.224685, 7.096072, 2.028423], [8.429627, 5.660208, 3.940017], [5.649039, -0.031263, 3.940017], [0.002403, 0.01237, 4.243135], [5.650242, 5.703239, 3.940017], [2.869654, 0.011768, 3.940017], [5.957701, 0.894722, 14.230607], [5.34158, 4.777254, 14.230607], [1.943669, 0.32043, 14.230607], [4.237831, -1.39944, 14.533725], [9.355611, 5.351546, 14.230607], [5.110227, 6.800892, 12.319013], [7.331974, 5.120194, 12.319013], [3.967307, 0.551783, 12.319013], [6.189053, -1.128916, 12.319013], [0.002403, 0.01237, 12.234679], [4.237831, -1.39944, 10.301166], [9.308947, 5.361338, 10.301166], [5.947909, 0.848057, 10.301166], [5.351372, 4.823919, 10.301166], [1.990334, 0.310638, 10.301166], [6.189053, -1.128916, 8.283318], [5.64964, 2.835988, 8.367652], [5.110227, 6.800892, 8.283318], [7.331974, 5.120194, 8.283318], [3.967307, 0.551783, 8.283318], [5.34158, 4.777254, 6.371724], [1.943669, 0.32043, 6.371724], [4.237831, -1.39944, 6.068606], [9.355611, 5.351546, 6.371724], [5.957701, 0.894722, 6.371724]]}}, {"cell": "Σ5(100) twist boundary with one O", "site": "interstitial, with like sites only 2.74 Å apart, 4 neighbours at 1.88–1.89 Å and the next at 3.28", "energy_from_the_grain_eV": -0.191, "k_mesh": [6, 6, 3], "energy_eV": -54605.93834288113, "stress_GPa": [[-0.5393, 0.0225, 0.0007], [0.0225, -0.5875, 0.0341], [0.0007, 0.0341, -0.3088]], "total_site_moment_bohr_magnetons": 0.0, "start_made_by": "relaxation in the learned potential PET-OMat", "start_angstrom": {"symbols": ["Al", "Al", "Al", "Al", "Al", "Al", "Al", "Al", "Al", "Al", "Al", "Al", "Al", "Al", "Al", "Al", "Al", "Al", "Al", "Al", "Al", "Al", "Al", "Al", "Al", "Al", "Al", "Al", "Al", "Al", "Al", "Al", "Al", "Al", "Al", "Al", "Al", "Al", "Al", "Al", "Al", "Al", "Al", "Al", "Al", "Al", "Al", "Al", "Al", "Al", "Al", "Al", "Al", "Al", "Al", "Al", "Al", "Al", "Al", "Al", "Al", "Al", "Al", "Al", "Al", "Al", "Al", "Al", "Al", "Al", "Al", "Al", "Al", "Al", "Al", "Al", "Al", "Al", "Al", "Al", "Al", "Al", "Al", "Al", "Al", "Al", "Al", "Al", "Al", "Al", "Al", "Al", "Al", "Al", "Al", "Al", "Al", "Al", "Al", "Al", "O"], "cell": [[8.470856, -2.823619, 0.0], [2.823619, 8.470856, 0.0], [0.0, 0.0, 20.58118]], "positions": [[8.511926, 2.833388, 16.664015], [2.78203, 2.839552, 16.667341], [2.81569, 5.616846, 16.662565], [8.467989, -2.809433, 16.355174], [8.474215, 0.058235, 16.660954], [9.896267, 4.256016, 18.576086], [4.244029, 4.224988, 18.575205], [7.047553, 1.448754, 18.571655], [1.390796, 1.406368, 18.559654], [9.877994, 1.427301, 18.659164], [8.470866, -2.822993, 0.000887], [8.469512, -0.014715, -0.023084], [8.464997, 2.844672, 0.024502], [2.81487, 2.817079, -0.00129], [2.830165, 5.656057, 0.008008], [1.409426, 1.399183, 2.013029], [9.884754, 1.405612, 1.967084], [9.910527, 4.253792, 2.04038], [4.230657, 4.23949, 2.008994], [7.052087, 1.330489, 1.963873], [2.804703, 2.812518, 3.949511], [2.872823, 5.602782, 3.95486], [5.54525, 2.841616, 4.297445], [8.507876, 0.005776, 3.94568], [8.668426, 2.872911, 4.067301], [3.13467, 6.547582, 14.236146], [8.162821, -0.860593, 14.232201], [7.590994, 3.157802, 14.238049], [9.882754, 1.429405, 14.534325], [3.707947, 2.535272, 14.238472], [7.933951, 1.166766, 12.32661], [1.684678, 2.307264, 12.328115], [9.615711, 3.38597, 12.325229], [3.366063, 4.527128, 12.327877], [5.650326, 2.846219, 12.242542], [9.887626, 1.433745, 10.314278], [3.660951, 2.547919, 10.315561], [3.130131, 6.507719, 10.319424], [8.175654, -0.816125, 10.317749], [7.639662, 3.145864, 10.311762], [3.374072, 4.536872, 8.304259], [8.480146, -2.799254, 8.382324], [7.933616, 1.15467, 8.305832], [1.684131, 2.302075, 8.310048], [9.627842, 3.385343, 8.310788], [8.162046, -0.861173, 6.392084], [7.609007, 3.153041, 6.446716], [9.894684, 1.392059, 6.102761], [3.694379, 2.542606, 6.419781], [3.1339, 6.547454, 6.385411], [2.87052, 0.011844, 16.652929], [8.423913, 5.652578, 16.653847], [5.64856, -0.03261, 16.65737], [5.647181, 2.838613, 16.366507], [5.643401, 5.701252, 16.66013], [4.262919, 1.43679, 18.566682], [7.074513, -1.429606, 18.555718], [4.210558, 7.096479, 18.55818], [7.032774, 4.232284, 18.574182], [4.231399, -1.405878, 18.635258], [5.64274, 2.834742, 0.011517], [5.611129, 5.678787, -0.021814], [2.822156, 0.028458, -0.02032], [8.480549, 5.647987, -0.018176], [5.66162, -0.00677, -0.030976], [7.038472, 4.323628, 1.97251], [4.229702, -1.380817, 1.916738], [4.235052, 1.412748, 2.002743], [7.086652, -1.446362, 2.004635], [4.21335, 7.093391, 2.016546], [8.466343, 5.700161, 3.95478], [5.626697, -0.064183, 3.938237], [0.016799, 0.006901, 4.246457], [5.65507, 5.737437, 3.946904], [2.852323, -0.008701, 3.944269], [5.95764, 0.905157, 14.234944], [5.341548, 4.782552, 14.231784], [1.940299, 0.329518, 14.231925], [4.235874, -1.395444, 14.527825], [9.358073, 5.363781, 14.227737], [5.111208, 6.810598, 12.328022], [7.334242, 5.130775, 12.322992], [3.967011, 0.563068, 12.327194], [6.188817, -1.116018, 12.324609], [0.003959, 0.022108, 12.240846], [4.237628, -1.384162, 10.315023], [9.309148, 5.375878, 10.307703], [5.948991, 0.858877, 10.313164], [5.35414, 4.835916, 10.314319], [1.995502, 0.319284, 10.311989], [6.189647, -1.109715, 8.295979], [5.647738, 2.84487, 8.389545], [5.109381, 6.812728, 8.295231], [7.330604, 5.140807, 8.301849], [3.975695, 0.558409, 8.292085], [5.353844, 4.78268, 6.373313], [1.943226, 0.332489, 6.38214], [4.235422, -1.390654, 6.088603], [9.364919, 5.368251, 6.397411], [5.967314, 0.920723, 6.353582], [7.022534, 2.823038, 3.157111]]}, "relaxed_by_dft_angstrom": {"symbols": ["Al", "Al", "Al", "Al", "Al", "Al", "Al", "Al", "Al", "Al", "Al", "Al", "Al", "Al", "Al", "Al", "Al", "Al", "Al", "Al", "Al", "Al", "Al", "Al", "Al", "Al", "Al", "Al", "Al", "Al", "Al", "Al", "Al", "Al", "Al", "Al", "Al", "Al", "Al", "Al", "Al", "Al", "Al", "Al", "Al", "Al", "Al", "Al", "Al", "Al", "Al", "Al", "Al", "Al", "Al", "Al", "Al", "Al", "Al", "Al", "Al", "Al", "Al", "Al", "Al", "Al", "Al", "Al", "Al", "Al", "Al", "Al", "Al", "Al", "Al", "Al", "Al", "Al", "Al", "Al", "Al", "Al", "Al", "Al", "Al", "Al", "Al", "Al", "Al", "Al", "Al", "Al", "Al", "Al", "Al", "Al", "Al", "Al", "Al", "Al", "O"], "cell": [[8.470856, -2.823619, 0.0], [2.823619, 8.470856, 0.0], [0.0, 0.0, 20.58118]], "positions": [[8.521481, 2.832214, 16.660379], [2.780224, 2.835431, 16.660989], [2.826437, 5.61195, 16.6539], [8.468158, -2.815036, 16.357231], [8.472109, 0.054197, 16.659366], [9.906166, 4.257309, 18.569928], [4.246367, 4.222134, 18.573841], [7.048189, 1.446261, 18.564073], [1.389881, 1.405194, 18.562082], [9.88591, 1.422506, 18.656207], [8.467573, -2.818886, -0.005532], [8.463025, -0.004208, -0.012708], [8.464113, 2.85239, 0.010621], [2.820158, 2.815339, 0.006079], [2.837197, 5.657972, 0.009553], [1.402466, 1.401189, 2.024628], [9.890159, 1.414307, 1.967938], [9.915308, 4.271988, 2.04213], [4.231652, 4.237131, 2.022006], [7.057682, 1.358412, 1.984725], [2.791483, 2.821822, 3.954296], [2.880728, 5.612543, 3.958574], [5.542406, 2.830664, 4.336886], [8.515876, 0.029677, 3.948567], [8.663638, 2.877719, 4.062188], [3.133807, 6.551233, 14.229584], [8.163387, -0.865552, 14.231501], [7.588596, 3.15449, 14.236847], [9.885903, 1.429526, 14.532581], [3.711357, 2.536713, 14.231782], [7.935491, 1.162966, 12.328734], [1.686515, 2.307632, 12.327848], [9.614823, 3.383657, 12.32568], [3.365156, 4.528147, 12.322101], [5.652067, 2.844394, 12.241837], [9.886767, 1.433652, 10.308125], [3.659902, 2.543449, 10.312815], [3.127727, 6.506737, 10.310037], [8.17319, -0.816033, 10.314376], [7.639372, 3.14516, 10.317895], [3.369623, 4.530095, 8.296342], [8.472402, -2.802064, 8.377046], [7.933634, 1.151695, 8.30801], [1.683043, 2.299971, 8.306301], [9.622492, 3.383923, 8.303653], [8.164663, -0.868342, 6.388004], [7.597624, 3.137046, 6.451243], [9.892401, 1.410566, 6.102339], [3.683806, 2.531797, 6.413829], [3.136854, 6.546541, 6.389378], [2.872701, 0.012104, 16.657658], [8.425917, 5.656006, 16.658835], [5.649579, -0.0321, 16.661549], [5.645791, 2.839812, 16.360099], [5.648387, 5.704765, 16.660829], [4.262222, 1.434716, 18.572986], [7.07812, -1.429917, 18.557311], [4.214657, 7.093876, 18.559547], [7.031653, 4.229821, 18.563592], [4.234492, -1.401452, 18.643735], [5.652087, 2.831311, 0.003396], [5.617161, 5.671971, -0.013197], [2.823078, 0.035527, -0.014179], [8.475131, 5.643381, -0.013249], [5.66924, 0.001086, -0.016009], [7.035377, 4.315663, 1.983463], [4.226845, -1.38924, 1.917773], [4.24301, 1.414633, 2.021465], [7.08603, -1.429452, 2.009603], [4.207888, 7.106194, 2.021735], [8.45976, 5.706264, 3.92784], [5.623431, -0.051637, 3.933986], [0.009566, 0.025253, 4.257006], [5.638615, 5.732671, 3.93874], [2.854215, -0.002173, 3.943567], [5.960332, 0.902509, 14.234264], [5.338083, 4.784637, 14.231827], [1.946744, 0.330771, 14.230569], [4.237311, -1.395313, 14.537252], [9.354235, 5.358737, 14.229891], [5.112361, 6.80966, 12.326947], [7.330999, 5.12887, 12.325229], [3.968934, 0.558608, 12.327231], [6.186193, -1.120429, 12.327412], [0.001993, 0.023045, 12.242091], [4.239302, -1.389551, 10.310935], [9.30858, 5.373143, 10.31021], [5.948208, 0.856077, 10.311488], [5.352077, 4.834059, 10.309953], [1.992588, 0.317219, 10.309103], [6.190825, -1.123342, 8.286647], [5.644665, 2.843051, 8.391125], [5.115394, 6.808042, 8.290408], [7.334314, 5.134568, 8.297105], [3.974594, 0.552398, 8.291832], [5.353845, 4.776668, 6.369076], [1.945482, 0.326861, 6.384801], [4.243026, -1.391733, 6.071025], [9.353086, 5.348794, 6.372284], [5.965581, 0.908004, 6.362594], [7.019299, 2.834528, 3.153898]]}}, {"cell": "Σ5(100) twist boundary with one O", "site": "interstitial, 4 neighbours at 1.85–1.89 Å and the next at 3.33", "energy_from_the_grain_eV": -0.127, "k_mesh": [6, 6, 3], "energy_eV": -54605.87202105845, "stress_GPa": [[-0.7553, -0.0195, -0.0], [-0.0195, -0.5409, -0.0], [-0.0, -0.0, -0.3758]], "total_site_moment_bohr_magnetons": 0.0, "start_made_by": "relaxation in the learned potential PET-OMat", "start_angstrom": {"symbols": ["Al", "Al", "Al", "Al", "Al", "Al", "Al", "Al", "Al", "Al", "Al", "Al", "Al", "Al", "Al", "Al", "Al", "Al", "Al", "Al", "Al", "Al", "Al", "Al", "Al", "Al", "Al", "Al", "Al", "Al", "Al", "Al", "Al", "Al", "Al", "Al", "Al", "Al", "Al", "Al", "Al", "Al", "Al", "Al", "Al", "Al", "Al", "Al", "Al", "Al", "Al", "Al", "Al", "Al", "Al", "Al", "Al", "Al", "Al", "Al", "Al", "Al", "Al", "Al", "Al", "Al", "Al", "Al", "Al", "Al", "Al", "Al", "Al", "Al", "Al", "Al", "Al", "Al", "Al", "Al", "Al", "Al", "Al", "Al", "Al", "Al", "Al", "Al", "Al", "Al", "Al", "Al", "Al", "Al", "Al", "Al", "Al", "Al", "Al", "Al", "O"], "cell": [[8.470856, -2.823619, 0.0], [2.823619, 8.470856, 0.0], [0.0, 0.0, 20.58118]], "positions": [[8.426743, 2.817216, 16.676704], [2.747403, 2.81568, 16.654244], [2.612828, 5.655349, 16.573874], [8.490251, -2.792374, 16.362497], [8.460022, 0.036025, 16.671219], [9.881133, 4.275993, 18.607989], [4.248502, 4.143516, 18.630094], [7.051759, 1.43234, 18.613338], [1.388814, 1.438708, 18.605326], [9.878525, 1.423408, 18.664226], [8.464071, -2.788043, 0.046302], [8.460084, 0.024415, 0.044957], [8.4768, 2.853796, 0.041547], [2.818195, 2.81257, 0.049026], [2.84426, 5.664726, 0.024565], [1.389077, 1.412263, 2.056538], [9.893245, 1.428868, 1.963792], [9.913009, 4.263318, 2.040918], [4.252667, 4.22759, 2.038682], [7.05301, 1.450435, 2.057894], [2.783831, 2.841623, 3.956458], [2.829236, 5.6197, 3.952468], [5.651808, 2.83832, 4.255622], [8.476773, 0.062409, 3.959969], [8.522239, 2.841137, 3.954266], [3.140283, 6.544114, 14.191375], [8.165492, -0.875855, 14.229532], [7.598588, 3.146192, 14.21202], [9.864562, 1.40157, 14.50832], [3.706664, 2.532817, 14.222112], [7.930985, 1.151391, 12.30999], [1.68336, 2.292619, 12.309883], [9.61484, 3.374498, 12.305375], [3.358954, 4.512663, 12.296781], [5.650919, 2.837168, 12.227239], [9.882294, 1.425601, 10.294396], [3.661547, 2.538813, 10.293307], [3.126052, 6.498833, 10.297522], [8.177083, -0.819964, 10.295587], [7.637868, 3.136943, 10.298468], [3.366348, 4.521631, 8.284555], [8.474272, -2.808871, 8.371323], [7.935591, 1.156695, 8.28447], [1.685729, 2.301029, 8.283187], [9.616323, 3.37751, 8.28581], [8.16499, -0.868621, 6.381303], [7.591383, 3.148224, 6.380492], [9.887834, 1.429364, 6.078476], [3.711755, 2.528861, 6.380933], [3.136664, 6.546463, 6.378674], [2.907697, 0.03838, 16.654244], [8.522832, 5.684083, 16.676704], [5.665933, -0.005583, 16.671219], [5.635705, 2.822816, 16.362497], [5.865891, 5.669567, 16.573874], [4.266285, 1.415353, 18.605326], [7.074197, -1.401898, 18.613338], [4.230216, 7.181402, 18.630094], [7.06844, 4.225304, 18.607989], [4.247431, -1.392966, 18.664226], [5.661884, 2.818485, 0.046302], [5.634459, 5.660192, 0.024565], [2.836904, 0.041491, 0.049026], [8.472775, 5.647502, 0.041547], [5.665871, 0.006027, 0.044957], [7.036564, 4.23798, 2.040918], [4.23271, -1.398426, 1.963792], [4.266023, 1.441798, 2.056538], [7.072947, -1.419992, 2.057894], [4.226051, 7.097327, 2.038682], [8.427337, 5.660163, 3.954266], [5.649183, -0.031967, 3.959969], [0.003291, 0.015741, 4.255622], [5.649484, 5.705216, 3.952468], [2.871268, 0.012437, 3.956458], [5.960465, 0.906297, 14.229532], [5.338435, 4.780803, 14.191375], [1.948435, 0.321244, 14.222112], [4.261394, -1.371128, 14.50832], [9.350986, 5.355106, 14.21202], [5.119764, 6.812254, 12.296781], [7.334735, 5.126801, 12.305375], [3.97174, 0.561443, 12.309883], [6.194971, -1.120949, 12.30999], [0.004181, 0.016893, 12.227239], [4.243661, -1.395159, 10.294396], [9.311705, 5.364354, 10.298468], [5.948874, 0.850405, 10.295587], [5.352665, 4.826085, 10.297522], [1.993553, 0.31525, 10.293307], [6.190364, -1.126253, 8.28447], [5.651684, 2.839313, 8.371323], [5.11237, 6.803286, 8.284555], [7.333252, 5.123788, 8.28581], [3.969371, 0.553033, 8.283187], [5.342055, 4.778455, 6.378674], [1.943345, 0.325201, 6.380933], [4.238122, -1.398922, 6.078476], [9.35819, 5.353074, 6.380492], [5.960966, 0.899063, 6.381303], [4.239359, 5.662459, 17.494425]]}, "relaxed_by_dft_angstrom": {"symbols": ["Al", "Al", "Al", "Al", "Al", "Al", "Al", "Al", "Al", "Al", "Al", "Al", "Al", "Al", "Al", "Al", "Al", "Al", "Al", "Al", "Al", "Al", "Al", "Al", "Al", "Al", "Al", "Al", "Al", "Al", "Al", "Al", "Al", "Al", "Al", "Al", "Al", "Al", "Al", "Al", "Al", "Al", "Al", "Al", "Al", "Al", "Al", "Al", "Al", "Al", "Al", "Al", "Al", "Al", "Al", "Al", "Al", "Al", "Al", "Al", "Al", "Al", "Al", "Al", "Al", "Al", "Al", "Al", "Al", "Al", "Al", "Al", "Al", "Al", "Al", "Al", "Al", "Al", "Al", "Al", "Al", "Al", "Al", "Al", "Al", "Al", "Al", "Al", "Al", "Al", "Al", "Al", "Al", "Al", "Al", "Al", "Al", "Al", "Al", "Al", "O"], "cell": [[8.470856, -2.823619, 0.0], [2.823619, 8.470856, 0.0], [0.0, 0.0, 20.58118]], "positions": [[8.437996, 2.825884, 16.670046], [2.744884, 2.806395, 16.66369], [2.626978, 5.626727, 16.58077], [8.468454, -2.797258, 16.347617], [8.456345, 0.039864, 16.663821], [9.890709, 4.277384, 18.591256], [4.247867, 4.144029, 18.612508], [7.055017, 1.440023, 18.600508], [1.379936, 1.423023, 18.596145], [9.873123, 1.412107, 18.666265], [8.468575, -2.7974, 0.040873], [8.456255, 0.019628, 0.045305], [8.475547, 2.857561, 0.032461], [2.824541, 2.813314, 0.041221], [2.853597, 5.663497, 0.030993], [1.389682, 1.412655, 2.051139], [9.89033, 1.428803, 1.960017], [9.908869, 4.265761, 2.04345], [4.256329, 4.224829, 2.053737], [7.052537, 1.452888, 2.052484], [2.781427, 2.838397, 3.95371], [2.82502, 5.618946, 3.957125], [5.651316, 2.840302, 4.257912], [8.476424, 0.06091, 3.954309], [8.521124, 2.840901, 3.957796], [3.137721, 6.541054, 14.195592], [8.162133, -0.874887, 14.221428], [7.598624, 3.147662, 14.210904], [9.867512, 1.401738, 14.51586], [3.7103, 2.532205, 14.23204], [7.93518, 1.15291, 12.312753], [1.68547, 2.292205, 12.318354], [9.617543, 3.371802, 12.313709], [3.363212, 4.513112, 12.306109], [5.65029, 2.836957, 12.228801], [9.885479, 1.424226, 10.300835], [3.660628, 2.538673, 10.298195], [3.128206, 6.497205, 10.297664], [8.176843, -0.820715, 10.296837], [7.638178, 3.138865, 10.30341], [3.365902, 4.519769, 8.286802], [8.475932, -2.808169, 8.372015], [7.937871, 1.157275, 8.286114], [1.685908, 2.299771, 8.283948], [9.617345, 3.376489, 8.290092], [8.165468, -0.869811, 6.379276], [7.592657, 3.149134, 6.385262], [9.88655, 1.425382, 6.081061], [3.712374, 2.529636, 6.378921], [3.138379, 6.543162, 6.384152], [2.910215, 0.047666, 16.66369], [8.511579, 5.675414, 16.670046], [5.66961, -0.009422, 16.663821], [5.657501, 2.8277, 16.347617], [5.851741, 5.69819, 16.58077], [4.275163, 1.431038, 18.596145], [7.070939, -1.409581, 18.600508], [4.230852, 7.180888, 18.612508], [7.058865, 4.223914, 18.591256], [4.252832, -1.381665, 18.666265], [5.657381, 2.827843, 0.040873], [5.625122, 5.66142, 0.030993], [2.830558, 0.040747, 0.041221], [8.474028, 5.643737, 0.032461], [5.669701, 0.010814, 0.045305], [7.040705, 4.235537, 2.04345], [4.235626, -1.398361, 1.960017], [4.265417, 1.441406, 2.051139], [7.073418, -1.422446, 2.052484], [4.222389, 7.100088, 2.053737], [8.428451, 5.660397, 3.957796], [5.649532, -0.030468, 3.954309], [0.003784, 0.013759, 4.257912], [5.653699, 5.705971, 3.957125], [2.873673, 0.015664, 3.95371], [5.963822, 0.905329, 14.221428], [5.340997, 4.783863, 14.195592], [1.944799, 0.321856, 14.23204], [4.258444, -1.371296, 14.51586], [9.350951, 5.353636, 14.210904], [5.115506, 6.811805, 12.306109], [7.332031, 5.129496, 12.313709], [3.96963, 0.561856, 12.318354], [6.190776, -1.122467, 12.312753], [0.004809, 0.017104, 12.228801], [4.240476, -1.393783, 10.300835], [9.311396, 5.362433, 10.30341], [5.949113, 0.851157, 10.296837], [5.350513, 4.827713, 10.297664], [1.994471, 0.315388, 10.298195], [6.188084, -1.126833, 8.286114], [5.650024, 2.838611, 8.372015], [5.112817, 6.805148, 8.286802], [7.33223, 5.124809, 8.290092], [3.969192, 0.55429, 8.283948], [5.340339, 4.781755, 6.384152], [1.942726, 0.324425, 6.378921], [4.239405, -1.39494, 6.081061], [9.356918, 5.352164, 6.385262], [5.960488, 0.900253, 6.379276], [4.239359, 5.662459, 17.491131]]}}, {"cell": "Σ5(100) twist boundary with one O", "site": "interstitial, with like sites only 2.04 Å apart, 4 neighbours at 1.85–1.91 Å and the next at 3.30", "energy_from_the_grain_eV": -0.114, "k_mesh": [6, 6, 3], "energy_eV": -54605.859271434965, "stress_GPa": [[-0.5708, 0.0088, -0.0123], [0.0088, -0.6526, 0.0975], [-0.0123, 0.0975, -0.3742]], "total_site_moment_bohr_magnetons": 0.0, "start_made_by": "relaxation in the learned potential PET-OMat", "start_angstrom": {"symbols": ["Al", "Al", "Al", "Al", "Al", "Al", "Al", "Al", "Al", "Al", "Al", "Al", "Al", "Al", "Al", "Al", "Al", "Al", "Al", "Al", "Al", "Al", "Al", "Al", "Al", "Al", "Al", "Al", "Al", "Al", "Al", "Al", "Al", "Al", "Al", "Al", "Al", "Al", "Al", "Al", "Al", "Al", "Al", "Al", "Al", "Al", "Al", "Al", "Al", "Al", "Al", "Al", "Al", "Al", "Al", "Al", "Al", "Al", "Al", "Al", "Al", "Al", "Al", "Al", "Al", "Al", "Al", "Al", "Al", "Al", "Al", "Al", "Al", "Al", "Al", "Al", "Al", "Al", "Al", "Al", "Al", "Al", "Al", "Al", "Al", "Al", "Al", "Al", "Al", "Al", "Al", "Al", "Al", "Al", "Al", "Al", "Al", "Al", "Al", "Al", "O"], "cell": [[8.470856, -2.823619, 0.0], [2.823619, 8.470856, 0.0], [0.0, 0.0, 20.58118]], "positions": [[8.525278, 2.863868, 16.650589], [2.786249, 2.863351, 16.661664], [2.829291, 5.63518, 16.657248], [8.47952, -2.804177, 16.358975], [8.481897, 0.076035, 16.656895], [9.921263, 4.283801, 18.574807], [4.262133, 4.25427, 18.552855], [7.061602, 1.47531, 18.565358], [1.399188, 1.441954, 18.568454], [9.892819, 1.457417, 18.647507], [8.493275, -2.783664, 0.006646], [8.469096, 0.054617, 0.001869], [8.489764, 2.888103, 0.009415], [2.841982, 2.845676, -0.025809], [2.877503, 5.69929, -0.014649], [1.41653, 1.430383, 2.007955], [9.962229, 1.46621, 1.925724], [9.957042, 4.309907, 2.029706], [4.28239, 4.249477, 2.00937], [6.956329, 1.499093, 1.963008], [2.827015, 2.831394, 3.952133], [2.904965, 5.612116, 3.970748], [5.656413, 2.88764, 4.23677], [8.528541, -0.118788, 4.015604], [8.667218, 3.060536, 4.112231], [3.125474, 6.531734, 14.224084], [8.152338, -0.880167, 14.23961], [7.576562, 3.12761, 14.226391], [9.883292, 1.420105, 14.529742], [3.695567, 2.508771, 14.235304], [7.922493, 1.135767, 12.323934], [1.671323, 2.27963, 12.326146], [9.601489, 3.359565, 12.323489], [3.354783, 4.500167, 12.325136], [5.633272, 2.819622, 12.23878], [9.876555, 1.402613, 10.31613], [3.644406, 2.514877, 10.312704], [3.111326, 6.473099, 10.313172], [8.161917, -0.847295, 10.314044], [7.620961, 3.113798, 10.314829], [3.357827, 4.494411, 8.296623], [8.45247, -2.837222, 8.383932], [7.916976, 1.116425, 8.322278], [1.677791, 2.266417, 8.301228], [9.596519, 3.351122, 8.311537], [8.147005, -0.90367, 6.41902], [7.561345, 3.074762, 6.42753], [9.921976, 1.381802, 6.149255], [3.717762, 2.498095, 6.387926], [3.11441, 6.533638, 6.413249], [2.881453, 0.039795, 16.643582], [8.440439, 5.683525, 16.670289], [5.6613, -0.017971, 16.660221], [5.65257, 2.844036, 16.353381], [5.658683, 5.722787, 16.648402], [4.274203, 1.462318, 18.552563], [7.091875, -1.398223, 18.575547], [4.235486, 7.128409, 18.552725], [7.049086, 4.255211, 18.567309], [4.242133, -1.380622, 18.64002], [5.641931, 2.877189, -0.025657], [5.651624, 5.684317, -0.007388], [2.837149, 0.058142, -0.019824], [8.493117, 5.673998, -0.005052], [5.669467, 0.03258, -0.025381], [7.066166, 4.290971, 2.023535], [4.241556, -1.369983, 1.920843], [4.22895, 1.456789, 1.992352], [7.07951, -1.375665, 2.005917], [4.255923, 7.117379, 2.01899], [8.448944, 5.76148, 3.917817], [5.626899, 0.011738, 3.930133], [0.011816, -0.056556, 4.253477], [5.677154, 5.726421, 3.942056], [2.878581, 0.02034, 3.94493], [5.945713, 0.884804, 14.226585], [5.329486, 4.765989, 14.232911], [1.929383, 0.303747, 14.223202], [4.238072, -1.406186, 14.527415], [9.343964, 5.332877, 14.240258], [5.100466, 6.783814, 12.320408], [7.32065, 5.104062, 12.325466], [3.955161, 0.53408, 12.321965], [6.178177, -1.14702, 12.327281], [-0.014925, -0.003676, 12.241425], [4.226975, -1.422401, 10.309913], [9.291541, 5.340641, 10.312771], [5.931299, 0.822807, 10.311904], [5.339256, 4.804482, 10.311758], [1.974424, 0.285319, 10.311718], [6.165839, -1.163904, 8.291671], [5.625351, 2.812058, 8.387383], [5.098308, 6.776357, 8.29683], [7.314015, 5.091349, 8.286985], [3.949455, 0.52482, 8.298687], [5.326376, 4.76546, 6.37008], [1.935299, 0.297269, 6.381073], [4.230837, -1.40813, 6.07782], [9.319642, 5.305767, 6.362695], [5.942861, 0.863275, 6.38833], [8.454147, 1.501273, 3.102082]]}, "relaxed_by_dft_angstrom": {"symbols": ["Al", "Al", "Al", "Al", "Al", "Al", "Al", "Al", "Al", "Al", "Al", "Al", "Al", "Al", "Al", "Al", "Al", "Al", "Al", "Al", "Al", "Al", "Al", "Al", "Al", "Al", "Al", "Al", "Al", "Al", "Al", "Al", "Al", "Al", "Al", "Al", "Al", "Al", "Al", "Al", "Al", "Al", "Al", "Al", "Al", "Al", "Al", "Al", "Al", "Al", "Al", "Al", "Al", "Al", "Al", "Al", "Al", "Al", "Al", "Al", "Al", "Al", "Al", "Al", "Al", "Al", "Al", "Al", "Al", "Al", "Al", "Al", "Al", "Al", "Al", "Al", "Al", "Al", "Al", "Al", "Al", "Al", "Al", "Al", "Al", "Al", "Al", "Al", "Al", "Al", "Al", "Al", "Al", "Al", "Al", "Al", "Al", "Al", "Al", "Al", "O"], "cell": [[8.470856, -2.823619, 0.0], [2.823619, 8.470856, 0.0], [0.0, 0.0, 20.58118]], "positions": [[8.531985, 2.864642, 16.651351], [2.791146, 2.863858, 16.661524], [2.838624, 5.634224, 16.658378], [8.478474, -2.799336, 16.350713], [8.480356, 0.075273, 16.651448], [9.925148, 4.290194, 18.567527], [4.268655, 4.251005, 18.555336], [7.060153, 1.47643, 18.556877], [1.399688, 1.436333, 18.560209], [9.896193, 1.454783, 18.64301], [8.489204, -2.783042, -0.003957], [8.465811, 0.050738, -0.004781], [8.49034, 2.883366, 0.002896], [2.842786, 2.845262, -0.016552], [2.871217, 5.692259, -0.007119], [1.417948, 1.425367, 2.014289], [9.948269, 1.457858, 1.924466], [9.950674, 4.313309, 2.032008], [4.26942, 4.254159, 2.008511], [6.960803, 1.488385, 1.975655], [2.825281, 2.841803, 3.936846], [2.887713, 5.637825, 3.948084], [5.644941, 2.899078, 4.252995], [8.514484, -0.119598, 4.006852], [8.635213, 3.062685, 4.091602], [3.119266, 6.531186, 14.220901], [8.153203, -0.881201, 14.233166], [7.580181, 3.129653, 14.227431], [9.878594, 1.414628, 14.52901], [3.698934, 2.504898, 14.235814], [7.924003, 1.136774, 12.32257], [1.672237, 2.278863, 12.325651], [9.600218, 3.35469, 12.321077], [3.352579, 4.498039, 12.327337], [5.636133, 2.81884, 12.242438], [9.874887, 1.40243, 10.314924], [3.647983, 2.514091, 10.314457], [3.114086, 6.471986, 10.311805], [8.160196, -0.847456, 10.31413], [7.62141, 3.112731, 10.310178], [3.360482, 4.491089, 8.299005], [8.456877, -2.839526, 8.383673], [7.921288, 1.123877, 8.319992], [1.678698, 2.271966, 8.300514], [9.604925, 3.348895, 8.303413], [8.150096, -0.897893, 6.422347], [7.568799, 3.085967, 6.429023], [9.918969, 1.396365, 6.124295], [3.716474, 2.496296, 6.379856], [3.134076, 6.529747, 6.400427], [2.88101, 0.041755, 16.646497], [8.442809, 5.68548, 16.658366], [5.656332, -0.014182, 16.659794], [5.657443, 2.848503, 16.358686], [5.665563, 5.722501, 16.653193], [4.273635, 1.463448, 18.560251], [7.087893, -1.398209, 18.569448], [4.238766, 7.124909, 18.556735], [7.053181, 4.257286, 18.566766], [4.246562, -1.379647, 18.643494], [5.659493, 2.868555, -0.015531], [5.646317, 5.681088, -0.013441], [2.835568, 0.060377, -0.018386], [8.484704, 5.668723, 7.5e-05], [5.671017, 0.032416, -0.013441], [7.037207, 4.284327, 2.043692], [4.233576, -1.380041, 1.927738], [4.25135, 1.458607, 2.005317], [7.077205, -1.403141, 2.020004], [4.250428, 7.134585, 2.022506], [8.431668, 5.745304, 3.93048], [5.629175, -0.01213, 3.925792], [0.013908, -0.048989, 4.280627], [5.651958, 5.740156, 3.956123], [2.887717, 0.0349, 3.950477], [5.954456, 0.883754, 14.226863], [5.324364, 4.765383, 14.236483], [1.930249, 0.30358, 14.223246], [4.23871, -1.407521, 14.527679], [9.34619, 5.333089, 14.228253], [5.098125, 6.78224, 12.326311], [7.316495, 5.103734, 12.326816], [3.95679, 0.530496, 12.327189], [6.176542, -1.147647, 12.323272], [-0.012183, -0.005005, 12.235633], [4.223394, -1.422214, 10.309231], [9.290187, 5.336761, 10.308243], [5.932653, 0.823874, 10.312026], [5.337685, 4.802583, 10.311203], [1.978813, 0.289095, 10.308999], [6.168814, -1.15844, 8.291894], [5.627218, 2.810069, 8.384529], [5.101573, 6.778705, 8.296878], [7.316222, 5.097359, 8.289359], [3.959075, 0.527614, 8.292351], [5.330666, 4.766482, 6.382744], [1.942699, 0.301471, 6.389307], [4.241853, -1.407765, 6.081954], [9.33187, 5.30559, 6.365821], [5.960383, 0.867365, 6.37417], [8.446709, 1.490983, 3.103235]]}}, {"cell": "Σ5(100) twist boundary with one O", "site": "in place of one Al, 1.3 Å from site 1, with like sites only 2.62 Å apart, 4 neighbours at 1.87–1.98 Å and the next at 3.24", "energy_from_the_grain_eV": 0.205, "k_mesh": [6, 6, 3], "energy_eV": -54065.13373857268, "stress_GPa": [[0.138, -0.0752, -0.4445], [-0.0752, 0.3503, 0.2418], [-0.4445, 0.2418, 0.3894]], "total_site_moment_bohr_magnetons": 0.0, "start_made_by": "relaxation in the learned potential PET-OMat", "start_angstrom": {"symbols": ["Al", "Al", "Al", "Al", "Al", "Al", "Al", "Al", "Al", "Al", "Al", "Al", "Al", "Al", "Al", "Al", "Al", "Al", "Al", "Al", "Al", "Al", "Al", "Al", "Al", "Al", "Al", "Al", "Al", "Al", "Al", "Al", "Al", "Al", "Al", "Al", "Al", "Al", "Al", "Al", "Al", "Al", "Al", "Al", "Al", "Al", "O", "Al", "Al", "Al", "Al", "Al", "Al", "Al", "Al", "Al", "Al", "Al", "Al", "Al", "Al", "Al", "Al", "Al", "Al", "Al", "Al", "Al", "Al", "Al", "Al", "Al", "Al", "Al", "Al", "Al", "Al", "Al", "Al", "Al", "Al", "Al", "Al", "Al", "Al", "Al", "Al", "Al", "Al", "Al", "Al", "Al", "Al", "Al", "Al", "Al", "Al", "Al", "Al", "Al"], "cell": [[8.470856, -2.823619, 0.0], [2.823619, 8.470856, 0.0], [0.0, 0.0, 20.58118]], "positions": [[8.452136, 2.903711, 16.69303], [2.727744, 2.900861, 16.674803], [2.724908, 5.682291, 16.705734], [8.461839, -2.768646, 16.387428], [8.373427, 0.120198, 16.633989], [9.814493, 4.343522, 18.609152], [4.167077, 4.303355, 18.592587], [6.962406, 1.52116, 18.604312], [1.298228, 1.491213, 18.582638], [9.777912, 1.484181, 18.671537], [8.367267, -2.734863, 0.042286], [8.345631, 0.090794, 0.040172], [8.353811, 2.943587, 0.040323], [2.706299, 2.9097, 0.034573], [2.721043, 5.743402, 0.012854], [1.274364, 1.502929, 2.049368], [9.734533, 1.528016, 1.988116], [9.767294, 4.348592, 2.058517], [4.103032, 4.360768, 2.012984], [6.953155, 1.552177, 2.080379], [2.65695, 2.931529, 3.943223], [2.614498, 5.718937, 3.953484], [5.412035, 2.911069, 3.965739], [8.355521, 0.177133, 4.013925], [8.370271, 3.008408, 4.270911], [3.239808, 6.471444, 14.265282], [8.271705, -0.931902, 14.221621], [7.656583, 3.072152, 14.220246], [9.937758, 1.41375, 14.532372], [3.772532, 2.463347, 14.274776], [8.036052, 1.077891, 12.316483], [1.789228, 2.226305, 12.310581], [9.72224, 3.311372, 12.338314], [3.468203, 4.447611, 12.329836], [5.739229, 2.749988, 12.241251], [10.03191, 1.355976, 10.299737], [3.774495, 2.44907, 10.291374], [3.223231, 6.415395, 10.29186], [8.307367, -0.908019, 10.295255], [7.77479, 3.049171, 10.334894], [3.564908, 4.431753, 8.237278], [8.581386, -2.913588, 8.354489], [8.058146, 1.085569, 8.32012], [1.820348, 2.2249, 8.282456], [9.735361, 3.286001, 8.24589], [8.253298, -0.922536, 6.395029], [6.821466, 2.955151, 5.311592], [9.962113, 1.407341, 6.149278], [3.801909, 2.425975, 6.296717], [3.360978, 6.395545, 6.339115], [2.812013, 0.078305, 16.691478], [8.377079, 5.728379, 16.676615], [5.552897, 0.037396, 16.71328], [5.635442, 2.879341, 16.386772], [5.555626, 5.768055, 16.636313], [4.17366, 1.517664, 18.615904], [6.990001, -1.345149, 18.601868], [4.137122, 7.166596, 18.591577], [6.947994, 4.318566, 18.588544], [4.140448, -1.339592, 18.681424], [5.550247, 2.928675, 0.038327], [5.53152, 5.73996, 0.045626], [2.707897, 0.098931, 0.023776], [8.366998, 5.73669, 0.049193], [5.561116, 0.092657, 0.053468], [6.941152, 4.338216, 2.096107], [4.107493, -1.33161, 2.011642], [4.118836, 1.4935, 1.993178], [6.960742, -1.313811, 2.081182], [4.106662, 7.171271, 2.057738], [8.348648, 5.782094, 3.995101], [5.50171, 0.056952, 4.034676], [-0.030837, 0.108981, 4.221363], [5.435145, 5.798937, 4.085855], [2.772501, 0.097104, 3.962208], [6.058195, 0.824663, 14.267852], [5.447101, 4.716551, 14.222042], [2.012196, 0.252044, 14.220304], [4.291785, -1.410562, 14.533266], [9.423707, 5.281318, 14.280288], [5.210434, 6.735401, 12.313334], [7.442646, 5.05422, 12.322164], [4.064994, 0.491526, 12.331092], [6.291552, -1.205166, 12.337389], [0.099948, -0.074587, 12.242168], [4.350091, -1.479814, 10.308078], [9.435198, 5.305622, 10.308664], [6.060504, 0.736472, 10.326664], [5.462176, 4.739542, 10.32645], [2.111214, 0.216231, 10.273329], [6.301314, -1.187571, 8.25357], [5.780483, 2.724247, 8.42983], [5.244815, 6.665752, 8.295964], [7.509617, 4.988339, 8.338105], [4.120604, 0.472394, 8.240213], [5.90088, 4.397079, 6.29254], [2.022785, 0.223246, 6.426853], [4.313652, -1.466395, 6.182438], [9.458626, 5.21106, 6.330285], [6.412673, 1.287118, 6.190819]]}, "relaxed_by_dft_angstrom": {"symbols": ["Al", "Al", "Al", "Al", "Al", "Al", "Al", "Al", "Al", "Al", "Al", "Al", "Al", "Al", "Al", "Al", "Al", "Al", "Al", "Al", "Al", "Al", "Al", "Al", "Al", "Al", "Al", "Al", "Al", "Al", "Al", "Al", "Al", "Al", "Al", "Al", "Al", "Al", "Al", "Al", "Al", "Al", "Al", "Al", "Al", "Al", "O", "Al", "Al", "Al", "Al", "Al", "Al", "Al", "Al", "Al", "Al", "Al", "Al", "Al", "Al", "Al", "Al", "Al", "Al", "Al", "Al", "Al", "Al", "Al", "Al", "Al", "Al", "Al", "Al", "Al", "Al", "Al", "Al", "Al", "Al", "Al", "Al", "Al", "Al", "Al", "Al", "Al", "Al", "Al", "Al", "Al", "Al", "Al", "Al", "Al", "Al", "Al", "Al", "Al"], "cell": [[8.470856, -2.823619, 0.0], [2.823619, 8.470856, 0.0], [0.0, 0.0, 20.58118]], "positions": [[8.447458, 2.898125, 16.696672], [2.723426, 2.892692, 16.674772], [2.729237, 5.6767, 16.702109], [8.439601, -2.767341, 16.389186], [8.378238, 0.119975, 16.644383], [9.815185, 4.337083, 18.60501], [4.16232, 4.295193, 18.592764], [6.957062, 1.516348, 18.601618], [1.296322, 1.486539, 18.589015], [9.782038, 1.484308, 18.675086], [8.364579, -2.731909, 0.042412], [8.343075, 0.091648, 0.040779], [8.358237, 2.940447, 0.037747], [2.704326, 2.905111, 0.033916], [2.724089, 5.738585, 0.025945], [1.268549, 1.506239, 2.047569], [9.736622, 1.526655, 1.993873], [9.774179, 4.34464, 2.068014], [4.106685, 4.339767, 2.024416], [6.945724, 1.551973, 2.070382], [2.658592, 2.918107, 3.956933], [2.622199, 5.713659, 3.954698], [5.418707, 2.911254, 4.016783], [8.34715, 0.179288, 4.013226], [8.364246, 3.003639, 4.259229], [3.244002, 6.477152, 14.263193], [8.26591, -0.928687, 14.229266], [7.662257, 3.078879, 14.226866], [9.942937, 1.403544, 14.538772], [3.773049, 2.465852, 14.273425], [8.043603, 1.079943, 12.322449], [1.79098, 2.227535, 12.313135], [9.725297, 3.31435, 12.338311], [3.467669, 4.450621, 12.336267], [5.740046, 2.75606, 12.254342], [10.025409, 1.356376, 10.299468], [3.777201, 2.457405, 10.295942], [3.22965, 6.416727, 10.294125], [8.297413, -0.899004, 10.293534], [7.773825, 3.058515, 10.34352], [3.554568, 4.441178, 8.237469], [8.585549, -2.911705, 8.352622], [8.055001, 1.097384, 8.312173], [1.812212, 2.234449, 8.285917], [9.737216, 3.283407, 8.249354], [8.260935, -0.932108, 6.398992], [6.820789, 2.970751, 5.317005], [9.953359, 1.403443, 6.131754], [3.79032, 2.440109, 6.322084], [3.373145, 6.414452, 6.342334], [2.804942, 0.072113, 16.696272], [8.371398, 5.717486, 16.66931], [5.555478, 0.030392, 16.70662], [5.620796, 2.879794, 16.384184], [5.553463, 5.765589, 16.645684], [4.171132, 1.512969, 18.610705], [6.987167, -1.354878, 18.594147], [4.132864, 7.162194, 18.598878], [6.947108, 4.311611, 18.587868], [4.143585, -1.341371, 18.678119], [5.545768, 2.922571, 0.03521], [5.526095, 5.734009, 0.039702], [2.711011, 0.099761, 0.029981], [8.371041, 5.726575, 0.05062], [5.563295, 0.085293, 0.045898], [6.932892, 4.326803, 2.085528], [4.10988, -1.335331, 1.996829], [4.125527, 1.500134, 2.001661], [6.959862, -1.319678, 2.082417], [4.103392, 7.169129, 2.047554], [8.338684, 5.774182, 3.984479], [5.503015, 0.057168, 4.024488], [-0.040385, 0.1133, 4.232551], [5.425545, 5.799695, 4.0695], [2.765145, 0.093477, 3.940222], [6.058392, 0.830008, 14.265949], [5.446581, 4.721792, 14.231191], [2.018385, 0.256419, 14.222376], [4.297404, -1.417255, 14.534846], [9.426282, 5.286451, 14.271237], [5.21317, 6.736116, 12.31133], [7.440367, 5.059875, 12.328274], [4.06686, 0.488132, 12.330129], [6.291916, -1.200105, 12.335609], [0.102059, -0.064055, 12.237133], [4.354067, -1.480797, 10.299393], [9.433978, 5.304807, 10.305769], [6.062523, 0.749275, 10.327924], [5.464597, 4.744665, 10.328348], [2.114562, 0.226497, 10.276163], [6.302252, -1.196264, 8.241882], [5.791875, 2.73869, 8.432858], [5.258483, 6.677971, 8.286057], [7.509979, 4.989785, 8.319424], [4.131084, 0.479227, 8.245899], [5.879788, 4.415423, 6.29951], [2.047419, 0.237112, 6.421247], [4.325577, -1.476646, 6.150693], [9.461911, 5.188015, 6.321389], [6.43182, 1.287048, 6.192913]]}}], "run_times": ["r²SCAN equation of state in the DFT code (1 atoms): 5 s on 16 vCPUs (AMD EPYC).", "vibrations with the learned potential PET-OMat (108 atoms): 67 s on 16 vCPUs (Intel Xeon).", "search for sites, and vibrations, with the learned potential PET-OMat, 4 runs (88 to 108 atoms): 189 to 714 s each on 16 vCPUs (AMD EPYC).", "r²SCAN relaxation, 18 runs (88 to 109 atoms): 35 to 639 s each on 16 vCPUs (AMD EPYC, Intel Xeon).", "search for the boundary's structure with the learned potential PET-OMat, 3 runs (88 to 100 atoms): 37 to 52 s each on 16 vCPUs (Intel Xeon)."]}